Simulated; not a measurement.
{"material": "C in Al at 850 K", "family": "solutes at the grain boundaries of a chip's metals", "design": {"metal": "Al", "solute": "C", "kelvin": 850}, "subject": "A solute's segregation to high-angle grain boundaries of a metal", "method": "The DFT code: r²SCAN with PAW at 420 eV and Gaussian smearing of 0.2 eV, extrapolated to none, with spin where the host is Ni, and a starting spin on solutes that may keep one. One solute lies in a cube of 108 atoms, or at one of three high-angle boundaries in a periodic bicrystal of 88 to 100. The learned potential PET-OMat (or PET-MAD, for O and F in Ni) picks up to four sites at each, and DFT relaxes them. The boundaries' widths, the harmonic vibrations and the thermal expansion come from such a potential. White and Coghlan's isotherm combines the sites. Each energy is corrected, from DFT's stress, for the strain that the cell would release if the grain could swell or the boundary widen. The boundary's stiffness is the potential's.", "check_against_measurements": {"summary": "Fourteen pairs, eleven in Cu or Ni and one each in Al, Pt and Nb, were compared with tracer diffusion, Auger spectra, microanalysis and boundary energies (among them Divinski and co-workers' on Ag, Bi, Ge and Ni in Cu), whose methods can differ by 0.3 eV, and by 0.9 for Fe in Cu. The change between two solutes, which was tested only in Cu and Ni, was 0.28 eV off, against 0.46 for predicting no change (in Cu alone, 0.27 against 0.34), with 17 of 18 large changes in the right direction, and our values were on average 0.2 eV too strong, and up to 0.5, or 0.7 for Co in Nb, a metal that isn't offered because one of our boundaries in it is unsound. The measured values were about 0.6 of ours, so the error grows with the strength, and none stronger than −1.1 eV was checked outside Fe. In Fe, which isn't offered, ten pairs did worse than predicting no change (0.55 against 0.35). Six more pairs, whose measurements are probably only bounds, came out 0.2 to 0.7 eV stronger than those, and nothing checks a solute in Ag, the deepest site or the added volume. The clean boundaries' energies, which the reports print, failed a check against hot metals (0.92 J/m² in Cu, against 0.63).", "properties": {"free energy of segregation to the boundaries": {"bar": "missed, with an error in a change of 0.28 eV on the fourteen pairs that we picked after seeing the measurements and before calculating, which is just at the bar and beats the 0.46 of predicting no change, and of 0.47 eV, with 12 of 18 large changes in the right direction, under the rules as first written, where predicting no change gives 0.39", "least_change_taken_as_resolved": "0.55 eV"}}, "failed": {"a clean boundary's energy": "an error in a change of 0.60 in the logarithm, against a bar of 0.30 and 0.50 for predicting no change"}}, "limits": "Three ordered boundaries stand for a polycrystal's. The sites fill independently, so solutes neither attract nor repel one another, beyond their own images 7 to 10 Å away. Whether the solute would dissolve or precipitate isn't tested. A site is set aside if the boundary rebuilds around it and stays so without the solute. In the small cell one grain can slide about 1 Å towards a solute. Such sites are kept, and their number is rough. A solute with no preference comes out near −0.05 eV, since the sites that are counted can make several monolayers. A solute with spin starts from one state in each cell, and no lower one is sought. In test cells of non-magnetic metals, of which only Cu's had a grain boundary, other starts lowered none by more than 0.13 eV, except Co in Au (0.7 eV).", "values": [{"property": "volume that one dissolved atom adds", "value": 6.555, "unit": "Å³"}, {"property": "free energy of segregation to the boundaries", "value": -0.461, "unit": "eV"}, {"property": "segregation energy at the deepest site that was calculated", "value": -0.771, "unit": "eV"}], "free_energy_of_segregation_eV_by_kelvin": {"400": -0.513, "500": -0.497, "600": -0.486, "700": -0.475, "800": -0.466, "900": -0.457}, "report": "Al is fcc here, with a = 3.993 Å and a bulk modulus of 92 GPa.\nIn the grain, C (interstitial, 6 neighbours at 2.05 Å and the next at 3.50) changes the volume by +6.55 Å³, or +41% of one Al atom's. The learned potential PET-OMat relaxed that cell, and r²SCAN relaxed it further.\nAnother site there (in place of one Al, 5 neighbours at 2.00–2.01 Å and the next at 3.43) is 0.49 eV higher.\nAnother site there (interstitial, 4 neighbours at 1.91 Å and the next at 3.36) is 0.55 eV higher.\nThe energy to move one C from the grain to each site, without vibrations, so that a negative one attracts it. The learned potential PET-OMat picked and first relaxed these sites, and r²SCAN in the DFT code relaxed them further wherever its forces asked for that. A site's number names a place in that clean boundary, and is the same for every solute in this metal. Its count can take in other sites that are nearly alike.\n  Σ5(210) tilt, clean 0.66 J/m² at 0 K:\n    -0.77 eV, counted as 5.6 sites/nm² (interstitial, 5 neighbours at 1.99–2.08 Å and the next at 3.41)\n    -0.70 eV, counted as 5.6 sites/nm² (interstitial, 6 neighbours at 2.07–2.20 Å and the next at 3.61)\n    -0.44 eV, counted as 11.2 sites/nm² (interstitial, 6 neighbours at 2.05–2.32 Å and the next at 3.41)\n    -0.36 eV, counted as 5.6 sites/nm² (in place of one Al, 1.7 Å from site 2, 5 neighbours at 1.99–2.07 Å and the next at 3.33)\n    Sites set aside, since the metal stayed rebuilt in the potential once the solute was gone: 1.\n  Σ9(221) tilt, clean 0.61 J/m² at 0 K:\n    -0.58 eV, counted as 4.2 sites/nm² (interstitial, with like sites only 2.81 Å apart, 5 neighbours at 2.01–2.11 Å and the next at 3.35)\n    -0.49 eV, counted as 4.2 sites/nm² (interstitial, with like sites only 2.81 Å apart, 5 neighbours at 2.01–2.11 Å and the next at 3.35)\n    -0.40 eV, counted as 4.2 sites/nm² (interstitial, with like sites only 2.81 Å apart, 5 neighbours at 2.03–2.06 Å and the next at 2.88)\n    -0.05 eV, counted as 12.5 sites/nm² (in place of one Al, 1.7 Å from site 6, with like sites only 2.82 Å apart, 5 neighbours at 2.03–2.05 Å and the next at 3.46)\n  Σ5(100) twist, clean 0.49 J/m² at 0 K:\n    -0.47 eV, counted as 5.0 sites/nm² (interstitial, 6 neighbours at 2.05–2.21 Å and the next at 3.59)\n    -0.10 eV, counted as 10.0 sites/nm² (interstitial, with like sites only 2.81 Å apart, 6 neighbours at 2.05–2.08 Å and the next at 3.49)\n    -0.09 eV, counted as 2.5 sites/nm² (interstitial, 6 neighbours at 2.03–2.07 Å and the next at 3.54)\n    +0.21 eV, counted as 5.0 sites/nm² (in place of one Al, 2.0 Å from site 4, 5 neighbours at 2.02 Å and the next at 3.45)\nTo the three boundaries together, at 850 K and a quarter of a monolayer, the free energy of segregation is -0.46 eV. It would be -0.58 without the vibrations and thermal expansion, which are the learned potential's, on the structures that it relaxed.", "cells": [{"cell": "clean grain", "dft_version": "0.2.0", "k_mesh": [8, 8, 8], "energy_eV": -58364.29508489518, "stress_GPa": [[-0.036, 0.0, -0.0], [0.0, -0.036, 0.0], [-0.0, 0.0, -0.036]], "total_site_moment_bohr_magnetons": 0.0, "start_made_by": "the ideal lattice", "start_angstrom": {"symbols": ["Al", "Al", "Al", "Al", "Al", "Al", "Al", "Al", "Al", "Al", "Al", "Al", "Al", "Al", "Al", "Al", "Al", "Al", "Al", "Al", "Al", "Al", "Al", "Al", "Al", "Al", "Al", "Al", "Al", "Al", "Al", "Al", "Al", "Al", "Al", "Al", "Al", "Al", "Al", "Al", "Al", "Al", "Al", "Al", "Al", "Al", "Al", "Al", "Al", "Al", "Al", "Al", "Al", "Al", "Al", "Al", "Al", "Al", "Al", "Al", "Al", "Al", "Al", "Al", "Al", "Al", "Al", "Al", "Al", "Al", "Al", "Al", "Al", "Al", "Al", "Al", "Al", "Al", "Al", "Al", "Al", "Al", "Al", "Al", "Al", "Al", "Al", "Al", "Al", "Al", "Al", "Al", "Al", "Al", "Al", "Al", "Al", "Al", "Al", "Al", "Al", "Al", "Al", "Al", "Al", "Al", "Al", "Al"], "cell": [[11.9796, 0.0, 0.0], [0.0, 11.9796, 0.0], [0.0, 0.0, 11.9796]], "positions": [[0.0, 0.0, 0.0], [0.0, 1.9966, 1.9966], [1.9966, 0.0, 1.9966], [1.9966, 1.9966, 0.0], [0.0, 0.0, 3.9932], [0.0, 1.9966, 5.9898], [1.9966, 0.0, 5.9898], [1.9966, 1.9966, 3.9932], [0.0, 0.0, 7.9864], [0.0, 1.9966, 9.983], [1.9966, 0.0, 9.983], [1.9966, 1.9966, 7.9864], [0.0, 3.9932, 0.0], [0.0, 5.9898, 1.9966], [1.9966, 3.9932, 1.9966], [1.9966, 5.9898, 0.0], [0.0, 3.9932, 3.9932], [0.0, 5.9898, 5.9898], [1.9966, 3.9932, 5.9898], [1.9966, 5.9898, 3.9932], [0.0, 3.9932, 7.9864], [0.0, 5.9898, 9.983], [1.9966, 3.9932, 9.983], [1.9966, 5.9898, 7.9864], [0.0, 7.9864, 0.0], [0.0, 9.983, 1.9966], [1.9966, 7.9864, 1.9966], [1.9966, 9.983, 0.0], [0.0, 7.9864, 3.9932], [0.0, 9.983, 5.9898], [1.9966, 7.9864, 5.9898], [1.9966, 9.983, 3.9932], [0.0, 7.9864, 7.9864], [0.0, 9.983, 9.983], [1.9966, 7.9864, 9.983], [1.9966, 9.983, 7.9864], [3.9932, 0.0, 0.0], [3.9932, 1.9966, 1.9966], [5.9898, 0.0, 1.9966], [5.9898, 1.9966, 0.0], [3.9932, 0.0, 3.9932], [3.9932, 1.9966, 5.9898], [5.9898, 0.0, 5.9898], [5.9898, 1.9966, 3.9932], [3.9932, 0.0, 7.9864], [3.9932, 1.9966, 9.983], [5.9898, 0.0, 9.983], [5.9898, 1.9966, 7.9864], [3.9932, 3.9932, 0.0], [3.9932, 5.9898, 1.9966], [5.9898, 3.9932, 1.9966], [5.9898, 5.9898, 0.0], [3.9932, 3.9932, 3.9932], [3.9932, 5.9898, 5.9898], [5.9898, 3.9932, 5.9898], [5.9898, 5.9898, 3.9932], [3.9932, 3.9932, 7.9864], [3.9932, 5.9898, 9.983], [5.9898, 3.9932, 9.983], [5.9898, 5.9898, 7.9864], [3.9932, 7.9864, 0.0], [3.9932, 9.983, 1.9966], [5.9898, 7.9864, 1.9966], [5.9898, 9.983, 0.0], [3.9932, 7.9864, 3.9932], [3.9932, 9.983, 5.9898], [5.9898, 7.9864, 5.9898], [5.9898, 9.983, 3.9932], [3.9932, 7.9864, 7.9864], [3.9932, 9.983, 9.983], [5.9898, 7.9864, 9.983], [5.9898, 9.983, 7.9864], [7.9864, 0.0, 0.0], [7.9864, 1.9966, 1.9966], [9.983, 0.0, 1.9966], [9.983, 1.9966, 0.0], [7.9864, 0.0, 3.9932], [7.9864, 1.9966, 5.9898], [9.983, 0.0, 5.9898], [9.983, 1.9966, 3.9932], [7.9864, 0.0, 7.9864], [7.9864, 1.9966, 9.983], [9.983, 0.0, 9.983], [9.983, 1.9966, 7.9864], [7.9864, 3.9932, 0.0], [7.9864, 5.9898, 1.9966], [9.983, 3.9932, 1.9966], [9.983, 5.9898, 0.0], [7.9864, 3.9932, 3.9932], [7.9864, 5.9898, 5.9898], [9.983, 3.9932, 5.9898], [9.983, 5.9898, 3.9932], [7.9864, 3.9932, 7.9864], [7.9864, 5.9898, 9.983], [9.983, 3.9932, 9.983], [9.983, 5.9898, 7.9864], [7.9864, 7.9864, 0.0], [7.9864, 9.983, 1.9966], [9.983, 7.9864, 1.9966], [9.983, 9.983, 0.0], [7.9864, 7.9864, 3.9932], [7.9864, 9.983, 5.9898], [9.983, 7.9864, 5.9898], [9.983, 9.983, 3.9932], [7.9864, 7.9864, 7.9864], [7.9864, 9.983, 9.983], [9.983, 7.9864, 9.983], [9.983, 9.983, 7.9864]]}, "relaxed_by_dft_angstrom": {"symbols": ["Al", "Al", "Al", "Al", "Al", "Al", "Al", "Al", "Al", "Al", "Al", "Al", "Al", "Al", "Al", "Al", "Al", "Al", "Al", "Al", "Al", "Al", "Al", "Al", "Al", "Al", "Al", "Al", "Al", "Al", "Al", "Al", "Al", "Al", "Al", "Al", "Al", "Al", "Al", "Al", "Al", "Al", "Al", "Al", "Al", "Al", "Al", "Al", "Al", "Al", "Al", "Al", "Al", "Al", "Al", "Al", "Al", "Al", "Al", "Al", "Al", "Al", "Al", "Al", "Al", "Al", "Al", "Al", "Al", "Al", "Al", "Al", "Al", "Al", "Al", "Al", "Al", "Al", "Al", "Al", "Al", "Al", "Al", "Al", "Al", "Al", "Al", "Al", "Al", "Al", "Al", "Al", "Al", "Al", "Al", "Al", "Al", "Al", "Al", "Al", "Al", "Al", "Al", "Al", "Al", "Al", "Al", "Al"], "cell": [[11.9796, 0.0, 0.0], [0.0, 11.9796, 0.0], [0.0, 0.0, 11.9796]], "positions": [[0.0, 0.0, -0.0], [0.0, 1.9966, 1.9966], [1.9966, 0.0, 1.9966], [1.9966, 1.9966, -0.0], [0.0, 0.0, 3.9932], [0.0, 1.9966, 5.9898], [1.9966, 0.0, 5.9898], [1.9966, 1.9966, 3.9932], [0.0, 0.0, 7.9864], [0.0, 1.9966, 9.983], [1.9966, 0.0, 9.983], [1.9966, 1.9966, 7.9864], [0.0, 3.9932, -0.0], [0.0, 5.9898, 1.9966], [1.9966, 3.9932, 1.9966], [1.9966, 5.9898, -0.0], [0.0, 3.9932, 3.9932], [0.0, 5.9898, 5.9898], [1.9966, 3.9932, 5.9898], [1.9966, 5.9898, 3.9932], [0.0, 3.9932, 7.9864], [0.0, 5.9898, 9.983], [1.9966, 3.9932, 9.983], [1.9966, 5.9898, 7.9864], [0.0, 7.9864, -0.0], [0.0, 9.983, 1.9966], [1.9966, 7.9864, 1.9966], [1.9966, 9.983, -0.0], [0.0, 7.9864, 3.9932], [0.0, 9.983, 5.9898], [1.9966, 7.9864, 5.9898], [1.9966, 9.983, 3.9932], [0.0, 7.9864, 7.9864], [0.0, 9.983, 9.983], [1.9966, 7.9864, 9.983], [1.9966, 9.983, 7.9864], [3.9932, 0.0, -0.0], [3.9932, 1.9966, 1.9966], [5.9898, 0.0, 1.9966], [5.9898, 1.9966, -0.0], [3.9932, 0.0, 3.9932], [3.9932, 1.9966, 5.9898], [5.9898, 0.0, 5.9898], [5.9898, 1.9966, 3.9932], [3.9932, 0.0, 7.9864], [3.9932, 1.9966, 9.983], [5.9898, 0.0, 9.983], [5.9898, 1.9966, 7.9864], [3.9932, 3.9932, -0.0], [3.9932, 5.9898, 1.9966], [5.9898, 3.9932, 1.9966], [5.9898, 5.9898, -0.0], [3.9932, 3.9932, 3.9932], [3.9932, 5.9898, 5.9898], [5.9898, 3.9932, 5.9898], [5.9898, 5.9898, 3.9932], [3.9932, 3.9932, 7.9864], [3.9932, 5.9898, 9.983], [5.9898, 3.9932, 9.983], [5.9898, 5.9898, 7.9864], [3.9932, 7.9864, -0.0], [3.9932, 9.983, 1.9966], [5.9898, 7.9864, 1.9966], [5.9898, 9.983, -0.0], [3.9932, 7.9864, 3.9932], [3.9932, 9.983, 5.9898], [5.9898, 7.9864, 5.9898], [5.9898, 9.983, 3.9932], [3.9932, 7.9864, 7.9864], [3.9932, 9.983, 9.983], [5.9898, 7.9864, 9.983], [5.9898, 9.983, 7.9864], [7.9864, 0.0, -0.0], [7.9864, 1.9966, 1.9966], [9.983, 0.0, 1.9966], [9.983, 1.9966, -0.0], [7.9864, 0.0, 3.9932], [7.9864, 1.9966, 5.9898], [9.983, 0.0, 5.9898], [9.983, 1.9966, 3.9932], [7.9864, 0.0, 7.9864], [7.9864, 1.9966, 9.983], [9.983, 0.0, 9.983], [9.983, 1.9966, 7.9864], [7.9864, 3.9932, -0.0], [7.9864, 5.9898, 1.9966], [9.983, 3.9932, 1.9966], [9.983, 5.9898, -0.0], [7.9864, 3.9932, 3.9932], [7.9864, 5.9898, 5.9898], [9.983, 3.9932, 5.9898], [9.983, 5.9898, 3.9932], [7.9864, 3.9932, 7.9864], [7.9864, 5.9898, 9.983], [9.983, 3.9932, 9.983], [9.983, 5.9898, 7.9864], [7.9864, 7.9864, -0.0], [7.9864, 9.983, 1.9966], [9.983, 7.9864, 1.9966], [9.983, 9.983, -0.0], [7.9864, 7.9864, 3.9932], [7.9864, 9.983, 5.9898], [9.983, 7.9864, 5.9898], [9.983, 9.983, 3.9932], [7.9864, 7.9864, 7.9864], [7.9864, 9.983, 9.983], [9.983, 7.9864, 9.983], [9.983, 9.983, 7.9864]]}}, {"cell": "grain with one C", "site": "interstitial, 6 neighbours at 2.05 Å and the next at 3.50", "energy_from_the_grain_eV": 0.0, "k_mesh": [8, 8, 8], "energy_eV": -58614.45107750638, "stress_GPa": [[-0.386, 0.0, -0.0], [0.0, -0.386, -0.0], [-0.0, -0.0, -0.386]], "total_site_moment_bohr_magnetons": 0.0, "start_made_by": "relaxation in the learned potential PET-OMat", "start_angstrom": {"symbols": ["Al", "Al", "Al", "Al", "Al", "Al", "Al", "Al", "Al", "Al", "Al", "Al", "Al", "Al", "Al", "Al", "Al", "Al", "Al", "Al", "Al", "Al", "Al", "Al", "Al", "Al", "Al", "Al", "Al", "Al", "Al", "Al", "Al", "Al", "Al", "Al", "Al", "Al", "Al", "Al", "Al", "Al", "Al", "Al", "Al", "Al", "Al", "Al", "Al", "Al", "Al", "Al", "Al", "Al", "Al", "Al", "Al", "Al", "Al", "Al", "Al", "Al", "Al", "Al", "Al", "Al", "Al", "Al", "Al", "Al", "Al", "Al", "Al", "Al", "Al", "Al", "Al", "Al", "Al", "Al", "Al", "Al", "Al", "Al", "Al", "Al", "Al", "Al", "Al", "Al", "Al", "Al", "Al", "Al", "Al", "Al", "Al", "Al", "Al", "Al", "Al", "Al", "Al", "Al", "Al", "Al", "Al", "Al", "C"], "cell": [[11.9796, 0.0, 0.0], [0.0, 11.9796, 0.0], [0.0, 0.0, 11.9796]], "positions": [[-0.06386, 0.002831, 0.005463], [-0.025149, 2.025939, 2.028571], [1.997959, 0.002831, 2.067282], [1.997959, 2.06465, 0.005463], [-0.008049, 0.002831, 3.999629], [0.002129, 1.998661, 5.995263], [1.997959, 0.002831, 5.995263], [1.997959, 2.008839, 3.999629], [-0.008049, 0.002831, 7.990898], [-0.025149, 2.025939, 9.961955], [1.997959, 0.002831, 9.923244], [1.997959, 2.008839, 7.990898], [-0.008049, 3.996997, 0.005463], [0.002129, 5.992631, 2.001293], [1.997959, 3.996997, 2.011471], [1.997959, 5.992631, 0.005463], [0.002652, 3.999818, 4.00245], [0.000391, 5.992631, 5.995263], [1.997959, 3.998484, 5.995263], [1.997959, 5.992631, 4.001116], [0.002652, 3.999818, 7.988076], [0.002129, 5.992631, 9.989233], [1.997959, 3.996997, 9.979055], [1.997959, 5.992631, 7.98941], [-0.008049, 7.988266, 0.005463], [-0.025149, 9.959323, 2.028571], [1.997959, 7.988266, 2.011471], [1.997959, 9.920612, 0.005463], [0.002652, 7.985444, 4.00245], [0.002129, 9.986601, 5.995263], [1.997959, 7.986778, 5.995263], [1.997959, 9.976423, 3.999629], [0.002652, 7.985444, 7.988076], [-0.025149, 9.959323, 9.961955], [1.997959, 7.988266, 9.979055], [1.997959, 9.976423, 7.990898], [4.059778, 0.002831, 0.005463], [4.021067, 2.025939, 2.028571], [5.992124, 0.002831, 2.011471], [5.992124, 2.008839, 0.005463], [4.003967, 0.002831, 3.999629], [3.993789, 1.998661, 5.995263], [5.993612, 0.002831, 5.995263], [5.994946, 1.998138, 4.00245], [4.003967, 0.002831, 7.990898], [4.021067, 2.025939, 9.961955], [5.992124, 0.002831, 9.979055], [5.994946, 1.998138, 7.988076], [4.003967, 3.996997, 0.005463], [3.993789, 5.992631, 2.001293], [5.994946, 3.999818, 2.00077], [5.993612, 5.992631, 0.005463], [3.993266, 3.999818, 4.00245], [3.995527, 5.992631, 5.995263], [5.990445, 3.995317, 5.995263], [5.990445, 5.992631, 3.997949], [3.993266, 3.999818, 7.988076], [3.993789, 5.992631, 9.989233], [5.994946, 3.999818, 9.989756], [5.990445, 5.992631, 7.992577], [4.003967, 7.988266, 0.005463], [4.021067, 9.959323, 2.028571], [5.994946, 7.985444, 2.00077], [5.992124, 9.976423, 0.005463], [3.993266, 7.985444, 4.00245], [3.993789, 9.986601, 5.995263], [5.990445, 7.989945, 5.995263], [5.994946, 9.987124, 4.00245], [3.993266, 7.985444, 7.988076], [4.021067, 9.959323, 9.961955], [5.994946, 7.985444, 9.989756], [5.994946, 9.987124, 7.988076], [7.987759, 0.002831, 0.005463], [7.987759, 1.998661, 2.001293], [9.983393, 0.002831, 2.011471], [9.983393, 2.008839, 0.005463], [7.987759, 0.002831, 4.001116], [7.987759, 2.000399, 5.995263], [9.981906, 0.002831, 5.995263], [9.980572, 1.998138, 4.00245], [7.987759, 0.002831, 7.98941], [7.987759, 1.998661, 9.989233], [9.983393, 0.002831, 9.979055], [9.980572, 1.998138, 7.988076], [7.987759, 3.998484, 0.005463], [7.987759, 5.992631, 2.003031], [9.980572, 3.999818, 2.00077], [9.981906, 5.992631, 0.005463], [7.987759, 3.995317, 3.997949], [7.987759, 5.992631, 5.995263], [9.985073, 3.995317, 5.995263], [9.985073, 5.992631, 3.997949], [7.987759, 3.995317, 7.992577], [7.987759, 5.992631, 9.987496], [9.980572, 3.999818, 9.989756], [9.985073, 5.992631, 7.992577], [7.987759, 7.986778, 0.005463], [7.987759, 9.986601, 2.001293], [9.980572, 7.985444, 2.00077], [9.983393, 9.976423, 0.005463], [7.987759, 7.989945, 3.997949], [7.987759, 9.984863, 5.995263], [9.985073, 7.989945, 5.995263], [9.980572, 9.987124, 4.00245], [7.987759, 7.989945, 7.992577], [7.987759, 9.986601, 9.989233], [9.980572, 7.985444, 9.989756], [9.980572, 9.987124, 7.988076], [1.997959, 0.002831, 0.005463]]}, "relaxed_by_dft_angstrom": {"symbols": ["Al", "Al", "Al", "Al", "Al", "Al", "Al", "Al", "Al", "Al", "Al", "Al", "Al", "Al", "Al", "Al", "Al", "Al", "Al", "Al", "Al", "Al", "Al", "Al", "Al", "Al", "Al", "Al", "Al", "Al", "Al", "Al", "Al", "Al", "Al", "Al", "Al", "Al", "Al", "Al", "Al", "Al", "Al", "Al", "Al", "Al", "Al", "Al", "Al", "Al", "Al", "Al", "Al", "Al", "Al", "Al", "Al", "Al", "Al", "Al", "Al", "Al", "Al", "Al", "Al", "Al", "Al", "Al", "Al", "Al", "Al", "Al", "Al", "Al", "Al", "Al", "Al", "Al", "Al", "Al", "Al", "Al", "Al", "Al", "Al", "Al", "Al", "Al", "Al", "Al", "Al", "Al", "Al", "Al", "Al", "Al", "Al", "Al", "Al", "Al", "Al", "Al", "Al", "Al", "Al", "Al", "Al", "Al", "C"], "cell": [[11.9796, 0.0, 0.0], [0.0, 11.9796, 0.0], [0.0, 0.0, 11.9796]], "positions": [[-0.056402, 0.002831, 0.005463], [-0.024399, 2.025189, 2.027821], [1.997959, 0.002831, 2.059824], [1.997959, 2.057192, 0.005463], [-0.00499, 0.002831, 4.00119], [0.000695, 2.000095, 5.995263], [1.997959, 0.002831, 5.995263], [1.997959, 2.00578, 4.00119], [-0.00499, 0.002831, 7.989336], [-0.024399, 2.025189, 9.962705], [1.997959, 0.002831, 9.930702], [1.997959, 2.00578, 7.989336], [-0.00499, 3.998558, 0.005463], [0.000695, 5.992631, 2.002727], [1.997959, 3.998558, 2.008412], [1.997959, 5.992631, 0.005463], [0.001751, 4.00003, 4.002662], [-0.004335, 5.992631, 5.995263], [1.997959, 3.997587, 5.995263], [1.997959, 5.992631, 4.000219], [0.001751, 4.00003, 7.987864], [0.000695, 5.992631, 9.987799], [1.997959, 3.998558, 9.982114], [1.997959, 5.992631, 7.990307], [-0.00499, 7.986704, 0.005463], [-0.024399, 9.960073, 2.027821], [1.997959, 7.986704, 2.008412], [1.997959, 9.92807, 0.005463], [0.001751, 7.985232, 4.002662], [0.000695, 9.985167, 5.995263], [1.997959, 7.987675, 5.995263], [1.997959, 9.979482, 4.00119], [0.001751, 7.985232, 7.987864], [-0.024399, 9.960073, 9.962705], [1.997959, 7.986704, 9.982114], [1.997959, 9.979482, 7.989336], [4.05232, 0.002831, 0.005463], [4.020317, 2.025189, 2.027821], [5.993686, 0.002831, 2.008412], [5.993686, 2.00578, 0.005463], [4.000908, 0.002831, 4.00119], [3.995223, 2.000095, 5.995263], [5.992715, 0.002831, 5.995263], [5.995158, 1.999039, 4.002662], [4.000908, 0.002831, 7.989336], [4.020317, 2.025189, 9.962705], [5.993686, 0.002831, 9.982114], [5.995158, 1.999039, 7.987864], [4.000908, 3.998558, 0.005463], [3.995223, 5.992631, 2.002727], [5.995158, 4.00003, 2.001671], [5.992715, 5.992631, 0.005463], [3.994167, 4.00003, 4.002662], [4.000253, 5.992631, 5.995263], [5.991128, 3.996, 5.995263], [5.991128, 5.992631, 3.998632], [3.994167, 4.00003, 7.987864], [3.995223, 5.992631, 9.987799], [5.995158, 4.00003, 9.988855], [5.991128, 5.992631, 7.991894], [4.000908, 7.986704, 0.005463], [4.020317, 9.960073, 2.027821], [5.995158, 7.985232, 2.001671], [5.993686, 9.979482, 0.005463], [3.994167, 7.985232, 4.002662], [3.995223, 9.985167, 5.995263], [5.991128, 7.989262, 5.995263], [5.995158, 9.986223, 4.002662], [3.994167, 7.985232, 7.987864], [4.020317, 9.960073, 9.962705], [5.995158, 7.985232, 9.988855], [5.995158, 9.986223, 7.987864], [7.987759, 0.002831, 0.005463], [7.987759, 2.000095, 2.002727], [9.981832, 0.002831, 2.008412], [9.981832, 2.00578, 0.005463], [7.987759, 0.002831, 4.000219], [7.987759, 2.005125, 5.995263], [9.982803, 0.002831, 5.995263], [9.98036, 1.999039, 4.002662], [7.987759, 0.002831, 7.990307], [7.987759, 2.000095, 9.987799], [9.981832, 0.002831, 9.982114], [9.98036, 1.999039, 7.987864], [7.987759, 3.997587, 0.005463], [7.987759, 5.992631, 2.007757], [9.98036, 4.00003, 2.001671], [9.982803, 5.992631, 0.005463], [7.987759, 3.996, 3.998632], [7.987759, 5.992631, 5.995263], [9.98439, 3.996, 5.995263], [9.98439, 5.992631, 3.998632], [7.987759, 3.996, 7.991894], [7.987759, 5.992631, 9.982769], [9.98036, 4.00003, 9.988855], [9.98439, 5.992631, 7.991894], [7.987759, 7.987675, 0.005463], [7.987759, 9.985167, 2.002727], [9.98036, 7.985232, 2.001671], [9.981832, 9.979482, 0.005463], [7.987759, 7.989262, 3.998632], [7.987759, 9.980137, 5.995263], [9.98439, 7.989262, 5.995263], [9.98036, 9.986223, 4.002662], [7.987759, 7.989262, 7.991894], [7.987759, 9.985167, 9.987799], [9.98036, 7.985232, 9.988855], [9.98036, 9.986223, 7.987864], [1.997959, 0.002831, 0.005463]]}}, {"cell": "grain with one C", "site": "in place of one Al, 5 neighbours at 2.00–2.01 Å and the next at 3.43", "energy_from_the_grain_eV": 0.489, "k_mesh": [8, 8, 8], "energy_eV": -58073.55760554432, "stress_GPa": [[-0.1779, -0.0, -0.0], [-0.0, -0.1779, -0.0], [-0.0, -0.0, -0.1924]], "total_site_moment_bohr_magnetons": 0.0, "start_made_by": "relaxation in the learned potential PET-OMat", "start_angstrom": {"symbols": ["C", "Al", "Al", "Al", "Al", "Al", "Al", "Al", "Al", "Al", "Al", "Al", "Al", "Al", "Al", "Al", "Al", "Al", "Al", "Al", "Al", "Al", "Al", "Al", "Al", "Al", "Al", "Al", "Al", "Al", "Al", "Al", "Al", "Al", "Al", "Al", "Al", "Al", "Al", "Al", "Al", "Al", "Al", "Al", "Al", "Al", "Al", "Al", "Al", "Al", "Al", "Al", "Al", "Al", "Al", "Al", "Al", "Al", "Al", "Al", "Al", "Al", "Al", "Al", "Al", "Al", "Al", "Al", "Al", "Al", "Al", "Al", "Al", "Al", "Al", "Al", "Al", "Al", "Al", "Al", "Al", "Al", "Al", "Al", "Al", "Al", "Al", "Al", "Al", "Al", "Al", "Al", "Al", "Al", "Al", "Al", "Al", "Al", "Al", "Al", "Al", "Al", "Al", "Al", "Al", "Al", "Al", "Al"], "cell": [[11.9796, 0.0, 0.0], [0.0, 11.9796, 0.0], [0.0, 0.0, 11.9796]], "positions": [[0.001141, 0.002503, -2.176693], [0.001141, 1.9707, 1.990944], [1.969337, 0.002503, 1.990944], [2.018196, 2.019559, 0.061365], [0.001141, 0.002503, 4.02281], [0.001141, 2.026801, 6.002232], [2.025438, 0.002503, 6.002232], [1.996596, 1.997958, 4.018791], [0.001141, 0.002503, 7.818621], [0.001141, 2.001923, 10.065667], [2.000561, 0.002503, 10.065667], [2.03754, 2.038903, 7.977177], [0.001141, 3.982502, 0.038609], [0.001141, 5.992303, 2.020405], [1.999368, 4.004585, 2.030306], [1.992696, 5.992303, 0.023808], [0.001141, 3.994266, 4.001197], [0.001141, 5.992303, 6.02071], [1.993765, 4.005042, 6.009148], [1.99543, 5.992303, 4.018446], [0.001141, 3.970203, 8.029561], [0.001141, 5.992303, 10.01746], [1.99874, 3.985177, 10.010547], [1.988396, 5.992303, 8.019855], [0.001141, 8.002105, 0.038609], [0.001141, 10.013907, 1.990944], [1.999368, 7.980021, 2.030306], [2.018196, 9.965048, 0.061365], [0.001141, 7.99034, 4.001197], [0.001141, 9.957805, 6.002232], [1.993765, 7.979564, 6.009148], [1.996596, 9.986648, 4.018791], [0.001141, 8.014403, 8.029561], [0.001141, 9.982683, 10.065667], [1.99874, 7.999429, 10.010547], [2.03754, 9.945704, 7.977177], [3.981139, 0.002503, 0.038609], [4.003223, 2.000731, 2.030306], [5.990941, 0.002503, 2.020405], [5.990941, 1.994059, 0.023808], [3.992904, 0.002503, 4.001197], [4.00368, 1.995128, 6.009148], [5.990941, 0.002503, 6.02071], [5.990941, 1.996793, 4.018446], [3.968841, 0.002503, 8.029561], [3.983814, 2.000103, 10.010547], [5.990941, 0.002503, 10.01746], [5.990941, 1.989758, 8.019855], [3.993404, 3.994766, 0.025215], [3.993947, 5.992303, 2.01958], [5.990941, 3.99531, 2.01958], [5.990941, 5.992303, 0.025271], [3.994906, 3.996269, 4.022651], [3.993013, 5.992303, 6.019959], [5.990941, 3.994375, 6.019959], [5.990941, 5.992303, 4.019643], [4.0018, 4.003163, 8.01559], [3.990726, 5.992303, 10.014076], [5.990941, 3.992089, 10.014076], [5.990941, 5.992303, 8.019932], [3.993404, 7.98984, 0.025215], [4.003223, 9.983876, 2.030306], [5.990941, 7.989297, 2.01958], [5.990941, 9.990548, 0.023808], [3.994906, 7.988338, 4.022651], [4.00368, 9.989478, 6.009148], [5.990941, 7.990231, 6.019959], [5.990941, 9.987814, 4.018446], [4.0018, 7.981444, 8.01559], [3.983814, 9.984504, 10.010547], [5.990941, 7.992518, 10.014076], [5.990941, 9.994848, 8.019855], [8.000742, 0.002503, 0.038609], [7.978659, 2.000731, 2.030306], [10.012544, 0.002503, 1.990944], [9.963685, 2.019559, 0.061365], [7.988978, 0.002503, 4.001197], [7.978202, 1.995128, 6.009148], [9.956443, 0.002503, 6.002232], [9.985285, 1.997958, 4.018791], [8.013041, 0.002503, 8.029561], [7.998067, 2.000103, 10.010547], [9.981321, 0.002503, 10.065667], [9.944341, 2.038903, 7.977177], [7.988478, 3.994766, 0.025215], [7.987934, 5.992303, 2.01958], [9.982513, 4.004585, 2.030306], [9.989185, 5.992303, 0.023808], [7.986975, 3.996269, 4.022651], [7.988869, 5.992303, 6.019959], [9.988116, 4.005042, 6.009148], [9.986451, 5.992303, 4.018446], [7.980081, 4.003163, 8.01559], [7.991155, 5.992303, 10.014076], [9.983141, 3.985177, 10.010547], [9.993486, 5.992303, 8.019855], [7.988478, 7.98984, 0.025215], [7.978659, 9.983876, 2.030306], [9.982513, 7.980021, 2.030306], [9.963685, 9.965048, 0.061365], [7.986975, 7.988338, 4.022651], [7.978202, 9.989478, 6.009148], [9.988116, 7.979564, 6.009148], [9.985285, 9.986648, 4.018791], [7.980081, 7.981444, 8.01559], [7.998067, 9.984504, 10.010547], [9.983141, 7.999429, 10.010547], [9.944341, 9.945704, 7.977177]]}, "relaxed_by_dft_angstrom": {"symbols": ["C", "Al", "Al", "Al", "Al", "Al", "Al", "Al", "Al", "Al", "Al", "Al", "Al", "Al", "Al", "Al", "Al", "Al", "Al", "Al", "Al", "Al", "Al", "Al", "Al", "Al", "Al", "Al", "Al", "Al", "Al", "Al", "Al", "Al", "Al", "Al", "Al", "Al", "Al", "Al", "Al", "Al", "Al", "Al", "Al", "Al", "Al", "Al", "Al", "Al", "Al", "Al", "Al", "Al", "Al", "Al", "Al", "Al", "Al", "Al", "Al", "Al", "Al", "Al", "Al", "Al", "Al", "Al", "Al", "Al", "Al", "Al", "Al", "Al", "Al", "Al", "Al", "Al", "Al", "Al", "Al", "Al", "Al", "Al", "Al", "Al", "Al", "Al", "Al", "Al", "Al", "Al", "Al", "Al", "Al", "Al", "Al", "Al", "Al", "Al", "Al", "Al", "Al", "Al", "Al", "Al", "Al", "Al"], "cell": [[11.9796, 0.0, 0.0], [0.0, 11.9796, 0.0], [0.0, 0.0, 11.9796]], "positions": [[0.001141, 0.002503, -2.13275], [0.001141, 1.967415, 1.981528], [1.966053, 0.002503, 1.981528], [2.020637, 2.021999, 0.066534], [0.001141, 0.002503, 4.012883], [0.001141, 2.016246, 6.004933], [2.014884, 0.002503, 6.004933], [1.996614, 1.997976, 4.014237], [0.001141, 0.002503, 7.850184], [0.001141, 2.002151, 10.070243], [2.000789, 0.002503, 10.070243], [2.035899, 2.037262, 7.979061], [0.001141, 3.993576, 0.030493], [0.001141, 5.992303, 2.025008], [1.999062, 4.005225, 2.03015], [1.997472, 5.992303, 0.024477], [0.001141, 3.990444, 4.001964], [0.001141, 5.992303, 6.018775], [1.994689, 4.002462, 6.009528], [1.998754, 5.992303, 4.02102], [0.001141, 3.975208, 8.023467], [0.001141, 5.992303, 10.011035], [1.998978, 3.989372, 10.010126], [1.992792, 5.992303, 8.018855], [0.001141, 7.991031, 0.030493], [0.001141, 10.017191, 1.981528], [1.999062, 7.979382, 2.03015], [2.020637, 9.962607, 0.066534], [0.001141, 7.994162, 4.001964], [0.001141, 9.96836, 6.004933], [1.994689, 7.982144, 6.009528], [1.996614, 9.98663, 4.014237], [0.001141, 8.009398, 8.023467], [0.001141, 9.982455, 10.070243], [1.998978, 7.995235, 10.010126], [2.035899, 9.947345, 7.979061], [3.992213, 0.002503, 0.030493], [4.003862, 2.000425, 2.03015], [5.990941, 0.002503, 2.025008], [5.990941, 1.998835, 0.024477], [3.989082, 0.002503, 4.001964], [4.001099, 1.996051, 6.009528], [5.990941, 0.002503, 6.018775], [5.990941, 2.000116, 4.02102], [3.973846, 0.002503, 8.023467], [3.988009, 2.00034, 10.010126], [5.990941, 0.002503, 10.011035], [5.990941, 1.994155, 8.018855], [3.993358, 3.99472, 0.024254], [3.991822, 5.992303, 2.018174], [5.990941, 3.993185, 2.018174], [5.990941, 5.992303, 0.029517], [3.995499, 3.996861, 4.024858], [3.992811, 5.992303, 6.020393], [5.990941, 3.994173, 6.020393], [5.990941, 5.992303, 4.018933], [4.001347, 4.002709, 8.015845], [3.993668, 5.992303, 10.012466], [5.990941, 3.99503, 10.012466], [5.990941, 5.992303, 8.007593], [3.993358, 7.989886, 0.024254], [4.003862, 9.984182, 2.03015], [5.990941, 7.991421, 2.018174], [5.990941, 9.985772, 0.024477], [3.995499, 7.987745, 4.024858], [4.001099, 9.988555, 6.009528], [5.990941, 7.990433, 6.020393], [5.990941, 9.98449, 4.02102], [4.001347, 7.981897, 8.015845], [3.988009, 9.984266, 10.010126], [5.990941, 7.989576, 10.012466], [5.990941, 9.990451, 8.018855], [7.989668, 0.002503, 0.030493], [7.978019, 2.000425, 2.03015], [10.015829, 0.002503, 1.981528], [9.961245, 2.021999, 0.066534], [7.9928, 0.002503, 4.001964], [7.980782, 1.996051, 6.009528], [9.966998, 0.002503, 6.004933], [9.985268, 1.997976, 4.014237], [8.008036, 0.002503, 8.023467], [7.993872, 2.00034, 10.010126], [9.981093, 0.002503, 10.070243], [9.945982, 2.037262, 7.979061], [7.988524, 3.99472, 0.024254], [7.990059, 5.992303, 2.018174], [9.982819, 4.005225, 2.03015], [9.984409, 5.992303, 0.024477], [7.986383, 3.996861, 4.024858], [7.989071, 5.992303, 6.020393], [9.987193, 4.002462, 6.009528], [9.983128, 5.992303, 4.02102], [7.980535, 4.002709, 8.015845], [7.988214, 5.992303, 10.012466], [9.982904, 3.989372, 10.010126], [9.989089, 5.992303, 8.018855], [7.988524, 7.989886, 0.024254], [7.978019, 9.984182, 2.03015], [9.982819, 7.979382, 2.03015], [9.961245, 9.962607, 0.066534], [7.986383, 7.987745, 4.024858], [7.980782, 9.988555, 6.009528], [9.987193, 7.982144, 6.009528], [9.985268, 9.98663, 4.014237], [7.980535, 7.981897, 8.015845], [7.993872, 9.984266, 10.010126], [9.982904, 7.995235, 10.010126], [9.945982, 9.947345, 7.979061]]}}, {"cell": "grain with one C", "site": "interstitial, 4 neighbours at 1.91 Å and the next at 3.36", "energy_from_the_grain_eV": 0.547, "k_mesh": [8, 8, 8], "energy_eV": -58613.87172403553, "stress_GPa": [[-0.8531, 0.0, -0.0], [0.0, -0.8531, -0.0], [-0.0, -0.0, -0.8531]], "total_site_moment_bohr_magnetons": 0.0, "start_made_by": "relaxation in the learned potential PET-OMat", "start_angstrom": {"symbols": ["Al", "Al", "Al", "Al", "Al", "Al", "Al", "Al", "Al", "Al", "Al", "Al", "Al", "Al", "Al", "Al", "Al", "Al", "Al", "Al", "Al", "Al", "Al", "Al", "Al", "Al", "Al", "Al", "Al", "Al", "Al", "Al", "Al", "Al", "Al", "Al", "Al", "Al", "Al", "Al", "Al", "Al", "Al", "Al", "Al", "Al", "Al", "Al", "Al", "Al", "Al", "Al", "Al", "Al", "Al", "Al", "Al", "Al", "Al", "Al", "Al", "Al", "Al", "Al", "Al", "Al", "Al", "Al", "Al", "Al", "Al", "Al", "Al", "Al", "Al", "Al", "Al", "Al", "Al", "Al", "Al", "Al", "Al", "Al", "Al", "Al", "Al", "Al", "Al", "Al", "Al", "Al", "Al", "Al", "Al", "Al", "Al", "Al", "Al", "Al", "Al", "Al", "Al", "Al", "Al", "Al", "Al", "Al", "C"], "cell": [[11.9796, 0.0, 0.0], [0.0, 11.9796, 0.0], [0.0, 0.0, 11.9796]], "positions": [[-0.108093, -0.106621, -0.103988], [-0.108093, 2.108883, 2.111515], [2.10741, -0.106621, 2.111515], [2.10741, 2.108883, -0.103988], [-0.012812, -0.01134, 4.034543], [-0.003964, 2.004754, 6.00691], [2.003282, -0.002492, 6.00691], [2.01213, 2.013602, 4.034543], [-0.003964, -0.002492, 7.980217], [-0.012812, 2.013602, 9.952583], [2.01213, -0.01134, 9.952583], [2.003282, 2.004754, 7.980217], [-0.012812, 4.031911, -0.008708], [-0.003964, 6.004277, 2.007386], [2.01213, 4.031911, 2.016234], [2.003282, 6.004277, 0.00014], [0.003194, 4.024259, 4.026892], [-0.003317, 6.001299, 6.003931], [1.998876, 4.002471, 6.002291], [1.998876, 5.999658, 4.005103], [0.000442, 4.002471, 7.984836], [0.000442, 5.999658, 9.982024], [1.996124, 4.024259, 9.960235], [2.002634, 6.001299, 7.983196], [-0.003964, 7.977584, 0.00014], [-0.012812, 9.949951, 2.016234], [2.003282, 7.977584, 2.007386], [2.01213, 9.949951, -0.008708], [0.000442, 7.982204, 4.005103], [0.000442, 9.979391, 6.002291], [2.002634, 7.980563, 6.003931], [1.996124, 9.957603, 4.026892], [-0.003317, 7.980563, 7.983196], [0.003194, 9.957603, 9.960235], [1.998876, 7.982204, 9.982024], [1.998876, 9.979391, 7.984836], [4.030439, -0.01134, -0.008708], [4.030439, 2.013602, 2.016234], [6.002805, -0.002492, 2.007386], [6.002805, 2.004754, 0.00014], [4.022787, 0.004666, 4.026892], [4.000998, 2.000348, 6.002291], [5.999826, -0.001844, 6.003931], [5.998186, 2.000348, 4.005103], [4.000998, 0.001914, 7.984836], [4.022787, 1.997596, 9.960235], [5.998186, 0.001914, 9.982024], [5.999826, 2.004106, 7.983196], [4.022787, 4.024259, 0.007298], [4.000998, 5.999658, 2.00298], [5.998186, 4.002471, 2.00298], [5.999826, 6.001299, 0.000788], [4.004983, 4.006455, 4.009087], [3.997637, 5.992309, 5.994941], [5.990837, 3.999109, 5.994941], [5.990837, 5.992309, 4.001742], [3.998947, 4.000419, 7.989529], [3.998947, 5.994965, 9.984075], [5.993493, 4.000419, 9.984075], [5.992364, 5.993837, 7.990658], [4.000998, 7.982204, 0.004546], [4.022787, 9.957603, 2.000228], [5.999826, 7.980563, 2.006739], [5.998186, 9.979391, 0.004546], [3.998947, 7.986897, 4.003052], [3.998947, 9.981442, 5.997597], [5.992364, 7.988025, 5.996469], [5.993493, 9.981442, 4.003052], [3.997637, 7.989553, 7.992185], [4.004983, 9.975407, 9.978039], [5.990837, 7.989553, 9.985385], [5.990837, 9.982753, 7.992185], [7.976112, -0.002492, 0.00014], [7.976112, 2.004754, 2.007386], [9.948479, -0.01134, 2.016234], [9.948479, 2.013602, -0.008708], [7.980731, 0.001914, 4.005103], [7.979091, 2.004106, 6.003931], [9.977919, 0.001914, 6.002291], [9.95613, 1.997596, 4.026892], [7.979091, -0.001844, 7.983196], [7.980731, 2.000348, 9.982024], [9.95613, 0.004666, 9.960235], [9.977919, 2.000348, 7.984836], [7.980731, 4.002471, 0.004546], [7.979091, 6.001299, 2.006739], [9.95613, 4.024259, 2.000228], [9.977919, 5.999658, 0.004546], [7.985425, 4.000419, 4.003052], [7.986553, 5.993837, 5.996469], [9.97997, 4.000419, 5.997597], [9.97997, 5.994965, 4.003052], [7.988081, 3.999109, 7.992185], [7.988081, 5.992309, 9.985385], [9.973935, 4.006455, 9.978039], [9.98128, 5.992309, 7.992185], [7.979091, 7.980563, 0.000788], [7.980731, 9.979391, 2.00298], [9.977919, 7.982204, 2.00298], [9.95613, 9.957603, 0.007298], [7.988081, 7.989553, 4.001742], [7.988081, 9.982753, 5.994941], [9.98128, 7.989553, 5.994941], [9.973935, 9.975407, 4.009087], [7.986553, 7.988025, 7.990658], [7.985425, 9.981442, 9.984075], [9.97997, 7.986897, 9.984075], [9.97997, 9.981442, 7.989529], [0.999659, 1.001131, 1.003763]]}, "relaxed_by_dft_angstrom": {"symbols": ["Al", "Al", "Al", "Al", "Al", "Al", "Al", "Al", "Al", "Al", "Al", "Al", "Al", "Al", "Al", "Al", "Al", "Al", "Al", "Al", "Al", "Al", "Al", "Al", "Al", "Al", "Al", "Al", "Al", "Al", "Al", "Al", "Al", "Al", "Al", "Al", "Al", "Al", "Al", "Al", "Al", "Al", "Al", "Al", "Al", "Al", "Al", "Al", "Al", "Al", "Al", "Al", "Al", "Al", "Al", "Al", "Al", "Al", "Al", "Al", "Al", "Al", "Al", "Al", "Al", "Al", "Al", "Al", "Al", "Al", "Al", "Al", "Al", "Al", "Al", "Al", "Al", "Al", "Al", "Al", "Al", "Al", "Al", "Al", "Al", "Al", "Al", "Al", "Al", "Al", "Al", "Al", "Al", "Al", "Al", "Al", "Al", "Al", "Al", "Al", "Al", "Al", "Al", "Al", "Al", "Al", "Al", "Al", "C"], "cell": [[11.9796, 0.0, 0.0], [0.0, 11.9796, 0.0], [0.0, 0.0, 11.9796]], "positions": [[-0.102165, -0.100693, -0.098061], [-0.102165, 2.102955, 2.105587], [2.101483, -0.100693, 2.105587], [2.101483, 2.102955, -0.098061], [-0.013016, -0.011544, 4.039409], [-0.004966, 2.005756, 6.007273], [2.004284, -0.003494, 6.007273], [2.012334, 2.013806, 4.039409], [-0.004966, -0.003494, 7.979853], [-0.013016, 2.013806, 9.947718], [2.012334, -0.011544, 9.947718], [2.004284, 2.005756, 7.979853], [-0.013016, 4.036777, -0.008912], [-0.004966, 6.004641, 2.008388], [2.012334, 4.036777, 2.016438], [2.004284, 6.004641, -0.000862], [0.004718, 4.018762, 4.021395], [-0.002014, 5.998831, 6.001464], [1.999782, 4.001431, 6.001771], [1.999782, 5.999139, 4.004064], [-0.000464, 4.001431, 7.985355], [-0.000464, 5.999139, 9.983063], [1.9946, 4.018762, 9.965732], [2.001331, 5.998831, 7.985663], [-0.004966, 7.977221, -0.000862], [-0.013016, 9.945085, 2.016438], [2.004284, 7.977221, 2.008388], [2.012334, 9.945085, -0.008912], [-0.000464, 7.982723, 4.004064], [-0.000464, 9.98043, 6.001771], [2.001331, 7.98303, 6.001464], [1.9946, 9.963099, 4.021395], [-0.002014, 7.98303, 7.985663], [0.004718, 9.963099, 9.965732], [1.999782, 7.982723, 9.983063], [1.999782, 9.98043, 7.985355], [4.035304, -0.011544, -0.008912], [4.035304, 2.013806, 2.016438], [6.003169, -0.003494, 2.008388], [6.003169, 2.005756, -0.000862], [4.01729, 0.00619, 4.021395], [3.999959, 2.001254, 6.001771], [5.997359, -0.000542, 6.001464], [5.997667, 2.001254, 4.004064], [3.999959, 0.001008, 7.985355], [4.01729, 1.996072, 9.965732], [5.997667, 0.001008, 9.983063], [5.997359, 2.002804, 7.985663], [4.01729, 4.018762, 0.008822], [3.999959, 5.999139, 2.003886], [5.997667, 4.001431, 2.003886], [5.997359, 5.998831, 0.002091], [4.004704, 4.006177, 4.008809], [3.997207, 5.993833, 5.996465], [5.99236, 3.998679, 5.996465], [5.99236, 5.993833, 4.001311], [3.999895, 4.001367, 7.987318], [3.999895, 5.997177, 9.983127], [5.995704, 4.001367, 9.983127], [5.993098, 5.99457, 7.989924], [3.999959, 7.982723, 0.00364], [4.01729, 9.963099, 1.998704], [5.997359, 7.98303, 2.005436], [5.997667, 9.98043, 0.00364], [3.999895, 7.984685, 4.003999], [3.999895, 9.980495, 5.999809], [5.993098, 7.987292, 5.997202], [5.995704, 9.980495, 4.003999], [3.997207, 7.988029, 7.990662], [4.004704, 9.975685, 9.978318], [5.99236, 7.988029, 9.985815], [5.99236, 9.983183, 7.990662], [7.975749, -0.003494, -0.000862], [7.975749, 2.005756, 2.008388], [9.943613, -0.011544, 2.016438], [9.943613, 2.013806, -0.008912], [7.981251, 0.001008, 4.004064], [7.981558, 2.002804, 6.001464], [9.978958, 0.001008, 6.001771], [9.961627, 1.996072, 4.021395], [7.981558, -0.000542, 7.985663], [7.981251, 2.001254, 9.983063], [9.961627, 0.00619, 9.965732], [9.978958, 2.001254, 7.985355], [7.981251, 4.001431, 0.00364], [7.981558, 5.998831, 2.005436], [9.961627, 4.018762, 1.998704], [9.978958, 5.999139, 0.00364], [7.983213, 4.001367, 4.003999], [7.98582, 5.99457, 5.997202], [9.979023, 4.001367, 5.999809], [9.979023, 5.997177, 4.003999], [7.986557, 3.998679, 7.990662], [7.986557, 5.993833, 9.985815], [9.974213, 4.006177, 9.978318], [9.981711, 5.993833, 7.990662], [7.981558, 7.98303, 0.002091], [7.981251, 9.98043, 2.003886], [9.978958, 7.982723, 2.003886], [9.961627, 9.963099, 0.008822], [7.986557, 7.988029, 4.001311], [7.986557, 9.983183, 5.996465], [9.981711, 7.988029, 5.996465], [9.974213, 9.975685, 4.008809], [7.98582, 7.987292, 7.989924], [7.983213, 9.980495, 9.983127], [9.979023, 7.984685, 9.983127], [9.979023, 9.980495, 7.987318], [0.999659, 1.001131, 1.003763]]}}, {"cell": "clean Σ5(210) tilt boundary", "dft_version": "0.2.0", "k_mesh": [6, 6, 3], "energy_eV": -47550.19484533505, "stress_GPa": [[1.1474, -0.0081, -0.0305], [-0.0081, 1.0438, -0.0202], [-0.0305, -0.0202, -0.1638]], "total_site_moment_bohr_magnetons": 0.0, "start_made_by": "relaxation in the learned potential PET-OMat", "start_angstrom": {"symbols": ["Al", "Al", "Al", "Al", "Al", "Al", "Al", "Al", "Al", "Al", "Al", "Al", "Al", "Al", "Al", "Al", "Al", "Al", "Al", "Al", "Al", "Al", "Al", "Al", "Al", "Al", "Al", "Al", "Al", "Al", "Al", "Al", "Al", "Al", "Al", "Al", "Al", "Al", "Al", "Al", "Al", "Al", "Al", "Al", "Al", "Al", "Al", "Al", "Al", "Al", "Al", "Al", "Al", "Al", "Al", "Al", "Al", "Al", "Al", "Al", "Al", "Al", "Al", "Al", "Al", "Al", "Al", "Al", "Al", "Al", "Al", "Al", "Al", "Al", "Al", "Al", "Al", "Al", "Al", "Al", "Al", "Al", "Al", "Al", "Al", "Al", "Al", "Al"], "cell": [[7.9864, 0.0, 0.0], [0.0, 8.929067, 0.0], [1.963323, -0.967316, 20.647925]], "positions": [[3.969121, 7.983656, 16.327994], [3.970422, 5.319845, 17.03033], [1.972177, 7.093885, 17.963649], [1.97211, 4.444408, 18.904418], [3.968736, 6.201106, 19.753597], [9.958331, -0.945847, 20.659217], [2.005004, 1.803582, 0.916911], [4.00163, 3.560279, 1.76609], [4.001562, 0.910802, 2.706859], [2.003317, 2.684842, 3.640178], [2.004619, 0.021032, 4.342514], [1.979569, 6.159783, 15.052795], [3.98274, 8.010216, 13.777139], [1.985715, 0.882248, 13.066823], [1.986866, 7.1207, 12.142896], [3.984285, 0.014464, 11.191094], [7.97837, 6.23461, 10.335254], [1.989455, 7.990224, 9.479414], [3.986874, 0.883988, 8.527612], [3.988024, 7.122439, 7.603685], [1.990999, -0.005528, 6.893369], [3.99417, 1.844905, 5.617713], [5.965721, 3.519122, 16.327994], [5.967022, 0.855312, 17.03033], [3.968777, 2.629352, 17.963649], [3.96871, -0.020125, 18.904418], [5.965336, 1.736572, 19.753597], [3.968531, 3.518686, 20.659217], [4.001604, 6.268115, 0.916911], [5.99823, 8.024813, 1.76609], [5.998162, 5.375336, 2.706859], [3.999917, 7.149376, 3.640178], [4.001219, 4.485565, 4.342514], [3.976169, 1.695249, 15.052795], [5.97934, 3.545683, 13.777139], [3.982315, 5.346782, 13.066823], [3.983466, 2.656167, 12.142896], [5.980885, 4.478997, 11.191094], [1.98857, 1.770077, 10.335254], [3.986055, 3.52569, 9.479414], [5.983474, 5.348521, 8.527612], [5.984624, 2.657906, 7.603685], [3.987599, 4.459005, 6.893369], [5.99077, 6.309438, 5.617713], [7.962321, 7.983656, 16.327994], [7.963622, 5.319845, 17.03033], [5.965377, 7.093885, 17.963649], [5.96531, 4.444408, 18.904418], [7.961936, 6.201106, 19.753597], [5.965131, -0.945847, 20.659217], [5.998204, 1.803582, 0.916911], [7.99483, 3.560279, 1.76609], [7.994762, 0.910802, 2.706859], [5.996517, 2.684842, 3.640178], [5.997819, 0.021032, 4.342514], [5.972769, 6.159783, 15.052795], [7.97594, 8.010216, 13.777139], [5.978915, 0.882248, 13.066823], [5.980066, 7.1207, 12.142896], [7.977485, 0.014464, 11.191094], [3.98517, 6.23461, 10.335254], [5.982655, 7.990224, 9.479414], [7.980074, 0.883988, 8.527612], [7.981224, 7.122439, 7.603685], [5.984199, -0.005528, 6.893369], [7.98737, 1.844905, 5.617713], [1.972521, 3.519122, 16.327994], [1.973822, 0.855312, 17.03033], [7.961977, 2.629352, 17.963649], [7.96191, -0.020125, 18.904418], [1.972136, 1.736572, 19.753597], [7.961731, 3.518686, 20.659217], [7.994804, 6.268115, 0.916911], [2.00503, 8.024813, 1.76609], [2.004962, 5.375336, 2.706859], [7.993117, 7.149376, 3.640178], [7.994419, 4.485565, 4.342514], [7.969369, 1.695249, 15.052795], [1.98614, 3.545683, 13.777139], [7.975515, 5.346782, 13.066823], [7.976666, 2.656167, 12.142896], [1.987685, 4.478997, 11.191094], [5.98177, 1.770077, 10.335254], [7.979255, 3.52569, 9.479414], [1.990274, 5.348521, 8.527612], [1.991424, 2.657906, 7.603685], [7.980799, 4.459005, 6.893369], [1.99757, 6.309438, 5.617713]]}, "relaxed_by_dft_angstrom": {"symbols": ["Al", "Al", "Al", "Al", "Al", "Al", "Al", "Al", "Al", "Al", "Al", "Al", "Al", "Al", "Al", "Al", "Al", "Al", "Al", "Al", "Al", "Al", "Al", "Al", "Al", "Al", "Al", "Al", "Al", "Al", "Al", "Al", "Al", "Al", "Al", "Al", "Al", "Al", "Al", "Al", "Al", "Al", "Al", "Al", "Al", "Al", "Al", "Al", "Al", "Al", "Al", "Al", "Al", "Al", "Al", "Al", "Al", "Al", "Al", "Al", "Al", "Al", "Al", "Al", "Al", "Al", "Al", "Al", "Al", "Al", "Al", "Al", "Al", "Al", "Al", "Al", "Al", "Al", "Al", "Al", "Al", "Al", "Al", "Al", "Al", "Al", "Al", "Al"], "cell": [[7.9864, 0.0, 0.0], [0.0, 8.929067, 0.0], [1.963323, -0.967316, 20.647925]], "positions": [[3.97259, 7.97898, 16.325213], [3.972203, 5.308927, 17.015453], [1.974022, 7.07277, 17.953382], [1.972997, 4.421212, 18.898987], [3.969067, 6.188509, 19.753048], [9.958331, -0.945848, 20.659217], [2.004673, 1.816178, 0.91746], [4.000743, 3.583476, 1.771521], [3.999718, 0.931918, 2.717126], [2.001537, 2.695761, 3.655055], [2.00115, 0.025707, 4.345295], [1.978063, 6.17674, 15.056726], [3.980667, 8.007582, 13.782592], [1.9841, 0.87279, 13.089037], [1.985766, 7.104908, 12.143829], [3.983712, 0.001213, 11.19996], [7.97837, 6.234611, 10.335254], [1.990027, 8.003474, 9.470548], [3.987973, 0.89978, 8.526679], [3.98964, 7.131898, 7.581471], [1.993072, -0.002894, 6.887916], [3.995676, 1.827947, 5.613782], [5.96919, 3.514447, 16.325213], [5.968803, 0.844393, 17.015453], [3.970622, 2.608236, 17.953382], [3.969597, -0.043322, 18.898987], [5.965667, 1.723976, 19.753048], [3.968531, 3.518686, 20.659217], [4.001273, 6.280712, 0.91746], [5.997343, 8.04801, 1.771521], [5.996318, 5.396451, 2.717126], [3.998137, 7.160294, 3.655055], [3.99775, 4.490241, 4.345295], [3.974663, 1.712207, 15.056726], [5.977267, 3.543048, 13.782592], [3.9807, 5.337323, 13.089037], [3.982366, 2.640374, 12.143829], [5.980312, 4.465747, 11.19996], [1.98857, 1.770077, 10.335254], [3.986627, 3.538941, 9.470548], [5.984573, 5.364313, 8.526679], [5.98624, 2.667364, 7.581471], [3.989672, 4.461639, 6.887916], [5.992276, 6.292481, 5.613782], [7.96579, 7.97898, 16.325213], [7.965403, 5.308927, 17.015453], [5.967222, 7.07277, 17.953382], [5.966197, 4.421212, 18.898987], [7.962267, 6.188509, 19.753048], [5.965131, -0.945848, 20.659217], [5.997873, 1.816178, 0.91746], [7.993943, 3.583476, 1.771521], [7.992918, 0.931918, 2.717126], [5.994737, 2.695761, 3.655055], [5.99435, 0.025707, 4.345295], [5.971263, 6.17674, 15.056726], [7.973867, 8.007582, 13.782592], [5.9773, 0.87279, 13.089037], [5.978966, 7.104908, 12.143829], [7.976912, 0.001213, 11.19996], [3.98517, 6.234611, 10.335254], [5.983227, 8.003474, 9.470548], [7.981173, 0.89978, 8.526679], [7.98284, 7.131898, 7.581471], [5.986272, -0.002894, 6.887916], [7.988876, 1.827947, 5.613782], [1.97599, 3.514447, 16.325213], [1.975603, 0.844393, 17.015453], [7.963822, 2.608236, 17.953382], [7.962797, -0.043322, 18.898987], [1.972467, 1.723976, 19.753048], [7.961731, 3.518686, 20.659217], [7.994473, 6.280712, 0.91746], [2.004143, 8.04801, 1.771521], [2.003118, 5.396451, 2.717126], [7.991337, 7.160294, 3.655055], [7.99095, 4.490241, 4.345295], [7.967863, 1.712207, 15.056726], [1.984067, 3.543048, 13.782592], [7.9739, 5.337323, 13.089037], [7.975566, 2.640374, 12.143829], [1.987112, 4.465747, 11.19996], [5.98177, 1.770077, 10.335254], [7.979827, 3.538941, 9.470548], [1.991373, 5.364313, 8.526679], [1.99304, 2.667364, 7.581471], [7.982872, 4.461639, 6.887916], [1.999076, 6.292481, 5.613782]]}}, {"cell": "Σ5(210) tilt boundary with one C", "site": "interstitial, 5 neighbours at 1.99–2.08 Å and the next at 3.41", "energy_from_the_grain_eV": -0.771, "k_mesh": [6, 6, 3], "energy_eV": -47801.12893634087, "stress_GPa": [[0.7327, 0.1699, -0.0342], [0.1699, 0.7612, -0.0318], [-0.0342, -0.0318, -0.2236]], "total_site_moment_bohr_magnetons": 0.0, "start_made_by": "relaxation in the learned potential PET-OMat", "start_angstrom": {"symbols": ["Al", "Al", "Al", "Al", "Al", "Al", "Al", "Al", "Al", "Al", "Al", "Al", "Al", "Al", "Al", "Al", "Al", "Al", "Al", "Al", "Al", "Al", "Al", "Al", "Al", "Al", "Al", "Al", "Al", "Al", "Al", "Al", "Al", "Al", "Al", "Al", "Al", "Al", "Al", "Al", "Al", "Al", "Al", "Al", "Al", "Al", "Al", "Al", "Al", "Al", "Al", "Al", "Al", "Al", "Al", "Al", "Al", "Al", "Al", "Al", "Al", "Al", "Al", "Al", "Al", "Al", "Al", "Al", "Al", "Al", "Al", "Al", "Al", "Al", "Al", "Al", "Al", "Al", "Al", "Al", "Al", "Al", "Al", "Al", "Al", "Al", "Al", "Al", "C"], "cell": [[7.9864, 0.0, 0.0], [0.0, 8.929067, 0.0], [1.963323, -0.967316, 20.647925]], "positions": [[3.962215, 7.975322, 16.328854], [3.963372, 5.305875, 17.020529], [1.963214, 7.070347, 17.956931], [1.963196, 4.417923, 18.89023], [3.956801, 6.187197, 19.756164], [9.944466, -0.956466, 20.662565], [2.012225, 1.817951, 0.903957], [4.009228, 3.584919, 1.774638], [3.987066, 0.901962, 2.754109], [1.995855, 2.69957, 3.60894], [1.91332, 0.060039, 4.348469], [1.970733, 6.184888, 15.064343], [3.972623, 8.022853, 13.78577], [1.975319, 0.88366, 13.097492], [1.972114, 7.121529, 12.154395], [3.983802, 0.01225, 11.193429], [7.960549, 6.244719, 10.369261], [2.006802, 8.015975, 9.478571], [3.97825, 0.886188, 8.506418], [4.021366, 7.227909, 7.19294], [1.915006, 0.046646, 6.898787], [3.904458, 1.918185, 5.621454], [5.960722, 3.516549, 16.329782], [5.957415, 0.844317, 17.021882], [3.962257, 2.606349, 17.953961], [3.961573, -0.048985, 18.900853], [5.957786, 1.719583, 19.755435], [3.957034, 3.514755, 20.65685], [3.991272, 6.27945, 0.940206], [5.946247, 8.032831, 1.821727], [5.962063, 5.416073, 2.752612], [4.020182, 7.235852, 4.054224], [3.970338, 4.472066, 4.345675], [3.964659, 1.716675, 15.062206], [5.961026, 3.553534, 13.786734], [3.969859, 5.357258, 13.075967], [3.976054, 2.647695, 12.146103], [5.97357, 4.477187, 11.207703], [1.992838, 1.786826, 10.361717], [3.994351, 3.552301, 9.476038], [5.954902, 5.403424, 8.506489], [5.966016, 2.68613, 7.574391], [3.967283, 4.463509, 6.902385], [6.114669, 5.919057, 5.616871], [7.950681, 7.979678, 16.335877], [7.952968, 5.309021, 17.023674], [5.955509, 7.071559, 17.964237], [5.955845, 4.422498, 18.912318], [7.95246, 6.187429, 19.763418], [5.962187, -0.949081, 20.67777], [5.981106, 1.811095, 0.930503], [7.977179, 3.608607, 1.761892], [7.999075, 0.950137, 2.657729], [5.972705, 2.69216, 3.673903], [6.071027, 0.082539, 4.329852], [5.955963, 6.185751, 15.064134], [7.960976, 8.019576, 13.792749], [5.966543, 0.882905, 13.084913], [5.971365, 7.118979, 12.143842], [7.962138, 0.00345, 11.207496], [3.977487, 6.245686, 10.321619], [5.936806, 8.006229, 9.430977], [7.995362, 0.939318, 8.595161], [8.009206, 7.130251, 7.691789], [6.067284, 0.08203, 6.924972], [7.982442, 1.825754, 5.621572], [1.961869, 3.510842, 16.330146], [1.964853, 0.840488, 17.018782], [7.95157, 2.605113, 17.960843], [7.950723, -0.047795, 18.91007], [1.962318, 1.717607, 19.752008], [7.950915, 3.515583, 20.658571], [7.972276, 6.274543, 0.898002], [2.019063, 8.043243, 1.778163], [2.031173, 5.419138, 2.716909], [8.013372, 7.13833, 3.557537], [8.018506, 4.445398, 4.337093], [7.956185, 1.716728, 15.062384], [1.983913, 3.558518, 13.790116], [7.964199, 5.34582, 13.118207], [7.967369, 2.650517, 12.159867], [1.974508, 4.476396, 11.210952], [5.970937, 1.782534, 10.329835], [7.967215, 3.580875, 9.48958], [2.021996, 5.40482, 8.541023], [1.991868, 2.690272, 7.633668], [8.012801, 4.437286, 6.911155], [1.789051, 6.321886, 5.625445], [5.24269, 7.726394, 5.628799]]}, "relaxed_by_dft_angstrom": {"symbols": ["Al", "Al", "Al", "Al", "Al", "Al", "Al", "Al", "Al", "Al", "Al", "Al", "Al", "Al", "Al", "Al", "Al", "Al", "Al", "Al", "Al", "Al", "Al", "Al", "Al", "Al", "Al", "Al", "Al", "Al", "Al", "Al", "Al", "Al", "Al", "Al", "Al", "Al", "Al", "Al", "Al", "Al", "Al", "Al", "Al", "Al", "Al", "Al", "Al", "Al", "Al", "Al", "Al", "Al", "Al", "Al", "Al", "Al", "Al", "Al", "Al", "Al", "Al", "Al", "Al", "Al", "Al", "Al", "Al", "Al", "Al", "Al", "Al", "Al", "Al", "Al", "Al", "Al", "Al", "Al", "Al", "Al", "Al", "Al", "Al", "Al", "Al", "Al", "C"], "cell": [[7.9864, 0.0, 0.0], [0.0, 8.929067, 0.0], [1.963323, -0.967316, 20.647925]], "positions": [[3.955414, 7.972978, 16.33001], [3.966488, 5.305496, 17.022714], [1.966351, 7.07091, 17.963441], [1.963901, 4.425431, 18.899801], [3.956212, 6.193537, 19.761995], [9.951704, -0.951266, 20.676245], [1.995595, 1.812721, 0.91177], [3.996376, 3.570214, 1.767451], [3.983929, 0.914125, 2.72401], [1.987283, 2.704245, 3.614192], [1.942685, 0.059053, 4.35311], [1.973124, 6.175043, 15.063762], [3.976732, 8.025811, 13.78548], [1.977289, 0.886094, 13.084633], [1.976915, 7.126738, 12.14762], [3.983513, 0.022507, 11.197961], [7.965943, 6.250455, 10.359406], [2.002669, 8.013129, 9.47471], [3.973284, 0.894176, 8.522835], [4.015634, 7.203495, 7.272057], [1.922391, 0.034819, 6.897352], [3.898855, 1.952611, 5.618057], [5.96041, 3.506181, 16.331062], [5.959177, 0.835237, 17.018726], [3.964352, 2.608824, 17.959863], [3.959798, -0.04519, 18.904153], [5.955131, 1.730867, 19.749776], [3.956239, 3.52126, 20.665292], [3.989693, 6.281163, 0.940177], [5.95932, 8.035317, 1.813044], [5.976082, 5.393685, 2.732334], [4.023087, 7.209453, 3.963793], [3.987543, 4.467491, 4.342971], [3.967366, 1.709901, 15.054757], [5.967522, 3.562798, 13.787335], [3.976475, 5.366837, 13.068856], [3.978981, 2.661936, 12.158159], [5.973476, 4.489137, 11.208249], [1.981624, 1.785794, 10.355041], [3.984492, 3.544624, 9.488427], [5.967623, 5.377044, 8.525541], [5.967325, 2.67268, 7.610755], [3.98135, 4.459055, 6.910001], [6.108278, 5.961754, 5.625641], [7.956658, 7.970489, 16.328696], [7.953949, 5.306356, 17.028549], [5.954102, 7.072809, 17.957549], [5.953694, 4.433463, 18.915769], [7.952934, 6.196835, 19.763035], [5.957622, -0.944812, 20.669812], [5.988887, 1.812447, 0.911604], [7.99185, 3.595839, 1.762516], [7.993146, 0.940535, 2.688229], [5.976857, 2.691019, 3.640656], [6.030994, 0.085716, 4.339541], [5.959209, 6.175317, 15.062259], [7.970472, 8.016033, 13.784182], [5.974932, 0.888102, 13.080142], [5.973899, 7.128249, 12.148474], [7.969804, 0.012118, 11.197552], [3.97704, 6.255636, 10.324591], [5.947109, 8.008654, 9.444872], [7.983671, 0.922191, 8.567053], [8.002388, 7.125867, 7.693165], [6.03283, 0.070241, 6.911213], [7.971637, 1.819056, 5.624819], [1.966002, 3.508724, 16.330844], [1.960966, 0.842111, 17.028736], [7.953096, 2.611216, 17.960328], [7.954572, -0.041775, 18.904321], [1.96675, 1.723656, 19.754311], [7.951476, 3.521657, 20.661507], [7.977115, 6.278262, 0.909196], [2.016791, 8.042629, 1.784861], [2.033669, 5.415893, 2.726202], [8.015069, 7.150066, 3.565676], [8.010241, 4.455935, 4.337995], [7.957691, 1.70211, 15.058479], [1.985688, 3.557155, 13.789145], [7.973675, 5.353401, 13.098859], [7.972795, 2.659896, 12.155276], [1.980082, 4.489979, 11.207861], [5.97407, 1.785032, 10.349115], [7.979274, 3.570659, 9.494012], [2.020783, 5.396284, 8.528514], [1.979241, 2.683168, 7.637329], [8.002084, 4.436889, 6.90835], [1.818882, 6.299836, 5.627942], [5.168452, 7.71887, 5.621909]]}}, {"cell": "Σ5(210) tilt boundary with one C", "site": "interstitial, 6 neighbours at 2.07–2.20 Å and the next at 3.61", "energy_from_the_grain_eV": -0.698, "k_mesh": [6, 6, 3], "energy_eV": -47801.04877901171, "stress_GPa": [[1.2444, -0.0046, -0.0139], [-0.0046, 0.954, -0.0063], [-0.0139, -0.0063, -0.5512]], "total_site_moment_bohr_magnetons": 0.0, "start_made_by": "relaxation in the learned potential PET-OMat", "start_angstrom": {"symbols": ["Al", "Al", "Al", "Al", "Al", "Al", "Al", "Al", "Al", "Al", "Al", "Al", "Al", "Al", "Al", "Al", "Al", "Al", "Al", "Al", "Al", "Al", "Al", "Al", "Al", "Al", "Al", "Al", "Al", "Al", "Al", "Al", "Al", "Al", "Al", "Al", "Al", "Al", "Al", "Al", "Al", "Al", "Al", "Al", "Al", "Al", "Al", "Al", "Al", "Al", "Al", "Al", "Al", "Al", "Al", "Al", "Al", "Al", "Al", "Al", "Al", "Al", "Al", "Al", "Al", "Al", "Al", "Al", "Al", "Al", "Al", "Al", "Al", "Al", "Al", "Al", "Al", "Al", "Al", "Al", "Al", "Al", "Al", "Al", "Al", "Al", "Al", "Al", "C"], "cell": [[7.9864, 0.0, 0.0], [0.0, 8.929067, 0.0], [1.963323, -0.967316, 20.647925]], "positions": [[3.964765, 7.982938, 16.331429], [3.968081, 5.313413, 17.020851], [1.969326, 7.076952, 17.959497], [1.970239, 4.425256, 18.900742], [3.966424, 6.196185, 19.74971], [9.955727, -0.945203, 20.664422], [1.998096, 1.819981, 0.90973], [3.998333, 3.588732, 1.725487], [3.996025, 0.942892, 2.723418], [1.978764, 2.708861, 3.650724], [2.003434, 0.053015, 4.346982], [1.979284, 6.188177, 15.064842], [3.984547, 8.023143, 13.792197], [1.988749, 0.887916, 13.101772], [1.990841, 7.124215, 12.156167], [3.989354, 0.016331, 11.206617], [7.983374, 6.254599, 10.348314], [2.006066, 8.022419, 9.473063], [3.993056, 0.925112, 8.532681], [3.994437, 7.089937, 7.489772], [2.002898, 0.03904, 6.901023], [3.995992, 1.864368, 5.61993], [5.96412, 3.522513, 16.332931], [5.966029, 0.847165, 17.008903], [3.96671, 2.61104, 17.951405], [3.96751, -0.038683, 18.897539], [5.962533, 1.723844, 19.737791], [3.962204, 3.524004, 20.648439], [3.998432, 6.290923, 0.91843], [5.983108, 8.054905, 1.777739], [5.988159, 5.399502, 2.690773], [3.993017, 7.099313, 3.763895], [3.991915, 4.391157, 4.306619], [3.972009, 1.721375, 15.069852], [5.984103, 3.559072, 13.795301], [3.984495, 5.352984, 13.09456], [3.987272, 2.649844, 12.171037], [5.989342, 4.481167, 11.221439], [1.98983, 1.785091, 10.354749], [3.991804, 3.552265, 9.527043], [5.987119, 5.379255, 8.568537], [6.009476, 2.694905, 7.594722], [3.99316, 4.381814, 6.945017], [6.057509, 6.391363, 5.618616], [7.962624, 7.983411, 16.329445], [7.961913, 5.314369, 17.018687], [5.963372, 7.078784, 17.954779], [5.963598, 4.427534, 18.901727], [7.958923, 6.195696, 19.749155], [5.96209, -0.94032, 20.661853], [5.998346, 1.819901, 0.909611], [7.989961, 3.591427, 1.779031], [7.988901, 0.93075, 2.71608], [6.010999, 2.708747, 3.652134], [5.983089, 0.049841, 4.346622], [5.96721, 6.188579, 15.06605], [7.978963, 8.022392, 13.7897], [5.981278, 0.887655, 13.103178], [5.984589, 7.12451, 12.157613], [7.982204, 0.012337, 11.206528], [3.990644, 6.250655, 10.343899], [5.977995, 8.021962, 9.473767], [7.986002, 0.911974, 8.541313], [7.987947, 7.165491, 7.619978], [5.98638, 0.038442, 6.901358], [7.988266, 1.855494, 5.622139], [1.970143, 3.520738, 16.33401], [1.970895, 0.848336, 17.021119], [7.959408, 2.611467, 17.951639], [7.959723, -0.038532, 18.897645], [1.969509, 1.728754, 19.756135], [7.961983, 3.524414, 20.649527], [7.991287, 6.287972, 0.915225], [2.012654, 8.055158, 1.778927], [2.003059, 5.397114, 2.687103], [7.989334, 7.180758, 3.62057], [7.986504, 4.528346, 4.353313], [7.96823, 1.722032, 15.061193], [1.986012, 3.558947, 13.796423], [7.978241, 5.352437, 13.098217], [7.980869, 2.655577, 12.152396], [1.988351, 4.480691, 11.22104], [5.990702, 1.785541, 10.355186], [7.985064, 3.55775, 9.474012], [1.998593, 5.37863, 8.568815], [1.977448, 2.695232, 7.593851], [7.986141, 4.512274, 6.893282], [1.931331, 6.391635, 5.618584], [3.991591, 5.962442, 5.630127]]}, "relaxed_by_dft_angstrom": {"symbols": ["Al", "Al", "Al", "Al", "Al", "Al", "Al", "Al", "Al", "Al", "Al", "Al", "Al", "Al", "Al", "Al", "Al", "Al", "Al", "Al", "Al", "Al", "Al", "Al", "Al", "Al", "Al", "Al", "Al", "Al", "Al", "Al", "Al", "Al", "Al", "Al", "Al", "Al", "Al", "Al", "Al", "Al", "Al", "Al", "Al", "Al", "Al", "Al", "Al", "Al", "Al", "Al", "Al", "Al", "Al", "Al", "Al", "Al", "Al", "Al", "Al", "Al", "Al", "Al", "Al", "Al", "Al", "Al", "Al", "Al", "Al", "Al", "Al", "Al", "Al", "Al", "Al", "Al", "Al", "Al", "Al", "Al", "Al", "Al", "Al", "Al", "Al", "Al", "C"], "cell": [[7.9864, 0.0, 0.0], [0.0, 8.929067, 0.0], [1.963323, -0.967316, 20.647925]], "positions": [[3.966914, 7.978432, 16.325018], [3.970231, 5.313413, 17.019486], [1.97103, 7.076652, 17.956094], [1.971233, 4.428084, 18.901614], [3.966267, 6.199732, 19.745791], [9.955574, -0.944277, 20.656768], [2.001602, 1.815914, 0.90682], [3.998289, 3.566107, 1.736227], [3.997332, 0.927461, 2.726612], [1.982552, 2.708523, 3.637097], [2.001417, 0.059851, 4.345699], [1.978585, 6.181013, 15.057472], [3.987216, 8.034554, 13.785312], [1.987947, 0.894069, 13.092756], [1.992398, 7.127983, 12.163581], [3.988578, 0.020591, 11.201239], [7.982009, 6.258534, 10.353094], [2.006605, 8.014729, 9.483029], [3.991016, 0.904959, 8.524972], [3.992162, 7.09152, 7.513133], [1.991843, 0.041339, 6.90418], [3.995576, 1.889643, 5.621852], [5.965442, 3.513887, 16.335499], [5.967843, 0.844581, 17.013054], [3.965847, 2.611618, 17.951048], [3.967352, -0.033565, 18.894394], [5.961625, 1.730681, 19.737115], [3.966006, 3.525961, 20.651374], [3.996944, 6.282941, 0.914637], [5.978493, 8.050847, 1.770068], [5.995929, 5.398339, 2.677338], [3.995824, 7.10911, 3.745628], [3.998133, 4.403534, 4.302544], [3.975245, 1.722028, 15.064227], [5.987771, 3.561966, 13.797839], [3.987039, 5.357266, 13.097149], [3.988316, 2.657516, 12.17619], [5.98409, 4.487253, 11.223056], [1.993429, 1.783979, 10.35761], [3.990379, 3.537571, 9.52689], [5.993944, 5.369061, 8.58038], [6.006177, 2.683062, 7.617992], [3.991534, 4.38145, 6.950335], [6.076272, 6.408569, 5.615303], [7.96281, 7.977657, 16.327709], [7.96181, 5.31272, 17.021159], [5.963293, 7.083309, 17.951914], [5.961433, 4.435468, 18.898974], [7.957497, 6.198702, 19.744948], [5.959688, -0.940238, 20.660736], [5.993168, 1.815551, 0.906043], [7.988901, 3.58999, 1.7761], [7.990114, 0.920728, 2.702013], [6.010873, 2.708312, 3.63859], [5.991629, 0.059315, 4.344599], [5.974919, 6.183833, 15.06086], [7.978368, 8.021867, 13.789781], [5.984229, 0.895333, 13.096034], [5.982589, 7.130319, 12.160454], [7.980642, 0.017788, 11.211645], [3.988645, 6.248522, 10.346503], [5.971516, 8.014817, 9.482632], [7.982466, 0.892723, 8.549405], [7.982918, 7.154979, 7.639539], [5.991045, 0.04119, 6.902763], [7.987762, 1.864994, 5.620676], [1.972336, 3.514428, 16.333943], [1.970281, 0.84308, 17.022496], [7.96187, 2.615234, 17.955969], [7.958214, -0.033439, 18.898116], [1.969663, 1.729745, 19.758248], [7.95695, 3.526477, 20.652044], [7.99114, 6.287545, 0.910456], [2.015276, 8.050299, 1.77138], [1.999646, 5.397233, 2.675566], [7.991233, 7.184038, 3.605746], [7.990622, 4.528413, 4.350993], [7.97159, 1.713367, 15.062763], [1.986121, 3.560564, 13.796534], [7.977525, 5.356149, 13.092885], [7.980145, 2.661197, 12.150826], [1.99226, 4.486266, 11.220643], [5.984983, 1.784251, 10.358507], [7.981539, 3.554363, 9.482517], [1.985962, 5.370905, 8.577383], [1.975943, 2.682838, 7.619191], [7.98346, 4.496867, 6.89445], [1.912625, 6.409093, 5.617836], [3.994324, 5.987171, 5.638609]]}}, {"cell": "Σ5(210) tilt boundary with one C", "site": "interstitial, 6 neighbours at 2.05–2.32 Å and the next at 3.41", "energy_from_the_grain_eV": -0.444, "k_mesh": [6, 6, 3], "energy_eV": -47800.79521100807, "stress_GPa": [[1.1055, -0.0041, -0.0229], [-0.0041, 0.6262, -0.0785], [-0.0229, -0.0785, -0.5438]], "total_site_moment_bohr_magnetons": 0.0, "start_made_by": "relaxation in the learned potential PET-OMat", "start_angstrom": {"symbols": ["Al", "Al", "Al", "Al", "Al", "Al", "Al", "Al", "Al", "Al", "Al", "Al", "Al", "Al", "Al", "Al", "Al", "Al", "Al", "Al", "Al", "Al", "Al", "Al", "Al", "Al", "Al", "Al", "Al", "Al", "Al", "Al", "Al", "Al", "Al", "Al", "Al", "Al", "Al", "Al", "Al", "Al", "Al", "Al", "Al", "Al", "Al", "Al", "Al", "Al", "Al", "Al", "Al", "Al", "Al", "Al", "Al", "Al", "Al", "Al", "Al", "Al", "Al", "Al", "Al", "Al", "Al", "Al", "Al", "Al", "Al", "Al", "Al", "Al", "Al", "Al", "Al", "Al", "Al", "Al", "Al", "Al", "Al", "Al", "Al", "Al", "Al", "Al", "C"], "cell": [[7.9864, 0.0, 0.0], [0.0, 8.929067, 0.0], [1.963323, -0.967316, 20.647925]], "positions": [[3.966637, 7.976317, 16.328272], [3.968358, 5.306268, 17.024875], [1.968844, 7.070171, 17.950145], [1.971163, 4.421537, 18.901623], [3.966243, 6.190032, 19.755649], [9.959299, -0.947809, 20.651013], [2.0022, 1.832707, 0.916168], [3.997859, 3.588854, 1.762274], [3.997936, 0.943611, 2.700935], [1.998907, 2.758456, 3.664904], [1.997122, 0.152949, 4.394284], [1.979489, 6.176587, 15.063257], [3.986846, 8.012252, 13.788344], [1.987934, 0.875801, 13.092643], [1.990452, 7.108569, 12.158495], [3.990486, 0.005528, 11.207227], [7.977653, 6.242603, 10.34403], [1.995018, 8.007121, 9.492446], [3.997458, 0.916476, 8.543701], [3.98496, 7.14809, 7.57719], [1.997007, 0.012299, 6.931563], [3.995511, 1.829136, 5.61905], [5.9596, 3.513071, 16.325694], [5.962235, 0.84305, 17.011016], [3.966701, 2.60775, 17.957509], [3.966815, -0.045598, 18.899017], [5.962738, 1.722207, 19.743067], [3.965495, 3.523286, 20.649912], [3.975511, 6.281674, 0.910305], [5.995056, 8.054146, 1.734732], [5.991981, 5.37918, 2.648164], [4.050143, 7.137978, 3.647716], [4.093732, 4.428805, 4.358659], [3.972686, 1.712071, 15.058652], [5.981558, 3.550131, 13.785364], [3.985007, 5.341743, 13.092496], [3.986361, 2.645616, 12.151173], [5.98571, 4.473851, 11.204023], [1.993232, 1.779575, 10.345785], [3.995037, 3.54939, 9.479894], [5.98917, 5.384631, 8.518974], [5.990693, 2.687919, 7.595156], [3.976226, 4.479792, 6.89984], [5.990887, 6.316801, 5.616806], [7.960448, 7.974271, 16.328023], [7.960854, 5.302204, 17.01555], [5.963318, 7.070361, 17.950501], [5.961614, 4.421181, 18.901452], [7.959035, 6.187369, 19.748699], [5.958726, -0.948182, 20.65108], [5.995151, 1.808571, 0.902867], [7.991067, 3.588455, 1.761685], [7.987576, 0.944447, 2.701812], [5.990376, 2.645317, 3.626042], [5.989857, 0.000261, 4.351039], [5.96728, 6.17803, 15.062854], [7.976174, 8.013967, 13.788426], [5.981434, 0.878526, 13.095047], [5.984103, 7.111595, 12.151231], [7.979915, 0.006049, 11.206749], [3.99576, 6.242744, 10.343728], [5.987805, 8.011641, 9.473989], [7.980123, 0.916788, 8.543243], [7.994303, 7.148649, 7.577978], [5.989184, 0.02295, 6.899924], [7.989221, 1.826166, 5.618632], [1.973921, 3.512373, 16.329229], [1.973747, 0.842459, 17.012353], [7.958966, 2.606247, 17.947569], [7.959895, -0.045502, 18.892974], [1.969078, 1.722745, 19.743001], [7.958441, 3.51461, 20.646467], [8.014143, 6.281209, 0.909551], [2.000291, 8.064174, 1.833083], [1.997712, 5.378566, 2.755921], [7.93245, 7.1357, 3.651815], [7.885095, 4.426859, 4.358165], [7.966634, 1.712705, 15.06229], [1.988114, 3.544912, 13.791589], [7.97768, 5.34285, 13.095724], [7.981313, 2.645998, 12.151162], [1.991529, 4.470328, 11.21923], [5.986055, 1.779346, 10.349923], [7.981091, 3.549297, 9.479551], [1.996353, 5.362445, 8.577913], [1.996775, 2.676315, 7.594969], [8.00561, 4.482327, 6.89924], [1.998509, 6.210314, 5.726118], [1.999637, 7.109139, 3.863731]]}, "relaxed_by_dft_angstrom": {"symbols": ["Al", "Al", "Al", "Al", "Al", "Al", "Al", "Al", "Al", "Al", "Al", "Al", "Al", "Al", "Al", "Al", "Al", "Al", "Al", "Al", "Al", "Al", "Al", "Al", "Al", "Al", "Al", "Al", "Al", "Al", "Al", "Al", "Al", "Al", "Al", "Al", "Al", "Al", "Al", "Al", "Al", "Al", "Al", "Al", "Al", "Al", "Al", "Al", "Al", "Al", "Al", "Al", "Al", "Al", "Al", "Al", "Al", "Al", "Al", "Al", "Al", "Al", "Al", "Al", "Al", "Al", "Al", "Al", "Al", "Al", "Al", "Al", "Al", "Al", "Al", "Al", "Al", "Al", "Al", "Al", "Al", "Al", "Al", "Al", "Al", "Al", "Al", "Al", "C"], "cell": [[7.9864, 0.0, 0.0], [0.0, 8.929067, 0.0], [1.963323, -0.967316, 20.647925]], "positions": [[3.968984, 7.972919, 16.324132], [3.968497, 5.306212, 17.024367], [1.966474, 7.073988, 17.950888], [1.966759, 4.429708, 18.894853], [3.965195, 6.201632, 19.747328], [9.966124, -0.94179, 20.648811], [1.999773, 1.82363, 0.912887], [3.992661, 3.574206, 1.756073], [3.991356, 0.930934, 2.696383], [2.000288, 2.758828, 3.669624], [2.000562, 0.130721, 4.38076], [1.981223, 6.16792, 15.055822], [3.987485, 8.008359, 13.786537], [1.986845, 0.877219, 13.088526], [1.989489, 7.113595, 12.157991], [3.98923, 0.011953, 11.211098], [7.976602, 6.244371, 10.350928], [1.993593, 8.011149, 9.499776], [3.993846, 0.916144, 8.548213], [3.99122, 7.153703, 7.612273], [1.995429, 0.023938, 6.933236], [3.998379, 1.825876, 5.623278], [5.964457, 3.512751, 16.317756], [5.962469, 0.842818, 17.010106], [3.96725, 2.613486, 17.948972], [3.965791, -0.038364, 18.895927], [5.96329, 1.732742, 19.737836], [3.965768, 3.520208, 20.649308], [3.982212, 6.285358, 0.897612], [5.994078, 8.049754, 1.742515], [5.994879, 5.369393, 2.658797], [4.050364, 7.131865, 3.617917], [4.104276, 4.410953, 4.35467], [3.978016, 1.705219, 15.0548], [5.982879, 3.547011, 13.778898], [3.984896, 5.344412, 13.092076], [3.986252, 2.647861, 12.153724], [5.984894, 4.480462, 11.196766], [1.991728, 1.783878, 10.349223], [3.988964, 3.550892, 9.48449], [5.98615, 5.384525, 8.510431], [5.986981, 2.692212, 7.615615], [3.970823, 4.489013, 6.898708], [5.991555, 6.351763, 5.618711], [7.961006, 7.973853, 16.327661], [7.963044, 5.301417, 17.005717], [5.96759, 7.07369, 17.949692], [5.965826, 4.430631, 18.892424], [7.958762, 6.197208, 19.749235], [5.948862, -0.942161, 20.649385], [5.994119, 1.799279, 0.896337], [7.993949, 3.574232, 1.756137], [7.996212, 0.930424, 2.694909], [5.993329, 2.650035, 3.595663], [5.993194, 0.018333, 4.349895], [5.97231, 6.169519, 15.058359], [7.978211, 8.009531, 13.788999], [5.983376, 0.875902, 13.092821], [5.98524, 7.112051, 12.154789], [7.980014, 0.012682, 11.209586], [3.993745, 6.244974, 10.350434], [5.984689, 8.015468, 9.487399], [7.979778, 0.916354, 8.546752], [7.984647, 7.15392, 7.610575], [5.986846, 0.0323, 6.899626], [7.985643, 1.825724, 5.622946], [1.973615, 3.509512, 16.319516], [1.975358, 0.840422, 17.008568], [7.960334, 2.612451, 17.946479], [7.959812, -0.038655, 18.892393], [1.966912, 1.733147, 19.737959], [7.957268, 3.525029, 20.655097], [8.006072, 6.285401, 0.898379], [1.999929, 8.035496, 1.820744], [2.000926, 5.360755, 2.735213], [7.93688, 7.131151, 3.620684], [7.88352, 4.410664, 4.354731], [7.968442, 1.705928, 15.057676], [1.988811, 3.543074, 13.78393], [7.978476, 5.344505, 13.093616], [7.981572, 2.652319, 12.150365], [1.989788, 4.478547, 11.218018], [5.985257, 1.780063, 10.355545], [7.982764, 3.55006, 9.483752], [1.992552, 5.362521, 8.581295], [1.993944, 2.678752, 7.606539], [8.003049, 4.488168, 6.898363], [1.995849, 6.223546, 5.798726], [2.000808, 7.05975, 3.928592]]}}, {"cell": "Σ5(210) tilt boundary with one C", "site": "in place of one Al, 1.7 Å from site 2, 5 neighbours at 1.99–2.07 Å and the next at 3.33", "energy_from_the_grain_eV": -0.362, "k_mesh": [6, 6, 3], "energy_eV": -47260.2890822516, "stress_GPa": [[1.0752, -0.126, -0.204], [-0.126, 1.1653, -0.0423], [-0.204, -0.0423, 0.5074]], "total_site_moment_bohr_magnetons": 0.0, "start_made_by": "relaxation in the learned potential PET-OMat", "start_angstrom": {"symbols": ["Al", "Al", "Al", "Al", "Al", "Al", "Al", "Al", "Al", "Al", "Al", "Al", "Al", "Al", "Al", "Al", "Al", "Al", "Al", "Al", "Al", "Al", "Al", "Al", "Al", "Al", "Al", "Al", "Al", "Al", "Al", "Al", "Al", "Al", "Al", "Al", "Al", "Al", "Al", "Al", "Al", "Al", "Al", "C", "Al", "Al", "Al", "Al", "Al", "Al", "Al", "Al", "Al", "Al", "Al", "Al", "Al", "Al", "Al", "Al", "Al", "Al", "Al", "Al", "Al", "Al", "Al", "Al", "Al", "Al", "Al", "Al", "Al", "Al", "Al", "Al", "Al", "Al", "Al", "Al", "Al", "Al", "Al", "Al", "Al", "Al", "Al", "Al"], "cell": [[7.9864, 0.0, 0.0], [0.0, 8.929067, 0.0], [1.963323, -0.967316, 20.647925]], "positions": [[3.890015, 7.997407, 16.321635], [3.89249, 5.331208, 17.034971], [1.892714, 7.0955, 17.97066], [1.895978, 4.447564, 18.922621], [3.885385, 6.219646, 19.805751], [9.875729, -0.925136, 20.705081], [1.906886, 1.835164, 0.980041], [3.909898, 3.622856, 1.777184], [3.825815, 0.933454, 2.803706], [1.923569, 2.685826, 3.739266], [3.806339, -1.724268, 3.685888], [1.918153, 6.185223, 15.047723], [3.934813, 8.01613, 13.761153], [1.944672, 0.882182, 13.03451], [1.961773, 7.129143, 12.069035], [3.946636, -0.003233, 11.139284], [7.961444, 6.242494, 10.280719], [1.916973, 8.010426, 9.302316], [3.857828, 0.88881, 8.457511], [3.908546, 7.140788, 7.580996], [2.087722, 0.01397, 6.299151], [4.05601, 1.84105, 5.56374], [5.885084, 3.529555, 16.310112], [5.888857, 0.863, 17.027576], [3.885209, 2.627985, 17.963986], [3.882002, -0.024605, 18.924001], [5.877298, 1.735833, 19.774785], [3.883826, 3.532861, 20.672906], [3.901531, 6.305611, 0.927642], [5.923921, 8.065043, 1.7888], [5.899718, 5.482107, 2.734647], [5.836838, 6.020724, 5.573067], [3.91555, 4.458082, 4.325751], [3.912003, 1.713505, 15.040666], [5.949033, 3.548041, 13.755906], [3.939734, 5.347163, 13.070822], [3.951282, 2.641302, 12.117078], [5.949789, 4.471469, 11.161995], [1.947629, 1.770439, 10.273132], [3.95442, 3.549148, 9.449099], [5.988399, 5.430114, 8.478713], [5.987944, 2.676302, 7.582329], [4.002299, 4.408313, 6.891916], [6.762359, 7.744946, 5.64139], [7.881899, 7.992647, 16.319355], [7.885898, 5.325257, 17.021257], [5.879118, 7.097706, 17.975935], [5.878704, 4.441742, 18.898086], [7.874744, 6.205759, 19.756529], [5.864556, -0.926777, 20.710086], [5.899086, 1.819662, 0.969397], [7.906009, 3.624659, 1.794778], [7.947512, 0.953201, 2.795256], [5.943908, 2.715538, 3.640727], [5.883325, 0.029996, 4.301885], [5.911491, 6.187886, 15.044005], [7.954134, 8.017075, 13.759273], [5.94141, 0.871843, 13.045925], [5.947287, 7.111951, 12.122205], [7.945695, 0.005327, 11.135792], [3.961247, 6.245502, 10.301219], [5.98452, 8.013465, 9.406673], [8.029639, 0.889828, 8.403805], [7.953314, 7.248973, 7.237328], [5.894346, 0.095089, 6.913697], [7.958167, 1.945438, 5.561541], [1.892641, 3.531226, 16.323276], [1.894281, 0.862799, 17.030521], [7.878981, 2.628242, 17.968319], [7.8777, -0.029429, 18.923105], [1.884923, 1.734786, 19.778728], [7.874722, 3.533874, 20.669224], [7.911213, 6.308921, 0.967549], [1.864541, 8.092745, 1.936518], [1.894432, 5.449949, 2.755905], [8.334941, 7.632606, 4.373261], [7.904783, 4.600244, 4.321247], [7.90846, 1.713332, 15.042512], [1.941017, 3.54766, 13.767737], [7.945317, 5.354136, 13.043568], [7.939688, 2.640167, 12.09959], [1.96484, 4.466618, 11.17925], [5.94787, 1.75573, 10.271514], [7.955752, 3.543456, 9.4327], [1.953698, 5.354182, 8.500427], [1.971139, 2.645744, 7.4582], [7.952576, 4.464488, 6.873373], [2.117019, 6.068925, 5.706914]]}, "relaxed_by_dft_angstrom": {"symbols": ["Al", "Al", "Al", "Al", "Al", "Al", "Al", "Al", "Al", "Al", "Al", "Al", "Al", "Al", "Al", "Al", "Al", "Al", "Al", "Al", "Al", "Al", "Al", "Al", "Al", "Al", "Al", "Al", "Al", "Al", "Al", "Al", "Al", "Al", "Al", "Al", "Al", "Al", "Al", "Al", "Al", "Al", "Al", "C", "Al", "Al", "Al", "Al", "Al", "Al", "Al", "Al", "Al", "Al", "Al", "Al", "Al", "Al", "Al", "Al", "Al", "Al", "Al", "Al", "Al", "Al", "Al", "Al", "Al", "Al", "Al", "Al", "Al", "Al", "Al", "Al", "Al", "Al", "Al", "Al", "Al", "Al", "Al", "Al", "Al", "Al", "Al", "Al"], "cell": [[7.9864, 0.0, 0.0], [0.0, 8.929067, 0.0], [1.963323, -0.967316, 20.647925]], "positions": [[3.885377, 7.996741, 16.309584], [3.883711, 5.332616, 17.024333], [1.884351, 7.095956, 17.957875], [1.887272, 4.454814, 18.91242], [3.878744, 6.222874, 19.790207], [9.864571, -0.927603, 20.681986], [1.910361, 1.820414, 0.948133], [3.90002, 3.604479, 1.770431], [3.851772, 0.919205, 2.773167], [1.937063, 2.675576, 3.683238], [3.798315, -1.723326, 3.684829], [1.916028, 6.181198, 15.034662], [3.928871, 8.013043, 13.754962], [1.940612, 0.880622, 13.033958], [1.955185, 7.129444, 12.080235], [3.941193, -0.00024, 11.142532], [7.957908, 6.249968, 10.285021], [1.933748, 8.015987, 9.326019], [3.90836, 0.899298, 8.484565], [3.929223, 7.124091, 7.59659], [2.102151, 0.033633, 6.50748], [4.039324, 1.832009, 5.574591], [5.878889, 3.533026, 16.304469], [5.884162, 0.864167, 17.014692], [3.880113, 2.635016, 17.958421], [3.877253, -0.023617, 18.907313], [5.86801, 1.740585, 19.75967], [3.875974, 3.532022, 20.674981], [3.881554, 6.296381, 0.93658], [5.907971, 8.050305, 1.761144], [5.895635, 5.451597, 2.713464], [5.863164, 6.034691, 5.55115], [3.928342, 4.45876, 4.32042], [3.90783, 1.711858, 15.029672], [5.941039, 3.55721, 13.753331], [3.930852, 5.351955, 13.060885], [3.942633, 2.647238, 12.120223], [5.94431, 4.479402, 11.165679], [1.956848, 1.770729, 10.294891], [3.951335, 3.547354, 9.451941], [5.975505, 5.394944, 8.492272], [5.986305, 2.656202, 7.588539], [4.008071, 4.4067, 6.88159], [6.844167, 7.762086, 5.64744], [7.875487, 7.992241, 16.311449], [7.877617, 5.326953, 17.015823], [5.872169, 7.100635, 17.963871], [5.869309, 4.448789, 18.894351], [7.861284, 6.207333, 19.746184], [5.854635, -0.934516, 20.696544], [5.887346, 1.821891, 0.934786], [7.896773, 3.598933, 1.777793], [7.922279, 0.942108, 2.729404], [5.937696, 2.676165, 3.636592], [5.914453, -0.02044, 4.291759], [5.90808, 6.188151, 15.036663], [7.939348, 8.018657, 13.753793], [5.931004, 0.87766, 13.040185], [5.939589, 7.119408, 12.113553], [7.946663, 0.011861, 11.143614], [3.952139, 6.24767, 10.299954], [5.976052, 8.012965, 9.412881], [8.010209, 0.89556, 8.445991], [7.949098, 7.210594, 7.311797], [5.910522, 0.082944, 6.897068], [8.007683, 1.949446, 5.559548], [1.889331, 3.530321, 16.314575], [1.889925, 0.862141, 17.019737], [7.871525, 2.634001, 17.955966], [7.865094, -0.02439, 18.90772], [1.877466, 1.742454, 19.758762], [7.862267, 3.534968, 20.660711], [7.902725, 6.297094, 0.941811], [1.859213, 8.077609, 1.920311], [1.868707, 5.441436, 2.765418], [8.538657, 7.900186, 4.512218], [7.886818, 4.548037, 4.316625], [7.905343, 1.712137, 15.031644], [1.933106, 3.548751, 13.762992], [7.934061, 5.362252, 13.035904], [7.934679, 2.649396, 12.115691], [1.959282, 4.471243, 11.175725], [5.948559, 1.766366, 10.293954], [7.952363, 3.536852, 9.447742], [1.949451, 5.358624, 8.498939], [1.980194, 2.66119, 7.53095], [7.941587, 4.453549, 6.877472], [2.106742, 6.046669, 5.7034]]}}, {"cell": "clean Σ9(221) tilt boundary", "dft_version": "0.2.0", "k_mesh": [6, 6, 2], "energy_eV": -51873.95274300951, "stress_GPa": [[0.6653, -0.0, -0.0], [-0.0, 0.4298, -0.0756], [-0.0, -0.0756, -0.1205]], "total_site_moment_bohr_magnetons": 0.0, "start_made_by": "relaxation in the learned potential PET-OMat", "start_angstrom": {"symbols": ["Al", "Al", "Al", "Al", "Al", "Al", "Al", "Al", "Al", "Al", "Al", "Al", "Al", "Al", "Al", "Al", "Al", "Al", "Al", "Al", "Al", "Al", "Al", "Al", "Al", "Al", "Al", "Al", "Al", "Al", "Al", "Al", "Al", "Al", "Al", "Al", "Al", "Al", "Al", "Al", "Al", "Al", "Al", "Al", "Al", "Al", "Al", "Al", "Al", "Al", "Al", "Al", "Al", "Al", "Al", "Al", "Al", "Al", "Al", "Al", "Al", "Al", "Al", "Al", "Al", "Al", "Al", "Al", "Al", "Al", "Al", "Al", "Al", "Al", "Al", "Al", "Al", "Al", "Al", "Al", "Al", "Al", "Al", "Al", "Al", "Al", "Al", "Al", "Al", "Al", "Al", "Al", "Al", "Al", "Al", "Al"], "cell": [[8.470856, 0.0, 0.0], [0.0, 8.470856, 0.0], [-0.0, -1.976533, 22.169873]], "positions": [[0.696981, 6.234235, 17.330133], [2.10879, 0.186205, 16.924385], [0.696981, 1.96728, 18.621892], [2.10879, 4.391044, 18.980704], [0.696981, -1.683618, 19.920353], [2.10879, 0.587889, 20.543976], [0.696981, 2.988031, 21.191383], [2.10879, 5.304702, 21.759375], [0.696981, 1.185464, 0.437215], [2.10879, 3.502134, 1.005208], [0.696981, 5.902277, 1.652615], [2.10879, 8.173784, 2.276238], [0.696981, 2.099122, 3.215887], [2.10879, 4.522885, 3.574698], [0.696981, 6.30396, 5.272205], [2.10879, 0.255931, 4.866457], [0.696981, 2.575184, 16.034259], [2.10879, 4.859469, 15.412936], [0.696981, -1.197228, 14.764753], [2.10879, 1.113983, 14.130154], [0.696981, 3.473735, 13.374828], [2.10879, 5.840253, 12.779496], [0.696981, -0.286709, 12.099228], [2.10879, 2.048191, 11.437266], [0.696981, 4.441974, 10.759324], [2.10879, 6.776875, 10.097363], [0.696981, 0.649913, 9.417095], [2.10879, 3.016431, 8.821762], [0.696981, 5.376183, 8.066436], [2.10879, 7.687393, 7.431838], [0.696981, 1.630697, 6.783655], [2.10879, 3.914982, 6.162332], [3.5206, 6.234235, 17.330133], [4.932409, 0.186205, 16.924385], [3.5206, 1.96728, 18.621892], [4.932409, 4.391044, 18.980704], [3.5206, -1.683618, 19.920353], [4.932409, 0.587889, 20.543976], [3.5206, 2.988031, 21.191383], [4.932409, 5.304702, 21.759375], [3.5206, 1.185464, 0.437215], [4.932409, 3.502134, 1.005208], [3.5206, 5.902277, 1.652615], [4.932409, 8.173784, 2.276238], [3.5206, 2.099122, 3.215887], [4.932409, 4.522885, 3.574698], [3.5206, 6.30396, 5.272205], [4.932409, 0.255931, 4.866457], [3.5206, 2.575184, 16.034259], [4.932409, 4.859469, 15.412936], [3.5206, -1.197228, 14.764753], [4.932409, 1.113983, 14.130154], [3.5206, 3.473735, 13.374828], [4.932409, 5.840253, 12.779496], [3.5206, -0.286709, 12.099228], [4.932409, 2.048191, 11.437266], [3.5206, 4.441974, 10.759324], [4.932409, 6.776875, 10.097363], [3.5206, 0.649913, 9.417095], [4.932409, 3.016431, 8.821762], [3.5206, 5.376183, 8.066436], [4.932409, 7.687393, 7.431838], [3.5206, 1.630697, 6.783655], [4.932409, 3.914982, 6.162332], [6.344218, 6.234235, 17.330133], [7.756028, 0.186205, 16.924385], [6.344218, 1.96728, 18.621892], [7.756028, 4.391044, 18.980704], [6.344218, -1.683618, 19.920353], [7.756028, 0.587889, 20.543976], [6.344218, 2.988031, 21.191383], [7.756028, 5.304702, 21.759375], [6.344218, 1.185464, 0.437215], [7.756028, 3.502134, 1.005208], [6.344218, 5.902277, 1.652615], [7.756028, 8.173784, 2.276238], [6.344218, 2.099122, 3.215887], [7.756028, 4.522885, 3.574698], [6.344218, 6.30396, 5.272205], [7.756028, 0.255931, 4.866457], [6.344218, 2.575184, 16.034259], [7.756028, 4.859469, 15.412936], [6.344218, -1.197228, 14.764753], [7.756028, 1.113983, 14.130154], [6.344218, 3.473735, 13.374828], [7.756028, 5.840253, 12.779496], [6.344218, -0.286709, 12.099228], [7.756028, 2.048191, 11.437266], [6.344218, 4.441974, 10.759324], [7.756028, 6.776875, 10.097363], [6.344218, 0.649913, 9.417095], [7.756028, 3.016431, 8.821762], [6.344218, 5.376183, 8.066436], [7.756028, 7.687393, 7.431838], [6.344218, 1.630697, 6.783655], [7.756028, 3.914982, 6.162332]]}, "relaxed_by_dft_angstrom": {"symbols": ["Al", "Al", "Al", "Al", "Al", "Al", "Al", "Al", "Al", "Al", "Al", "Al", "Al", "Al", "Al", "Al", "Al", "Al", "Al", "Al", "Al", "Al", "Al", "Al", "Al", "Al", "Al", "Al", "Al", "Al", "Al", "Al", "Al", "Al", "Al", "Al", "Al", "Al", "Al", "Al", "Al", "Al", "Al", "Al", "Al", "Al", "Al", "Al", "Al", "Al", "Al", "Al", "Al", "Al", "Al", "Al", "Al", "Al", "Al", "Al", "Al", "Al", "Al", "Al", "Al", "Al", "Al", "Al", "Al", "Al", "Al", "Al", "Al", "Al", "Al", "Al", "Al", "Al", "Al", "Al", "Al", "Al", "Al", "Al", "Al", "Al", "Al", "Al", "Al", "Al", "Al", "Al", "Al", "Al", "Al", "Al"], "cell": [[8.470856, 0.0, 0.0], [0.0, 8.470856, 0.0], [0.0, -1.976533, 22.169873]], "positions": [[0.696981, 6.229001, 17.336479], [2.10879, 0.177222, 16.872557], [0.696981, 1.940327, 18.605692], [2.10879, 4.371226, 19.00581], [0.696981, -1.684727, 19.921226], [2.10879, 0.599334, 20.554629], [0.696981, 2.985345, 21.175423], [2.10879, 5.308832, 21.767718], [0.696981, 1.181334, 0.428872], [2.10879, 3.50482, 1.021167], [0.696981, 5.890831, 1.641961], [2.10879, 8.174893, 2.275364], [0.696981, 2.118939, 3.190781], [2.10879, 4.549839, 3.590899], [0.696981, 6.312944, 5.324033], [2.10879, 0.261165, 4.860111], [0.696981, 2.576846, 16.02574], [2.10879, 4.871409, 15.406802], [0.696981, -1.206397, 14.759712], [2.10879, 1.113511, 14.11714], [0.696981, 3.477314, 13.383515], [2.10879, 5.834682, 12.773413], [0.696981, -0.284554, 12.097152], [2.10879, 2.055143, 11.438552], [0.696981, 4.435023, 10.758039], [2.10879, 6.774719, 10.099438], [0.696981, 0.655483, 9.423177], [2.10879, 3.012851, 8.813076], [0.696981, 5.376655, 8.079451], [2.10879, 7.696562, 7.436878], [0.696981, 1.618757, 6.789789], [2.10879, 3.913319, 6.170851], [3.5206, 6.229001, 17.336479], [4.932409, 0.177222, 16.872557], [3.5206, 1.940327, 18.605692], [4.932409, 4.371226, 19.00581], [3.5206, -1.684727, 19.921226], [4.932409, 0.599334, 20.554629], [3.5206, 2.985345, 21.175423], [4.932409, 5.308832, 21.767718], [3.5206, 1.181334, 0.428872], [4.932409, 3.50482, 1.021167], [3.5206, 5.890831, 1.641961], [4.932409, 8.174893, 2.275364], [3.5206, 2.118939, 3.190781], [4.932409, 4.549839, 3.590899], [3.5206, 6.312944, 5.324033], [4.932409, 0.261165, 4.860111], [3.5206, 2.576846, 16.02574], [4.932409, 4.871409, 15.406802], [3.5206, -1.206397, 14.759712], [4.932409, 1.113511, 14.11714], [3.5206, 3.477314, 13.383515], [4.932409, 5.834682, 12.773413], [3.5206, -0.284554, 12.097152], [4.932409, 2.055143, 11.438552], [3.5206, 4.435023, 10.758039], [4.932409, 6.774719, 10.099438], [3.5206, 0.655483, 9.423177], [4.932409, 3.012851, 8.813076], [3.5206, 5.376655, 8.079451], [4.932409, 7.696562, 7.436878], [3.5206, 1.618757, 6.789789], [4.932409, 3.913319, 6.170851], [6.344218, 6.229001, 17.336479], [7.756028, 0.177222, 16.872557], [6.344218, 1.940327, 18.605692], [7.756028, 4.371226, 19.00581], [6.344218, -1.684727, 19.921226], [7.756028, 0.599334, 20.554629], [6.344218, 2.985345, 21.175423], [7.756028, 5.308832, 21.767718], [6.344218, 1.181334, 0.428872], [7.756028, 3.50482, 1.021167], [6.344218, 5.890831, 1.641961], [7.756028, 8.174893, 2.275364], [6.344218, 2.118939, 3.190781], [7.756028, 4.549839, 3.590899], [6.344218, 6.312944, 5.324033], [7.756028, 0.261165, 4.860111], [6.344218, 2.576846, 16.02574], [7.756028, 4.871409, 15.406802], [6.344218, -1.206397, 14.759712], [7.756028, 1.113511, 14.11714], [6.344218, 3.477314, 13.383515], [7.756028, 5.834682, 12.773413], [6.344218, -0.284554, 12.097152], [7.756028, 2.055143, 11.438552], [6.344218, 4.435023, 10.758039], [7.756028, 6.774719, 10.099438], [6.344218, 0.655483, 9.423177], [7.756028, 3.012851, 8.813076], [6.344218, 5.376655, 8.079451], [7.756028, 7.696562, 7.436878], [6.344218, 1.618757, 6.789789], [7.756028, 3.913319, 6.170851]]}}, {"cell": "Σ9(221) tilt boundary with one C", "site": "interstitial, with like sites only 2.81 Å apart, 5 neighbours at 2.01–2.11 Å and the next at 3.35", "energy_from_the_grain_eV": -0.584, "k_mesh": [6, 6, 2], "energy_eV": -52124.675370728655, "stress_GPa": [[0.3969, -0.0, -0.0], [-0.0, 0.1106, 0.2233], [-0.0, 0.2233, -0.8435]], "total_site_moment_bohr_magnetons": 0.0, "start_made_by": "relaxation in the learned potential PET-OMat", "start_angstrom": {"symbols": ["Al", "Al", "Al", "Al", "Al", "Al", "Al", "Al", "Al", "Al", "Al", "Al", "Al", "Al", "Al", "Al", "Al", "Al", "Al", "Al", "Al", "Al", "Al", "Al", "Al", "Al", "Al", "Al", "Al", "Al", "Al", "Al", "Al", "Al", "Al", "Al", "Al", "Al", "Al", "Al", "Al", "Al", "Al", "Al", "Al", "Al", "Al", "Al", "Al", "Al", "Al", "Al", "Al", "Al", "Al", "Al", "Al", "Al", "Al", "Al", "Al", "Al", "Al", "Al", "Al", "Al", "Al", "Al", "Al", "Al", "Al", "Al", "Al", "Al", "Al", "Al", "Al", "Al", "Al", "Al", "Al", "Al", "Al", "Al", "Al", "Al", "Al", "Al", "Al", "Al", "Al", "Al", "Al", "Al", "Al", "Al", "C"], "cell": [[8.470856, 0.0, 0.0], [0.0, 8.470856, 0.0], [0.0, -1.976533, 22.169873]], "positions": [[0.771376, 6.319316, 17.325899], [2.148592, 0.281891, 16.747798], [0.659425, 1.685931, 18.627761], [1.847867, 4.244621, 19.158885], [0.677214, -1.747582, 19.938502], [2.10346, 0.510818, 20.640363], [0.684392, 2.873341, 21.20508], [2.116045, 5.235177, 21.765862], [0.700325, 1.067971, 0.479332], [2.103757, 3.4115, 1.075127], [0.704201, 5.811087, 1.643073], [2.106826, 8.08278, 2.328393], [0.694412, 2.082797, 3.194156], [2.10559, 4.510452, 3.615093], [0.698748, 6.3527, 5.290907], [2.110372, 0.3004, 4.877485], [0.71678, 2.661203, 16.039652], [2.052339, 5.012978, 15.253654], [0.697085, -1.116352, 14.711413], [2.128038, 1.236806, 14.109711], [0.684013, 3.552358, 13.371353], [2.114187, 5.929851, 12.709829], [0.702217, -0.183742, 12.088842], [2.110732, 2.137022, 11.421631], [0.698126, 4.512937, 10.74453], [2.111279, 6.861495, 10.081526], [0.697001, 0.727493, 9.412707], [2.108325, 3.080612, 8.812842], [0.696478, 5.447921, 8.081218], [2.108828, 7.752169, 7.426984], [0.697353, 1.680107, 6.790517], [2.109798, 3.980527, 6.195571], [3.521074, 5.713953, 17.421516], [4.893555, 0.281891, 16.747798], [3.521074, 1.778634, 18.683918], [5.194281, 4.244621, 19.158885], [3.521074, -1.700283, 19.875608], [4.938688, 0.510818, 20.640363], [3.521074, 2.86741, 21.292968], [4.926102, 5.235177, 21.765862], [3.521074, 1.068363, 0.461443], [4.93839, 3.4115, 1.075127], [3.521074, 5.825597, 1.677165], [4.935322, 8.08278, 2.328393], [3.521074, 2.079698, 3.17646], [4.936558, 4.510452, 3.615093], [3.521074, 6.349589, 5.283443], [4.931776, 0.3004, 4.877485], [3.521074, 2.919841, 16.248432], [4.989809, 5.012978, 15.253654], [3.521074, -1.120598, 14.792366], [4.91411, 1.236806, 14.109711], [3.521074, 3.547737, 13.388299], [4.927961, 5.929851, 12.709829], [3.521074, -0.194902, 12.100829], [4.931416, 2.137022, 11.421631], [3.521074, 4.5053, 10.746909], [4.930868, 6.861495, 10.081526], [3.521074, 0.728249, 9.408905], [4.933823, 3.080612, 8.812842], [3.521074, 5.446559, 8.078915], [4.93332, 7.752169, 7.426984], [3.521074, 1.680639, 6.790171], [4.932349, 3.980527, 6.195571], [6.270771, 6.319316, 17.325899], [7.756502, 0.177858, 16.734307], [6.382722, 1.685931, 18.627761], [7.756502, 4.051621, 18.133574], [6.364933, -1.747582, 19.938502], [7.756502, 0.525346, 20.686914], [6.357756, 2.873341, 21.20508], [7.756502, 5.208738, 21.767057], [6.341823, 1.067971, 0.479332], [7.756502, 3.409526, 1.109914], [6.337947, 5.811087, 1.643073], [7.756502, 8.061125, 2.315526], [6.347735, 2.082797, 3.194156], [7.756502, 4.532007, 3.623357], [6.3434, 6.3527, 5.290907], [7.756502, 0.299441, 4.8714], [6.325368, 2.661203, 16.039652], [7.756502, 4.98007, 15.387927], [6.345062, -1.116352, 14.711413], [7.756502, 1.223726, 14.111935], [6.358135, 3.552358, 13.371353], [7.756502, 5.926445, 12.738563], [6.33993, -0.183742, 12.088842], [7.756502, 2.13736, 11.424579], [6.344021, 4.512937, 10.74453], [7.756502, 6.858426, 10.090879], [6.345146, 0.727493, 9.412707], [7.756502, 3.0791, 8.811691], [6.34567, 5.447921, 8.081218], [7.756502, 7.75348, 7.425049], [6.344795, 1.680107, 6.790517], [7.756502, 3.979092, 6.196462], [3.521074, 3.747819, 18.153779]]}, "relaxed_by_dft_angstrom": {"symbols": ["Al", "Al", "Al", "Al", "Al", "Al", "Al", "Al", "Al", "Al", "Al", "Al", "Al", "Al", "Al", "Al", "Al", "Al", "Al", "Al", "Al", "Al", "Al", "Al", "Al", "Al", "Al", "Al", "Al", "Al", "Al", "Al", "Al", "Al", "Al", "Al", "Al", "Al", "Al", "Al", "Al", "Al", "Al", "Al", "Al", "Al", "Al", "Al", "Al", "Al", "Al", "Al", "Al", "Al", "Al", "Al", "Al", "Al", "Al", "Al", "Al", "Al", "Al", "Al", "Al", "Al", "Al", "Al", "Al", "Al", "Al", "Al", "Al", "Al", "Al", "Al", "Al", "Al", "Al", "Al", "Al", "Al", "Al", "Al", "Al", "Al", "Al", "Al", "Al", "Al", "Al", "Al", "Al", "Al", "Al", "Al", "C"], "cell": [[8.470856, 0.0, 0.0], [0.0, 8.470856, 0.0], [0.0, -1.976533, 22.169873]], "positions": [[0.752107, 6.341403, 17.308792], [2.143238, 0.282397, 16.805766], [0.656154, 1.727612, 18.644758], [1.864721, 4.260598, 19.108606], [0.674578, -1.768813, 19.937901], [2.096169, 0.487349, 20.613291], [0.686582, 2.87495, 21.20577], [2.117026, 5.225821, 21.759966], [0.701744, 1.079547, 0.476487], [2.101384, 3.40806, 1.056213], [0.706305, 5.81833, 1.651233], [2.107574, 8.092826, 2.321948], [0.693076, 2.068641, 3.202901], [2.104062, 4.499073, 3.607732], [0.699176, 6.348958, 5.31393], [2.112981, 0.289545, 4.879803], [0.697877, 2.642149, 16.040008], [2.029417, 4.989089, 15.275061], [0.695662, -1.103199, 14.709898], [2.133787, 1.232041, 14.124873], [0.68497, 3.55526, 13.36092], [2.117614, 5.936571, 12.736057], [0.707935, -0.187106, 12.087732], [2.113142, 2.13315, 11.429209], [0.702053, 4.512418, 10.749858], [2.11151, 6.860404, 10.089635], [0.697579, 0.728451, 9.414733], [2.107503, 3.084593, 8.81535], [0.696067, 5.448376, 8.084035], [2.10816, 7.756137, 7.43687], [0.696165, 1.67676, 6.788261], [2.109325, 3.974396, 6.19728], [3.521074, 5.746492, 17.389001], [4.89891, 0.282397, 16.805766], [3.521074, 1.831181, 18.692998], [5.177427, 4.260598, 19.108606], [3.521074, -1.714908, 19.869795], [4.945979, 0.487349, 20.613291], [3.521074, 2.852901, 21.316255], [4.925122, 5.225821, 21.759966], [3.521074, 1.071546, 0.454651], [4.940763, 3.40806, 1.056213], [3.521074, 5.834081, 1.69042], [4.934574, 8.092826, 2.321948], [3.521074, 2.061375, 3.180184], [4.938086, 4.499073, 3.607732], [3.521074, 6.34442, 5.296253], [4.929167, 0.289545, 4.879803], [3.521074, 2.874283, 16.200696], [5.01273, 4.989089, 15.275061], [3.521074, -1.140517, 14.807403], [4.90836, 1.232041, 14.124873], [3.521074, 3.558463, 13.388909], [4.924534, 5.936571, 12.736057], [3.521074, -0.19962, 12.106822], [4.929006, 2.13315, 11.429209], [3.521074, 4.511038, 10.75476], [4.930637, 6.860404, 10.089635], [3.521074, 0.729544, 9.420257], [4.934645, 3.084593, 8.81535], [3.521074, 5.450182, 8.079378], [4.933988, 7.756137, 7.43687], [3.521074, 1.674629, 6.791073], [4.932823, 3.974396, 6.19728], [6.290041, 6.341403, 17.308792], [7.756502, 0.211268, 16.765705], [6.385994, 1.727612, 18.644758], [7.756502, 4.070617, 18.072849], [6.36757, -1.768813, 19.937901], [7.756502, 0.511724, 20.669379], [6.355566, 2.87495, 21.20577], [7.756502, 5.204451, 21.780351], [6.340404, 1.079547, 0.476487], [7.756502, 3.426406, 1.08845], [6.335843, 5.81833, 1.651233], [7.756502, 8.076698, 2.30541], [6.349072, 2.068641, 3.202901], [7.756502, 4.524835, 3.619646], [6.342971, 6.348958, 5.31393], [7.756502, 0.292688, 4.870144], [6.34427, 2.642149, 16.040008], [7.756502, 4.973932, 15.37364], [6.346486, -1.103199, 14.709898], [7.756502, 1.217682, 14.099612], [6.357178, 3.55526, 13.36092], [7.756502, 5.934635, 12.737511], [6.334212, -0.187106, 12.087732], [7.756502, 2.131303, 11.423534], [6.340095, 4.512418, 10.749858], [7.756502, 6.854447, 10.094194], [6.344569, 0.728451, 9.414733], [7.756502, 3.0832, 8.814536], [6.34608, 5.448376, 8.084035], [7.756502, 7.755704, 7.4324], [6.345982, 1.67676, 6.788261], [7.756502, 3.980615, 6.200554], [3.521074, 3.753264, 18.085127]]}}, {"cell": "Σ9(221) tilt boundary with one C", "site": "interstitial, with like sites only 2.81 Å apart, 5 neighbours at 2.01–2.11 Å and the next at 3.35", "energy_from_the_grain_eV": -0.486, "k_mesh": [6, 6, 2], "energy_eV": -52124.58846959653, "stress_GPa": [[0.3565, -0.0, -0.0], [-0.0, 0.2562, -0.2784], [-0.0, -0.2784, -0.6559]], "total_site_moment_bohr_magnetons": 0.0, "start_made_by": "relaxation in the learned potential PET-OMat", "start_angstrom": {"symbols": ["Al", "Al", "Al", "Al", "Al", "Al", "Al", "Al", "Al", "Al", "Al", "Al", "Al", "Al", "Al", "Al", "Al", "Al", "Al", "Al", "Al", "Al", "Al", "Al", "Al", "Al", "Al", "Al", "Al", "Al", "Al", "Al", "Al", "Al", "Al", "Al", "Al", "Al", "Al", "Al", "Al", "Al", "Al", "Al", "Al", "Al", "Al", "Al", "Al", "Al", "Al", "Al", "Al", "Al", "Al", "Al", "Al", "Al", "Al", "Al", "Al", "Al", "Al", "Al", "Al", "Al", "Al", "Al", "Al", "Al", "Al", "Al", "Al", "Al", "Al", "Al", "Al", "Al", "Al", "Al", "Al", "Al", "Al", "Al", "Al", "Al", "Al", "Al", "Al", "Al", "Al", "Al", "Al", "Al", "Al", "Al", "C"], "cell": [[8.470856, 0.0, 0.0], [0.0, 8.470856, 0.0], [0.0, -1.976533, 22.169873]], "positions": [[0.69722, 6.309965, 17.337977], [2.109265, 0.217962, 16.749399], [0.701504, 1.734105, 18.60442], [2.109265, 4.211409, 18.810086], [0.698754, -1.925723, 19.938565], [2.109265, 0.391297, 20.578636], [0.700112, 2.818463, 21.078677], [2.109265, 5.117003, 21.779317], [0.715717, 0.938377, 0.439711], [2.109265, 3.319009, 1.032175], [0.645423, 5.645495, 1.496345], [2.109265, 7.75362, 2.488058], [0.734845, 1.954339, 3.041239], [2.109265, 4.989223, 3.678839], [0.456609, 6.429167, 5.454871], [2.109265, 0.412887, 4.933692], [0.697716, 2.701534, 16.113879], [2.109265, 4.965147, 15.427802], [0.696396, -1.129423, 14.736657], [2.109265, 1.235362, 14.142923], [0.697411, 3.576605, 13.431851], [2.109265, 5.927355, 12.791752], [0.696659, -0.172174, 12.124924], [2.109265, 2.172756, 11.472035], [0.698716, 4.544371, 10.793233], [2.109265, 6.875792, 10.142278], [0.690386, 0.779269, 9.482159], [2.109265, 3.1439, 8.843791], [0.705305, 5.486668, 8.076173], [2.109265, 7.843067, 7.558132], [0.687643, 1.722225, 6.866446], [2.109265, 3.946194, 6.1397], [3.521309, 6.309965, 17.337977], [4.935783, 0.219969, 16.761131], [3.517025, 1.734105, 18.60442], [4.931388, 4.21068, 18.802778], [3.519775, -1.925723, 19.938565], [4.925921, 0.380157, 20.559217], [3.518417, 2.818463, 21.078677], [4.948932, 5.111435, 21.769339], [3.502812, 0.938377, 0.439711], [4.933285, 3.320198, 0.96195], [3.573106, 5.645495, 1.496345], [4.918234, 7.980356, 2.318324], [3.483684, 1.954339, 3.041239], [4.849992, 4.375104, 3.58587], [3.76192, 6.429167, 5.454871], [4.973556, 0.488611, 4.886812], [3.520813, 2.701534, 16.113879], [4.932267, 4.965578, 15.42627], [3.522133, -1.129423, 14.736657], [4.933185, 1.235096, 14.152004], [3.521118, 3.576605, 13.431851], [4.933638, 5.928832, 12.782482], [3.52187, -0.172174, 12.124924], [4.934043, 2.175191, 11.48224], [3.519813, 4.544371, 10.793233], [4.926554, 6.884577, 10.121452], [3.528143, 0.779269, 9.482159], [4.928684, 3.145211, 8.865384], [3.513224, 5.486668, 8.076173], [4.94728, 7.826529, 7.468577], [3.530886, 1.722225, 6.866446], [4.959032, 4.010475, 6.205411], [6.344693, 6.307442, 17.335466], [7.753602, 0.219969, 16.761131], [6.344693, 1.74877, 18.621283], [7.757997, 4.21068, 18.802778], [6.344693, -1.913724, 19.93818], [7.763464, 0.380157, 20.559217], [6.344693, 2.805432, 21.119669], [7.740453, 5.111435, 21.769339], [6.344693, 0.958811, 0.439514], [7.7561, 3.320198, 0.96195], [6.344693, 5.675972, 1.64491], [7.771151, 7.980356, 2.318324], [6.344693, 2.05392, 3.025639], [7.839393, 4.375104, 3.58587], [6.344693, 6.577314, 4.474113], [7.715829, 0.488611, 4.886812], [6.344693, 2.703465, 16.120646], [7.757118, 4.965578, 15.42627], [6.344693, -1.131711, 14.738233], [7.7562, 1.235096, 14.152004], [6.344693, 3.57622, 13.432632], [7.755747, 5.928832, 12.782482], [6.344693, -0.173852, 12.135742], [7.755342, 2.175191, 11.48224], [6.344693, 4.553948, 10.786696], [7.762831, 6.884577, 10.121452], [6.344693, 0.774844, 9.510847], [7.760701, 3.145211, 8.865384], [6.344693, 5.508623, 8.096481], [7.742105, 7.826529, 7.468577], [6.344693, 1.711465, 6.912942], [7.730353, 4.010475, 6.205411], [2.109265, 6.938138, 4.392904]]}, "relaxed_by_dft_angstrom": {"symbols": ["Al", "Al", "Al", "Al", "Al", "Al", "Al", "Al", "Al", "Al", "Al", "Al", "Al", "Al", "Al", "Al", "Al", "Al", "Al", "Al", "Al", "Al", "Al", "Al", "Al", "Al", "Al", "Al", "Al", "Al", "Al", "Al", "Al", "Al", "Al", "Al", "Al", "Al", "Al", "Al", "Al", "Al", "Al", "Al", "Al", "Al", "Al", "Al", "Al", "Al", "Al", "Al", "Al", "Al", "Al", "Al", "Al", "Al", "Al", "Al", "Al", "Al", "Al", "Al", "Al", "Al", "Al", "Al", "Al", "Al", "Al", "Al", "Al", "Al", "Al", "Al", "Al", "Al", "Al", "Al", "Al", "Al", "Al", "Al", "Al", "Al", "Al", "Al", "Al", "Al", "Al", "Al", "Al", "Al", "Al", "Al", "C"], "cell": [[8.470856, 0.0, 0.0], [0.0, 8.470856, 0.0], [0.0, -1.976533, 22.169873]], "positions": [[0.696075, 6.298704, 17.333903], [2.109265, 0.227008, 16.805309], [0.702485, 1.750481, 18.625826], [2.109265, 4.203652, 18.80291], [0.704455, -1.916521, 19.935035], [2.109265, 0.396108, 20.590027], [0.703619, 2.814196, 21.102116], [2.109265, 5.109084, 21.774349], [0.721827, 0.944306, 0.447804], [2.109265, 3.341, 1.047261], [0.62537, 5.668828, 1.512541], [2.109265, 7.780283, 2.452906], [0.729218, 1.931741, 3.078241], [2.109265, 4.938784, 3.643694], [0.476468, 6.426137, 5.396537], [2.109265, 0.381335, 4.944966], [0.700571, 2.698417, 16.131151], [2.109265, 4.959078, 15.425671], [0.695382, -1.118402, 14.753587], [2.109265, 1.234672, 14.156446], [0.699093, 3.57477, 13.434396], [2.109265, 5.930065, 12.799269], [0.698421, -0.169957, 12.127266], [2.109265, 2.16435, 11.472351], [0.701153, 4.541569, 10.795622], [2.109265, 6.875114, 10.148623], [0.687719, 0.782861, 9.465907], [2.109265, 3.140769, 8.846068], [0.704672, 5.492624, 8.082235], [2.109265, 7.84791, 7.565014], [0.681102, 1.743554, 6.846742], [2.109265, 3.968474, 6.147473], [3.522454, 6.298704, 17.333903], [4.932326, 0.22825, 16.809714], [3.516044, 1.750481, 18.625826], [4.92813, 4.21206, 18.807815], [3.514074, -1.916521, 19.935035], [4.922752, 0.375736, 20.545451], [3.51491, 2.814196, 21.102116], [4.949836, 5.110706, 21.751451], [3.496703, 0.944306, 0.447804], [4.933694, 3.313541, 0.941076], [3.593159, 5.668828, 1.512541], [4.937021, 7.994677, 2.315808], [3.489312, 1.931741, 3.078241], [4.87224, 4.33743, 3.562266], [3.742061, 6.426137, 5.396537], [4.978707, 0.471432, 4.900793], [3.517958, 2.698417, 16.131151], [4.932804, 4.955302, 15.426381], [3.523147, -1.118402, 14.753587], [4.931149, 1.232823, 14.164081], [3.519436, 3.57477, 13.434396], [4.934619, 5.932319, 12.791135], [3.520108, -0.169957, 12.127266], [4.934852, 2.172574, 11.483185], [3.517376, 4.541569, 10.795622], [4.926032, 6.887615, 10.129113], [3.530811, 0.782861, 9.465907], [4.92822, 3.145527, 8.86533], [3.513858, 5.492624, 8.082235], [4.943423, 7.821692, 7.463381], [3.537427, 1.743554, 6.846742], [4.962849, 4.037102, 6.206089], [6.344693, 6.305334, 17.326068], [7.757059, 0.22825, 16.809714], [6.344693, 1.76772, 18.631632], [7.761255, 4.21206, 18.807815], [6.344693, -1.909844, 19.921865], [7.766633, 0.375736, 20.545451], [6.344693, 2.802755, 21.120722], [7.739549, 5.110706, 21.751451], [6.344693, 0.962923, 0.411347], [7.755691, 3.313541, 0.941076], [6.344693, 5.684601, 1.63192], [7.752364, 7.994677, 2.315808], [6.344693, 2.001366, 3.026272], [7.817145, 4.33743, 3.562266], [6.344693, 6.583572, 4.395024], [7.710679, 0.471432, 4.900793], [6.344693, 2.694938, 16.125119], [7.756581, 4.955302, 15.426381], [6.344693, -1.126411, 14.754263], [7.758237, 1.232823, 14.164081], [6.344693, 3.574315, 13.427941], [7.754767, 5.932319, 12.791135], [6.344693, -0.177145, 12.137551], [7.754533, 2.172574, 11.483185], [6.344693, 4.554266, 10.786551], [7.763353, 6.887615, 10.129113], [6.344693, 0.768801, 9.495323], [7.761165, 3.145527, 8.86533], [6.344693, 5.514353, 8.108008], [7.745963, 7.821692, 7.463381], [6.344693, 1.728216, 6.900498], [7.726537, 4.037102, 6.206089], [2.109265, 6.927947, 4.340847]]}}, {"cell": "Σ9(221) tilt boundary with one C", "site": "interstitial, with like sites only 2.81 Å apart, 5 neighbours at 2.03–2.06 Å and the next at 2.88", "energy_from_the_grain_eV": -0.399, "k_mesh": [6, 6, 2], "energy_eV": -52124.51476005008, "stress_GPa": [[0.7717, -0.0, -0.0], [-0.0, 0.0636, 0.2028], [-0.0, 0.2028, -0.1453]], "total_site_moment_bohr_magnetons": 0.0, "start_made_by": "relaxation in the learned potential PET-OMat", "start_angstrom": {"symbols": ["Al", "Al", "Al", "Al", "Al", "Al", "Al", "Al", "Al", "Al", "Al", "Al", "Al", "Al", "Al", "Al", "Al", "Al", "Al", "Al", "Al", "Al", "Al", "Al", "Al", "Al", "Al", "Al", "Al", "Al", "Al", "Al", "Al", "Al", "Al", "Al", "Al", "Al", "Al", "Al", "Al", "Al", "Al", "Al", "Al", "Al", "Al", "Al", "Al", "Al", "Al", "Al", "Al", "Al", "Al", "Al", "Al", "Al", "Al", "Al", "Al", "Al", "Al", "Al", "Al", "Al", "Al", "Al", "Al", "Al", "Al", "Al", "Al", "Al", "Al", "Al", "Al", "Al", "Al", "Al", "Al", "Al", "Al", "Al", "Al", "Al", "Al", "Al", "Al", "Al", "Al", "Al", "Al", "Al", "Al", "Al", "C"], "cell": [[8.470856, 0.0, 0.0], [0.0, 8.470856, 0.0], [0.0, -1.976533, 22.169873]], "positions": [[0.687072, 6.465269, 17.347834], [2.120026, 0.307552, 16.675979], [0.781933, 1.68287, 18.637162], [2.118535, 4.198154, 18.482179], [0.69387, -2.117269, 19.975228], [2.125391, 0.240002, 20.563664], [0.721296, 2.728307, 21.24802], [2.108444, 4.978389, 21.874714], [0.71424, 0.832615, 0.476162], [2.109845, 3.198887, 0.990349], [0.688643, 5.556071, 1.751558], [2.115455, 7.813962, 2.434435], [0.703525, 1.853736, 3.035131], [2.117388, 4.206155, 3.637155], [0.697148, 6.399914, 4.923995], [2.110022, 0.376637, 4.927062], [0.68443, 2.81706, 16.195798], [2.106059, 5.071844, 15.460961], [0.696084, -1.029966, 14.714508], [2.104862, 1.351974, 14.138713], [0.698323, 3.672398, 13.461833], [2.107138, 6.015427, 12.780637], [0.695123, -0.059417, 12.119561], [2.109134, 2.268746, 11.462914], [0.697267, 4.627074, 10.797722], [2.110007, 6.992305, 10.152098], [0.697616, 0.854896, 9.42641], [2.10994, 3.208726, 8.846002], [0.697866, 5.602372, 8.155329], [2.107275, 7.861925, 7.435046], [0.69693, 1.842834, 6.804448], [2.103267, 4.209645, 6.256445], [3.521073, 6.46951, 17.346861], [4.922121, 0.307552, 16.675979], [3.521073, 1.725793, 18.657982], [4.923612, 4.198154, 18.482179], [3.521073, -2.136607, 19.966891], [4.916756, 0.240002, 20.563664], [3.521073, 2.708369, 21.160609], [4.933703, 4.978389, 21.874714], [3.521073, 0.823556, 0.466298], [4.932302, 3.198887, 0.990349], [3.521073, 5.546129, 1.706584], [4.926692, 7.813962, 2.434435], [3.521073, 1.854793, 3.03391], [4.924759, 4.206155, 3.637155], [3.521073, 6.398822, 5.019214], [4.932125, 0.376637, 4.927062], [3.521073, 2.791615, 16.148644], [4.936088, 5.071844, 15.460961], [3.521073, -1.044909, 14.701409], [4.937285, 1.351974, 14.138713], [3.521073, 3.677525, 13.461577], [4.935009, 6.015427, 12.780637], [3.521073, -0.058189, 12.116706], [4.933013, 2.268746, 11.462914], [3.521073, 4.628385, 10.79407], [4.932139, 6.992305, 10.152098], [3.521073, 0.854433, 9.424447], [4.932207, 3.208726, 8.846002], [3.521073, 5.602345, 8.143886], [4.934871, 7.861925, 7.435046], [3.521073, 1.841971, 6.800339], [4.93888, 4.209645, 6.256445], [6.355075, 6.465269, 17.347834], [7.756501, 0.335925, 16.72069], [6.260214, 1.68287, 18.637162], [7.756501, 4.142313, 18.71044], [6.348277, -2.117269, 19.975228], [7.756501, 0.276565, 20.573435], [6.320851, 2.728307, 21.24802], [7.756501, 5.058937, 21.959272], [6.327907, 0.832615, 0.476162], [7.756501, 3.182935, 1.026977], [6.353504, 5.556071, 1.751558], [7.756501, 7.828644, 2.461793], [6.338622, 1.853736, 3.035131], [7.756501, 4.182718, 3.640116], [6.344999, 6.399914, 4.923995], [7.756501, 0.388118, 4.934927], [6.357717, 2.81706, 16.195798], [7.756501, 5.083971, 15.431853], [6.346063, -1.029966, 14.714508], [7.756501, 1.357934, 14.160101], [6.343824, 3.672398, 13.461833], [7.756501, 6.020039, 12.780627], [6.347024, -0.059417, 12.119561], [7.756501, 2.266811, 11.464466], [6.34488, 4.627074, 10.797722], [7.756501, 6.993781, 10.152506], [6.344531, 0.854896, 9.42641], [7.756501, 3.208993, 8.848221], [6.344281, 5.602372, 8.155329], [7.756501, 7.85956, 7.436718], [6.345217, 1.842834, 6.804448], [7.756501, 4.222074, 6.256762], [7.756501, 2.366235, 19.864406]]}, "relaxed_by_dft_angstrom": {"symbols": ["Al", "Al", "Al", "Al", "Al", "Al", "Al", "Al", "Al", "Al", "Al", "Al", "Al", "Al", "Al", "Al", "Al", "Al", "Al", "Al", "Al", "Al", "Al", "Al", "Al", "Al", "Al", "Al", "Al", "Al", "Al", "Al", "Al", "Al", "Al", "Al", "Al", "Al", "Al", "Al", "Al", "Al", "Al", "Al", "Al", "Al", "Al", "Al", "Al", "Al", "Al", "Al", "Al", "Al", "Al", "Al", "Al", "Al", "Al", "Al", "Al", "Al", "Al", "Al", "Al", "Al", "Al", "Al", "Al", "Al", "Al", "Al", "Al", "Al", "Al", "Al", "Al", "Al", "Al", "Al", "Al", "Al", "Al", "Al", "Al", "Al", "Al", "Al", "Al", "Al", "Al", "Al", "Al", "Al", "Al", "Al", "C"], "cell": [[8.470856, 0.0, 0.0], [0.0, 8.470856, 0.0], [0.0, -1.976533, 22.169873]], "positions": [[0.699865, 6.573964, 17.373667], [2.113992, 0.412142, 16.759679], [0.697247, 1.767854, 18.709681], [2.137345, 4.250508, 18.263255], [0.722273, -2.249678, 20.002077], [2.100549, 0.186599, 20.497627], [0.681682, 2.645513, 21.25061], [2.108998, 4.899327, 21.923206], [0.716916, 0.774931, 0.476519], [2.111497, 3.137848, 0.984392], [0.690765, 5.501178, 1.770085], [2.114088, 7.773748, 2.452533], [0.699009, 1.772897, 3.043219], [2.109233, 4.107569, 3.637729], [0.697657, 6.38625, 4.863694], [2.109348, 0.36451, 4.942644], [0.694757, 2.835016, 16.183004], [2.110063, 5.124122, 15.467502], [0.697899, -0.98184, 14.744954], [2.105271, 1.37251, 14.145783], [0.696579, 3.706311, 13.473138], [2.106535, 6.054157, 12.798505], [0.693666, -0.047673, 12.128378], [2.108025, 2.280431, 11.469485], [0.696809, 4.642982, 10.80908], [2.108413, 6.9971, 10.154786], [0.697228, 0.855359, 9.434796], [2.110195, 3.216671, 8.850909], [0.697415, 5.594876, 8.158652], [2.106464, 7.851766, 7.439872], [0.696879, 1.847024, 6.81023], [2.107217, 4.220189, 6.254417], [3.521073, 6.581334, 17.363463], [4.928155, 0.412142, 16.759679], [3.521073, 1.822611, 18.702289], [4.904801, 4.250508, 18.263255], [3.521073, -2.226993, 19.984875], [4.941597, 0.186599, 20.497627], [3.521073, 2.638413, 21.231182], [4.933149, 4.899327, 21.923206], [3.521073, 0.780438, 0.439588], [4.93065, 3.137848, 0.984392], [3.521073, 5.501704, 1.767851], [4.928059, 7.773748, 2.452533], [3.521073, 1.776014, 3.038399], [4.932914, 4.107569, 3.637729], [3.521073, 6.386644, 4.916256], [4.932799, 0.36451, 4.942644], [3.521073, 2.81686, 16.13156], [4.932084, 5.124122, 15.467502], [3.521073, -0.985685, 14.739404], [4.936875, 1.37251, 14.145783], [3.521073, 3.711932, 13.464441], [4.935612, 6.054157, 12.798505], [3.521073, -0.045322, 12.124863], [4.934122, 2.280431, 11.469485], [3.521073, 4.646294, 10.803648], [4.933733, 6.9971, 10.154786], [3.521073, 0.854439, 9.432038], [4.931952, 3.216671, 8.850909], [3.521073, 5.595931, 8.14806], [4.935683, 7.851766, 7.439872], [3.521073, 1.843925, 6.804841], [4.934929, 4.220189, 6.254417], [6.342282, 6.573964, 17.373667], [7.756501, 0.407423, 16.795835], [6.3449, 1.767854, 18.709681], [7.756501, 4.293767, 18.367676], [6.319873, -2.249678, 20.002077], [7.756501, 0.055353, 20.535122], [6.360465, 2.645513, 21.25061], [7.756501, 4.988762, 21.994361], [6.325231, 0.774931, 0.476519], [7.756501, 3.12997, 0.968931], [6.351382, 5.501178, 1.770085], [7.756501, 7.779862, 2.482508], [6.343138, 1.772897, 3.043219], [7.756501, 4.095282, 3.618872], [6.34449, 6.38625, 4.863694], [7.756501, 0.367825, 4.956287], [6.34739, 2.835016, 16.183004], [7.756501, 5.127999, 15.476345], [6.344247, -0.98184, 14.744954], [7.756501, 1.378325, 14.17089], [6.345567, 3.706311, 13.473138], [7.756501, 6.05038, 12.802329], [6.348481, -0.047673, 12.128378], [7.756501, 2.27741, 11.475703], [6.345338, 4.642982, 10.80908], [7.756501, 6.997467, 10.155875], [6.344919, 0.855359, 9.434796], [7.756501, 3.217255, 8.852469], [6.344732, 5.594876, 8.158652], [7.756501, 7.847049, 7.442123], [6.345267, 1.847024, 6.81023], [7.756501, 4.229578, 6.248106], [7.756501, 2.826717, 19.766434]]}}, {"cell": "Σ9(221) tilt boundary with one C", "site": "in place of one Al, 1.7 Å from site 6, with like sites only 2.82 Å apart, 5 neighbours at 2.03–2.05 Å and the next at 3.46", "energy_from_the_grain_eV": -0.053, "k_mesh": [6, 6, 2], "energy_eV": -51583.7476393601, "stress_GPa": [[0.5865, -0.0, -0.0], [-0.0, 0.9749, -0.4316], [-0.0, -0.4316, 0.3688]], "total_site_moment_bohr_magnetons": 0.0, "start_made_by": "relaxation in the learned potential PET-OMat", "start_angstrom": {"symbols": ["Al", "Al", "Al", "Al", "Al", "C", "Al", "Al", "Al", "Al", "Al", "Al", "Al", "Al", "Al", "Al", "Al", "Al", "Al", "Al", "Al", "Al", "Al", "Al", "Al", "Al", "Al", "Al", "Al", "Al", "Al", "Al", "Al", "Al", "Al", "Al", "Al", "Al", "Al", "Al", "Al", "Al", "Al", "Al", "Al", "Al", "Al", "Al", "Al", "Al", "Al", "Al", "Al", "Al", "Al", "Al", "Al", "Al", "Al", "Al", "Al", "Al", "Al", "Al", "Al", "Al", "Al", "Al", "Al", "Al", "Al", "Al", "Al", "Al", "Al", "Al", "Al", "Al", "Al", "Al", "Al", "Al", "Al", "Al", "Al", "Al", "Al", "Al", "Al", "Al", "Al", "Al", "Al", "Al", "Al", "Al"], "cell": [[8.470856, 0.0, 0.0], [0.0, 8.470856, 0.0], [0.0, -1.976533, 22.169873]], "positions": [[0.670156, 6.006724, 17.390236], [2.109735, -0.059646, 16.910617], [0.721966, 1.715975, 18.779062], [2.109735, 4.161807, 18.907636], [0.743586, -1.027569, 19.696217], [2.109735, 0.302244, 18.958518], [0.722848, 3.19641, 21.167421], [2.109735, 5.686259, 21.448523], [0.726902, 1.427555, 0.374037], [2.109735, 3.73099, 1.023697], [0.709573, 6.166065, 1.566811], [2.109735, 8.441737, 2.217159], [0.700734, 2.341423, 3.414213], [2.109735, 4.811451, 3.55524], [0.70604, 6.305786, 5.475396], [2.109735, 0.211794, 4.851844], [0.694725, 2.409375, 16.163974], [2.109735, 4.693732, 15.435454], [0.703208, -1.355847, 14.818422], [2.109735, 0.982024, 14.170087], [0.704412, 3.328936, 13.429935], [2.109735, 5.708148, 12.807943], [0.701512, -0.411696, 12.128223], [2.109735, 1.937803, 11.463718], [0.699234, 4.314342, 10.787899], [2.109735, 6.653245, 10.115156], [0.69908, 0.566748, 9.460405], [2.109735, 2.92693, 8.801278], [0.699226, 5.260774, 8.077136], [2.109735, 7.640441, 7.496124], [0.701068, 1.541139, 6.79732], [2.109735, 3.805005, 6.066524], [3.549313, 6.006724, 17.390236], [4.968915, 0.036913, 16.881095], [3.497503, 1.715975, 18.779062], [4.940976, 4.3565, 19.083523], [3.475884, -1.027569, 19.696217], [5.019202, 0.878485, 20.788213], [3.496621, 3.19641, 21.167421], [4.901943, 5.592312, 21.651734], [3.492568, 1.427555, 0.374037], [4.915001, 3.727425, 1.172417], [3.509897, 6.166065, 1.566811], [4.899664, 8.445155, 2.242612], [3.518735, 2.341423, 3.414213], [4.929648, 4.859718, 3.605384], [3.51343, 6.305786, 5.475396], [4.935318, 0.224184, 4.859924], [3.524745, 2.409375, 16.163974], [4.924235, 4.715885, 15.407223], [3.516262, -1.355847, 14.818422], [4.920868, 0.978423, 14.144778], [3.515057, 3.328936, 13.429935], [4.928787, 5.705149, 12.79785], [3.517958, -0.411696, 12.128223], [4.931951, 1.9411, 11.457774], [3.520236, 4.314342, 10.787899], [4.931904, 6.658734, 10.116458], [3.52039, 0.566748, 9.460405], [4.930737, 2.926853, 8.802368], [3.520244, 5.260774, 8.077136], [4.930462, 7.638493, 7.496669], [3.518402, 1.541139, 6.79732], [4.934121, 3.80035, 6.082152], [6.345163, 6.051507, 17.333571], [7.72141, 0.036913, 16.881095], [6.345163, 1.888752, 18.618953], [7.74935, 4.3565, 19.083523], [6.345163, -1.412887, 19.791], [7.671124, 0.878485, 20.788213], [6.345163, 3.227545, 21.244382], [7.788383, 5.592312, 21.651734], [6.345163, 1.395931, 0.497726], [7.775325, 3.727425, 1.172417], [6.345163, 6.185459, 1.594658], [7.790661, 8.445155, 2.242612], [6.345163, 2.360391, 3.411259], [7.760678, 4.859718, 3.605384], [6.345163, 6.313701, 5.490381], [7.755008, 0.224184, 4.859924], [6.345163, 2.439321, 16.024813], [7.766091, 4.715885, 15.407223], [6.345163, -1.344631, 14.785379], [7.769458, 0.978423, 14.144778], [6.345163, 3.33895, 13.396433], [7.761539, 5.705149, 12.79785], [6.345163, -0.408887, 12.127718], [7.758375, 1.9411, 11.457774], [6.345163, 4.32097, 10.776221], [7.758422, 6.658734, 10.116458], [6.345163, 0.567653, 9.460541], [7.759588, 2.926853, 8.802368], [6.345163, 5.261359, 8.079639], [7.759863, 7.638493, 7.496669], [6.345163, 1.539282, 6.80915], [7.756205, 3.80035, 6.082152]]}, "relaxed_by_dft_angstrom": {"symbols": ["Al", "Al", "Al", "Al", "Al", "C", "Al", "Al", "Al", "Al", "Al", "Al", "Al", "Al", "Al", "Al", "Al", "Al", "Al", "Al", "Al", "Al", "Al", "Al", "Al", "Al", "Al", "Al", "Al", "Al", "Al", "Al", "Al", "Al", "Al", "Al", "Al", "Al", "Al", "Al", "Al", "Al", "Al", "Al", "Al", "Al", "Al", "Al", "Al", "Al", "Al", "Al", "Al", "Al", "Al", "Al", "Al", "Al", "Al", "Al", "Al", "Al", "Al", "Al", "Al", "Al", "Al", "Al", "Al", "Al", "Al", "Al", "Al", "Al", "Al", "Al", "Al", "Al", "Al", "Al", "Al", "Al", "Al", "Al", "Al", "Al", "Al", "Al", "Al", "Al", "Al", "Al", "Al", "Al", "Al", "Al"], "cell": [[8.470856, 0.0, 0.0], [0.0, 8.470856, 0.0], [0.0, -1.976533, 22.169873]], "positions": [[0.666169, 6.006652, 17.359481], [2.109735, -0.045751, 16.927648], [0.732776, 1.744649, 18.790849], [2.109735, 4.235635, 18.942057], [0.739863, -1.047673, 19.705176], [2.109735, 0.262834, 18.930034], [0.716308, 3.179618, 21.202758], [2.109735, 5.666156, 21.502085], [0.71749, 1.449663, 0.382292], [2.109735, 3.725943, 1.024618], [0.70532, 6.176014, 1.582689], [2.109735, 8.455396, 2.205373], [0.697295, 2.335561, 3.443317], [2.109735, 4.782781, 3.539831], [0.705445, 6.283901, 5.431824], [2.109735, 0.195066, 4.847989], [0.68404, 2.399598, 16.15506], [2.109735, 4.682405, 15.434233], [0.69958, -1.353836, 14.810854], [2.109735, 0.978162, 14.172235], [0.701974, 3.326316, 13.424894], [2.109735, 5.704072, 12.807788], [0.701797, -0.412657, 12.122414], [2.109735, 1.938676, 11.464647], [0.698975, 4.316506, 10.782859], [2.109735, 6.65431, 10.114446], [0.699503, 0.559215, 9.451548], [2.109735, 2.921291, 8.800832], [0.699505, 5.2606, 8.073537], [2.109735, 7.631757, 7.480846], [0.701063, 1.541923, 6.784919], [2.109735, 3.806118, 6.061281], [3.553301, 6.006652, 17.359481], [4.969083, 0.025575, 16.936591], [3.486694, 1.744649, 18.790849], [4.924488, 4.42424, 19.101968], [3.479607, -1.047673, 19.705176], [5.021536, 0.879465, 20.762337], [3.503162, 3.179618, 21.202758], [4.901988, 5.591663, 21.682251], [3.50198, 1.449663, 0.382292], [4.926504, 3.733279, 1.15444], [3.51415, 6.176014, 1.582689], [4.902799, 8.459951, 2.247876], [3.522175, 2.335561, 3.443317], [4.926233, 4.835157, 3.584496], [3.514025, 6.283901, 5.431824], [4.937892, 0.20582, 4.868347], [3.53543, 2.399598, 16.15506], [4.933673, 4.714905, 15.40502], [3.51989, -1.353836, 14.810854], [4.922735, 0.97354, 14.145788], [3.517496, 3.326316, 13.424894], [4.929474, 5.706864, 12.793456], [3.517673, -0.412657, 12.122414], [4.930195, 1.935603, 11.455012], [3.520495, 4.316506, 10.782859], [4.932724, 6.658565, 10.112061], [3.519967, 0.559215, 9.451548], [4.93246, 2.922308, 8.80038], [3.519965, 5.2606, 8.073537], [4.92993, 7.628982, 7.483802], [3.518407, 1.541923, 6.784919], [4.932736, 3.799181, 6.071845], [6.345163, 6.054299, 17.331938], [7.721243, 0.025575, 16.936591], [6.345163, 1.98661, 18.631199], [7.765837, 4.42424, 19.101968], [6.345163, -1.420645, 19.804023], [7.668789, 0.879465, 20.762337], [6.345163, 3.239772, 21.268846], [7.788338, 5.591663, 21.682251], [6.345163, 1.401744, 0.487821], [7.763821, 3.733279, 1.15444], [6.345163, 6.194974, 1.62329], [7.787527, 8.459951, 2.247876], [6.345163, 2.351773, 3.424339], [7.764092, 4.835157, 3.584496], [6.345163, 6.288697, 5.442112], [7.752434, 0.20582, 4.868347], [6.345163, 2.42226, 16.014998], [7.756653, 4.714905, 15.40502], [6.345163, -1.339143, 14.791207], [7.767591, 0.97354, 14.145788], [6.345163, 3.332269, 13.386942], [7.760852, 5.706864, 12.793456], [6.345163, -0.409117, 12.125685], [7.760131, 1.935603, 11.455012], [6.345163, 4.320039, 10.769115], [7.757602, 6.658565, 10.112061], [6.345163, 0.559885, 9.452422], [7.757866, 2.922308, 8.80038], [6.345163, 5.261584, 8.072225], [7.760396, 7.628982, 7.483802], [6.345163, 1.539874, 6.802721], [7.75759, 3.799181, 6.071845]]}}, {"cell": "clean Σ5(100) twist boundary", "dft_version": "0.2.0", "k_mesh": [6, 6, 3], "energy_eV": -54036.166328164334, "stress_GPa": [[-0.0822, -0.0, -0.0], [-0.0, -0.0822, -0.0], [-0.0, -0.0, 0.0607]], "total_site_moment_bohr_magnetons": 0.0, "start_made_by": "relaxation in the learned potential PET-OMat", "start_angstrom": {"symbols": ["Al", "Al", "Al", "Al", "Al", "Al", "Al", "Al", "Al", "Al", "Al", "Al", "Al", "Al", "Al", "Al", "Al", "Al", "Al", "Al", "Al", "Al", "Al", "Al", "Al", "Al", "Al", "Al", "Al", "Al", "Al", "Al", "Al", "Al", "Al", "Al", "Al", "Al", "Al", "Al", "Al", "Al", "Al", "Al", "Al", "Al", "Al", "Al", "Al", "Al", "Al", "Al", "Al", "Al", "Al", "Al", "Al", "Al", "Al", "Al", "Al", "Al", "Al", "Al", "Al", "Al", "Al", "Al", "Al", "Al", "Al", "Al", "Al", "Al", "Al", "Al", "Al", "Al", "Al", "Al", "Al", "Al", "Al", "Al", "Al", "Al", "Al", "Al", "Al", "Al", "Al", "Al", "Al", "Al", "Al", "Al", "Al", "Al", "Al", "Al"], "cell": [[8.470856, -2.823619, 0.0], [2.823619, 8.470856, 0.0], [0.0, 0.0, 20.58118]], "positions": [[8.517348, 2.844556, 16.66995], [2.781932, 2.82742, 16.66995], [2.834589, 5.615518, 16.66995], [8.473259, -2.81125, 16.311256], [8.464691, 0.056458, 16.66995], [9.920621, 4.264508, 18.564726], [4.254542, 4.212245, 18.564726], [7.044739, 1.459731, 18.564726], [1.37866, 1.407468, 18.564726], [9.885069, 1.424179, 18.669781], [8.473259, -2.81125, 0.010575], [8.441166, 0.01329, 0.010575], [8.47418, 2.868081, 0.010575], [2.8251, 2.803895, 0.010575], [2.858114, 5.658686, 0.010575], [1.37866, 1.407468, 2.037605], [9.885069, 1.424179, 1.93255], [9.920621, 4.264508, 2.037605], [4.254542, 4.212245, 2.037605], [7.044739, 1.459731, 2.037605], [2.781932, 2.82742, 3.932381], [2.834589, 5.615518, 3.932381], [5.64964, 2.835988, 4.291075], [8.464691, 0.056458, 3.932381], [8.517348, 2.844556, 3.932381], [3.141691, 6.536823, 14.222971], [8.15759, -0.864847, 14.222971], [7.596043, 3.151658, 14.222971], [9.885069, 1.424179, 14.581665], [3.703238, 2.520319, 14.222971], [7.943236, 1.160232, 12.328196], [1.678159, 2.305965, 12.328196], [9.621122, 3.366012, 12.328196], [3.356045, 4.511744, 12.328196], [5.64964, 2.835988, 12.22314], [9.885069, 1.424179, 10.301166], [3.654588, 2.527399, 10.301166], [3.13461, 6.488174, 10.301166], [8.16467, -0.816198, 10.301166], [7.644692, 3.144577, 10.301166], [3.356045, 4.511744, 8.274135], [8.473259, -2.81125, 8.379191], [7.943236, 1.160232, 8.274135], [1.678159, 2.305965, 8.274135], [9.621122, 3.366012, 8.274135], [8.15759, -0.864847, 6.37936], [7.596043, 3.151658, 6.37936], [9.885069, 1.424179, 6.020666], [3.703238, 2.520319, 6.37936], [3.141691, 6.536823, 6.37936], [2.870111, 0.020937, 16.66995], [8.42917, 5.651039, 16.66995], [5.658208, -0.03172, 16.66995], [5.64964, 2.835988, 16.311256], [5.641073, 5.703696, 16.66995], [4.273384, 1.44089, 18.564726], [7.078161, -1.434993, 18.564726], [4.22112, 7.106969, 18.564726], [7.025897, 4.231086, 18.564726], [4.237831, -1.39944, 18.669781], [5.64964, 2.835988, 0.010575], [5.617548, 5.660528, 0.010575], [2.826943, 0.044462, 0.010575], [8.472338, 5.627514, 0.010575], [5.681733, 0.011448, 0.010575], [7.025897, 4.231086, 2.037605], [4.237831, -1.39944, 1.93255], [4.273384, 1.44089, 2.037605], [7.078161, -1.434993, 2.037605], [4.22112, 7.106969, 2.037605], [8.42917, 5.651039, 3.932381], [5.658208, -0.03172, 3.932381], [0.002403, 0.012369, 4.291075], [5.641073, 5.703696, 3.932381], [2.870111, 0.020937, 3.932381], [5.96531, 0.889586, 14.222971], [5.333971, 4.782391, 14.222971], [1.948805, 0.328039, 14.222971], [4.237831, -1.39944, 14.581665], [9.350475, 5.343937, 14.222971], [5.119617, 6.80747, 12.328196], [7.325396, 5.129583, 12.328196], [3.973885, 0.542393, 12.328196], [6.179664, -1.135494, 12.328196], [0.002403, 0.012369, 12.22314], [4.237831, -1.39944, 10.301166], [9.301826, 5.351018, 10.301166], [5.958229, 0.840936, 10.301166], [5.341052, 4.83104, 10.301166], [1.997455, 0.320958, 10.301166], [6.179664, -1.135494, 8.274135], [5.64964, 2.835988, 8.379191], [5.119617, 6.80747, 8.274135], [7.325396, 5.129583, 8.274135], [3.973885, 0.542393, 8.274135], [5.333971, 4.782391, 6.37936], [1.948805, 0.328039, 6.37936], [4.237831, -1.39944, 6.020666], [9.350475, 5.343937, 6.37936], [5.96531, 0.889586, 6.37936]]}, "relaxed_by_dft_angstrom": {"symbols": ["Al", "Al", "Al", "Al", "Al", "Al", "Al", "Al", "Al", "Al", "Al", "Al", "Al", "Al", "Al", "Al", "Al", "Al", "Al", "Al", "Al", "Al", "Al", "Al", "Al", "Al", "Al", "Al", "Al", "Al", "Al", "Al", "Al", "Al", "Al", "Al", "Al", "Al", "Al", "Al", "Al", "Al", "Al", "Al", "Al", "Al", "Al", "Al", "Al", "Al", "Al", "Al", "Al", "Al", "Al", "Al", "Al", "Al", "Al", "Al", "Al", "Al", "Al", "Al", "Al", "Al", "Al", "Al", "Al", "Al", "Al", "Al", "Al", "Al", "Al", "Al", "Al", "Al", "Al", "Al", "Al", "Al", "Al", "Al", "Al", "Al", "Al", "Al", "Al", "Al", "Al", "Al", "Al", "Al", "Al", "Al", "Al", "Al", "Al", "Al"], "cell": [[8.470856, -2.823619, 0.0], [2.823619, 8.470856, 0.0], [0.0, 0.0, 20.58118]], "positions": [[8.516892, 2.835387, 16.662314], [2.782389, 2.836589, 16.662314], [2.825421, 5.615974, 16.662314], [8.473259, -2.811249, 16.359196], [8.47386, 0.056002, 16.662314], [9.909725, 4.260943, 18.573908], [4.250977, 4.223141, 18.573908], [7.048304, 1.448835, 18.573908], [1.389556, 1.411033, 18.573908], [9.885068, 1.424179, 18.658242], [8.473259, -2.811249, 0.010576], [8.453695, 0.012795, 0.010576], [8.473685, 2.855552, 0.010576], [2.825596, 2.816424, 0.010576], [2.845586, 5.659181, 0.010576], [1.389556, 1.411033, 2.028423], [9.885068, 1.424179, 1.944089], [9.909725, 4.260943, 2.028423], [4.250977, 4.223141, 2.028423], [7.048304, 1.448835, 2.028423], [2.782389, 2.836589, 3.940017], [2.825421, 5.615974, 3.940017], [5.64964, 2.835988, 4.243135], [8.47386, 0.056002, 3.940017], [8.516892, 2.835387, 3.940017], [3.134082, 6.541959, 14.230607], [8.165199, -0.869983, 14.230607], [7.590907, 3.144048, 14.230607], [9.885068, 1.424179, 14.533725], [3.708374, 2.527928, 14.230607], [7.933846, 1.153654, 12.319013], [1.684737, 2.296575, 12.319013], [9.614544, 3.375401, 12.319013], [3.365435, 4.518322, 12.319013], [5.64964, 2.835988, 12.234679], [9.885068, 1.424179, 10.301166], [3.66171, 2.53772, 10.301166], [3.12429, 6.495295, 10.301166], [8.174991, -0.823319, 10.301166], [7.637571, 3.134256, 10.301166], [3.365435, 4.518322, 8.283318], [8.473259, -2.811249, 8.367652], [7.933846, 1.153654, 8.283318], [1.684737, 2.296575, 8.283318], [9.614544, 3.375401, 8.283318], [8.165199, -0.869983, 6.371724], [7.590907, 3.144048, 6.371724], [9.885068, 1.424179, 6.068606], [3.708374, 2.527928, 6.371724], [3.134082, 6.541959, 6.371724], [2.869654, 0.011768, 16.662314], [8.429627, 5.660208, 16.662314], [5.649039, -0.031263, 16.662314], [5.64964, 2.835988, 16.359196], [5.650242, 5.703239, 16.662314], [4.262487, 1.437325, 18.573908], [7.074596, -1.424096, 18.573908], [4.224685, 7.096072, 18.573908], [7.036793, 4.234651, 18.573908], [4.237831, -1.39944, 18.658242], [5.64964, 2.835988, 0.010576], [5.630077, 5.660033, 0.010576], [2.826447, 0.031933, 0.010576], [8.472833, 5.640043, 0.010576], [5.669204, 0.011943, 0.010576], [7.036793, 4.234651, 2.028423], [4.237831, -1.39944, 1.944089], [4.262487, 1.437325, 2.028423], [7.074596, -1.424096, 2.028423], [4.224685, 7.096072, 2.028423], [8.429627, 5.660208, 3.940017], [5.649039, -0.031263, 3.940017], [0.002403, 0.01237, 4.243135], [5.650242, 5.703239, 3.940017], [2.869654, 0.011768, 3.940017], [5.957701, 0.894722, 14.230607], [5.34158, 4.777254, 14.230607], [1.943669, 0.32043, 14.230607], [4.237831, -1.39944, 14.533725], [9.355611, 5.351546, 14.230607], [5.110227, 6.800892, 12.319013], [7.331974, 5.120194, 12.319013], [3.967307, 0.551783, 12.319013], [6.189053, -1.128916, 12.319013], [0.002403, 0.01237, 12.234679], [4.237831, -1.39944, 10.301166], [9.308947, 5.361338, 10.301166], [5.947909, 0.848057, 10.301166], [5.351372, 4.823919, 10.301166], [1.990334, 0.310638, 10.301166], [6.189053, -1.128916, 8.283318], [5.64964, 2.835988, 8.367652], [5.110227, 6.800892, 8.283318], [7.331974, 5.120194, 8.283318], [3.967307, 0.551783, 8.283318], [5.34158, 4.777254, 6.371724], [1.943669, 0.32043, 6.371724], [4.237831, -1.39944, 6.068606], [9.355611, 5.351546, 6.371724], [5.957701, 0.894722, 6.371724]]}}, {"cell": "Σ5(100) twist boundary with one C", "site": "interstitial, 6 neighbours at 2.05–2.21 Å and the next at 3.59", "energy_from_the_grain_eV": -0.468, "k_mesh": [6, 6, 3], "energy_eV": -54286.79426264518, "stress_GPa": [[-0.3591, -0.0, 0.0], [-0.0, -0.3591, 0.0], [0.0, 0.0, -0.1896]], "total_site_moment_bohr_magnetons": 0.0, "start_made_by": "relaxation in the learned potential PET-OMat", "start_angstrom": {"symbols": ["Al", "Al", "Al", "Al", "Al", "Al", "Al", "Al", "Al", "Al", "Al", "Al", "Al", "Al", "Al", "Al", "Al", "Al", "Al", "Al", "Al", "Al", "Al", "Al", "Al", "Al", "Al", "Al", "Al", "Al", "Al", "Al", "Al", "Al", "Al", "Al", "Al", "Al", "Al", "Al", "Al", "Al", "Al", "Al", "Al", "Al", "Al", "Al", "Al", "Al", "Al", "Al", "Al", "Al", "Al", "Al", "Al", "Al", "Al", "Al", "Al", "Al", "Al", "Al", "Al", "Al", "Al", "Al", "Al", "Al", "Al", "Al", "Al", "Al", "Al", "Al", "Al", "Al", "Al", "Al", "Al", "Al", "Al", "Al", "Al", "Al", "Al", "Al", "Al", "Al", "Al", "Al", "Al", "Al", "Al", "Al", "Al", "Al", "Al", "Al", "C"], "cell": [[8.470856, -2.823619, 0.0], [2.823619, 8.470856, 0.0], [0.0, 0.0, 20.58118]], "positions": [[8.520652, 2.836302, 16.665504], [2.781686, 2.841378, 16.665504], [2.825012, 5.616594, 16.665504], [8.474787, -2.808398, 16.360751], [8.477326, 0.061084, 16.665504], [9.908653, 4.261901, 18.571237], [4.250612, 4.228593, 18.571237], [7.051726, 1.449086, 18.571237], [1.393685, 1.415779, 18.571237], [9.886597, 1.42703, 18.6697], [8.474787, -2.808398, 0.005276], [8.456455, 0.014727, 0.009279], [8.474293, 2.857172, 0.009279], [2.828044, 2.820506, 0.009279], [2.845883, 5.662952, 0.009279], [1.381952, 1.398267, 2.008606], [9.886597, 1.42703, 1.978969], [9.920385, 4.279412, 2.008606], [4.268124, 4.216861, 2.008606], [7.034215, 1.460819, 2.008606], [2.818212, 2.768703, 3.968015], [2.897687, 5.65312, 3.968015], [5.651169, 2.83884, 4.234464], [8.404652, 0.024559, 3.968015], [8.484126, 2.908976, 3.968015], [3.137224, 6.543226, 14.236988], [8.165113, -0.865547, 14.236988], [7.59402, 3.148514, 14.236988], [9.886597, 1.42703, 14.534644], [3.708317, 2.529166, 14.236988], [7.93422, 1.156422, 12.325829], [1.686349, 2.298272, 12.325829], [9.615988, 3.379407, 12.325829], [3.368118, 4.521258, 12.325829], [5.651169, 2.83884, 12.242831], [9.886597, 1.42703, 10.314684], [3.663007, 2.537083, 10.313619], [3.129307, 6.497915, 10.313619], [8.17303, -0.820236, 10.313619], [7.639331, 3.140596, 10.313619], [3.382756, 4.525118, 8.309083], [8.474787, -2.808398, 8.374769], [7.919581, 1.152561, 8.309083], [1.69021, 2.283633, 8.309083], [9.612128, 3.394046, 8.309083], [8.167912, -0.885057, 6.406147], [7.57451, 3.145715, 6.406147], [9.886597, 1.42703, 6.254326], [3.727828, 2.531964, 6.406147], [3.134425, 6.562736, 6.406147], [2.872514, 0.016452, 16.660757], [8.429824, 5.661227, 16.660757], [5.6524, -0.029743, 16.660757], [5.651169, 2.83884, 16.360751], [5.649937, 5.707422, 16.660757], [4.266779, 1.44337, 18.570179], [7.079318, -1.424008, 18.570179], [4.22302, 7.101687, 18.570179], [7.035558, 4.234309, 18.570179], [4.239359, -1.396588, 18.647461], [5.651169, 2.83884, 0.005276], [5.628178, 5.66221, -0.003277], [2.8273, 0.038211, -0.003277], [8.475037, 5.639468, -0.003277], [5.674159, 0.015469, -0.003277], [7.0546, 4.24609, 1.997568], [4.239359, -1.396588, 1.917285], [4.247736, 1.431589, 1.997568], [7.067537, -1.404965, 1.997568], [4.234801, 7.082645, 1.997568], [8.470202, 5.702449, 3.918706], [5.611178, 0.010635, 3.918706], [0.003931, 0.015221, 4.234464], [5.69116, 5.667044, 3.918706], [2.832135, -0.02477, 3.918706], [5.958184, 0.899671, 14.234155], [5.344154, 4.778008, 14.234155], [1.943099, 0.322236, 14.234155], [4.239359, -1.396588, 14.533242], [9.359237, 5.355443, 14.234155], [5.112355, 6.802172, 12.326438], [7.335074, 5.123645, 12.326438], [3.967264, 0.554035, 12.326438], [6.189981, -1.124493, 12.326438], [0.003931, 0.015221, 12.242831], [4.239359, -1.396588, 10.313719], [9.311459, 5.370884, 10.309785], [5.942743, 0.851892, 10.309785], [5.359595, 4.825787, 10.309785], [1.990879, 0.306795, 10.309785], [6.186314, -1.122981, 8.286745], [5.651169, 2.83884, 8.374769], [5.116023, 6.80066, 8.286745], [7.336586, 5.127313, 8.286745], [3.965752, 0.550367, 8.286745], [5.338193, 4.789795, 6.362599], [1.954886, 0.328197, 6.362599], [4.239359, -1.396588, 6.050542], [9.34745, 5.349483, 6.362599], [5.964144, 0.887884, 6.362599], [1.415741, 4.250649, 4.134642]]}, "relaxed_by_dft_angstrom": {"symbols": ["Al", "Al", "Al", "Al", "Al", "Al", "Al", "Al", "Al", "Al", "Al", "Al", "Al", "Al", "Al", "Al", "Al", "Al", "Al", "Al", "Al", "Al", "Al", "Al", "Al", "Al", "Al", "Al", "Al", "Al", "Al", "Al", "Al", "Al", "Al", "Al", "Al", "Al", "Al", "Al", "Al", "Al", "Al", "Al", "Al", "Al", "Al", "Al", "Al", "Al", "Al", "Al", "Al", "Al", "Al", "Al", "Al", "Al", "Al", "Al", "Al", "Al", "Al", "Al", "Al", "Al", "Al", "Al", "Al", "Al", "Al", "Al", "Al", "Al", "Al", "Al", "Al", "Al", "Al", "Al", "Al", "Al", "Al", "Al", "Al", "Al", "Al", "Al", "Al", "Al", "Al", "Al", "Al", "Al", "Al", "Al", "Al", "Al", "Al", "Al", "C"], "cell": [[8.470856, -2.823619, 0.0], [2.823619, 8.470856, 0.0], [0.0, 0.0, 20.58118]], "positions": [[8.520394, 2.83567, 16.658974], [2.781944, 2.84201, 16.658974], [2.82438, 5.616852, 16.658974], [8.474787, -2.808398, 16.365399], [8.477957, 0.060827, 16.658974], [9.91181, 4.259874, 18.56611], [4.248584, 4.225436, 18.56611], [7.053753, 1.452243, 18.56611], [1.390528, 1.417806, 18.56611], [9.886597, 1.42703, 18.664537], [8.474787, -2.808398, 0.001283], [8.456493, 0.017627, 0.005635], [8.477194, 2.857134, 0.005635], [2.825144, 2.820545, 0.005635], [2.845845, 5.660052, 0.005635], [1.382932, 1.402082, 2.006886], [9.886597, 1.42703, 1.984315], [9.919405, 4.275597, 2.006886], [4.264307, 4.217841, 2.006886], [7.03803, 1.459838, 2.006886], [2.826067, 2.773782, 3.947572], [2.892608, 5.660976, 3.947572], [5.651169, 2.83884, 4.23882], [8.409729, 0.016704, 3.947572], [8.47627, 2.903897, 3.947572], [3.137665, 6.545723, 14.234046], [8.164673, -0.868044, 14.234046], [7.591522, 3.148954, 14.234046], [9.886597, 1.42703, 14.535618], [3.710815, 2.528725, 14.234046], [7.937797, 1.15659, 12.324835], [1.686181, 2.30185, 12.324835], [9.616156, 3.37583, 12.324835], [3.36454, 4.52109, 12.324835], [5.651169, 2.83884, 12.243952], [9.886597, 1.42703, 10.304902], [3.660357, 2.539977, 10.313867], [3.126413, 6.495265, 10.313867], [8.175925, -0.817586, 10.313867], [7.641981, 3.137702, 10.313867], [3.378622, 4.522673, 8.303584], [8.474787, -2.808398, 8.379009], [7.923715, 1.155007, 8.303584], [1.687764, 2.287768, 8.303584], [9.614573, 3.389912, 8.303584], [8.1526, -0.896839, 6.401662], [7.562727, 3.161027, 6.401662], [9.886597, 1.42703, 6.245684], [3.73961, 2.516653, 6.401662], [3.149737, 6.574519, 6.401662], [2.872643, 0.020086, 16.662803], [8.429694, 5.657594, 16.662803], [5.656033, -0.029872, 16.662803], [5.651169, 2.83884, 16.365399], [5.646304, 5.707552, 16.662803], [4.266185, 1.4436, 18.568196], [7.079547, -1.423414, 18.568196], [4.22279, 7.101094, 18.568196], [7.036152, 4.23408, 18.568196], [4.239359, -1.396588, 18.651651], [5.651169, 2.83884, 0.001283], [5.625764, 5.663424, 0.000569], [2.828515, 0.040626, 0.000569], [8.473822, 5.637053, 0.000569], [5.676574, 0.014256, 0.000569], [7.03666, 4.244578, 2.004054], [4.239359, -1.396588, 1.927612], [4.265678, 1.433102, 2.004054], [7.069049, -1.422907, 2.004054], [4.233288, 7.100586, 2.004054], [8.462291, 5.693911, 3.924177], [5.619715, 0.002724, 3.924177], [0.003931, 0.015221, 4.23882], [5.682622, 5.674955, 3.924177], [2.840047, -0.016232, 3.924177], [5.96357, 0.898805, 14.234641], [5.338768, 4.778874, 14.234641], [1.943966, 0.327622, 14.234641], [4.239359, -1.396588, 14.538574], [9.358371, 5.350057, 14.234641], [5.112852, 6.802823, 12.327969], [7.334423, 5.124142, 12.327969], [3.967914, 0.553538, 12.327969], [6.189485, -1.125144, 12.327969], [0.003931, 0.015221, 12.243952], [4.239359, -1.396588, 10.312951], [9.312006, 5.368701, 10.313037], [5.944926, 0.85244, 10.313037], [5.357412, 4.82524, 10.313037], [1.990331, 0.308978, 10.313037], [6.186945, -1.123183, 8.287596], [5.651169, 2.83884, 8.379009], [5.115392, 6.800862, 8.287596], [7.336384, 5.126682, 8.287596], [3.965953, 0.550998, 8.287596], [5.324297, 4.790429, 6.368036], [1.95552, 0.342093, 6.368036], [4.239359, -1.396588, 6.060588], [9.346817, 5.335586, 6.368036], [5.978041, 0.88725, 6.368036], [1.415741, 4.250649, 4.196887]]}}, {"cell": "Σ5(100) twist boundary with one C", "site": "interstitial, with like sites only 2.81 Å apart, 6 neighbours at 2.05–2.08 Å and the next at 3.49", "energy_from_the_grain_eV": -0.098, "k_mesh": [6, 6, 3], "energy_eV": -54286.41981261262, "stress_GPa": [[-0.4221, 0.0028, -0.0], [0.0028, -0.3451, -0.0], [-0.0, -0.0, -0.3321]], "total_site_moment_bohr_magnetons": 0.0, "start_made_by": "relaxation in the learned potential PET-OMat", "start_angstrom": {"symbols": ["Al", "Al", "Al", "Al", "Al", "Al", "Al", "Al", "Al", "Al", "Al", "Al", "Al", "Al", "Al", "Al", "Al", "Al", "Al", "Al", "Al", "Al", "Al", "Al", "Al", "Al", "Al", "Al", "Al", "Al", "Al", "Al", "Al", "Al", "Al", "Al", "Al", "Al", "Al", "Al", "Al", "Al", "Al", "Al", "Al", "Al", "Al", "Al", "Al", "Al", "Al", "Al", "Al", "Al", "Al", "Al", "Al", "Al", "Al", "Al", "Al", "Al", "Al", "Al", "Al", "Al", "Al", "Al", "Al", "Al", "Al", "Al", "Al", "Al", "Al", "Al", "Al", "Al", "Al", "Al", "Al", "Al", "Al", "Al", "Al", "Al", "Al", "Al", "Al", "Al", "Al", "Al", "Al", "Al", "Al", "Al", "Al", "Al", "Al", "Al", "C"], "cell": [[8.470856, -2.823619, 0.0], [2.823619, 8.470856, 0.0], [0.0, 0.0, 20.58118]], "positions": [[8.518812, 2.852591, 16.667644], [2.788464, 2.85989, 16.686677], [2.821671, 5.633501, 16.684925], [8.478897, -2.806242, 16.376267], [8.475222, 0.06807, 16.662748], [9.907293, 4.282492, 18.583286], [4.256093, 4.245077, 18.584809], [7.051895, 1.464962, 18.577917], [1.390873, 1.430853, 18.58257], [9.881106, 1.443625, 18.667843], [8.473441, -2.793058, 0.014532], [8.454184, 0.029569, 0.014532], [8.471892, 2.875195, 0.014532], [2.828429, 2.836397, 0.014532], [2.846906, 5.680605, 0.014532], [1.390873, 1.430853, 2.027674], [9.881106, 1.443625, 1.942401], [9.907293, 4.282492, 2.026959], [4.256093, 4.245077, 2.025435], [7.051895, 1.464962, 2.032327], [2.788464, 2.85989, 3.923567], [2.821671, 5.633501, 3.92532], [5.661881, 2.843064, 4.234029], [8.475222, 0.06807, 3.947496], [8.518812, 2.852591, 3.942601], [3.147016, 6.517356, 14.248084], [8.170153, -0.888591, 14.236169], [7.591823, 3.136053, 14.231409], [9.910805, 1.419116, 14.550048], [3.709576, 2.506942, 14.262418], [7.977078, 1.145109, 12.375169], [1.723911, 2.261343, 12.3476], [9.636111, 3.398923, 12.347454], [3.359936, 4.508324, 12.348825], [5.602493, 2.849083, 12.270007], [9.954936, 1.434368, 10.305122], [3.661027, 2.52659, 10.305122], [3.12313, 6.511731, 10.305122], [8.183125, -0.903147, 10.305122], [7.588995, 3.177377, 10.305122], [3.359936, 4.508324, 8.261419], [8.472299, -2.819861, 8.360644], [7.977078, 1.145109, 8.235075], [1.723911, 2.261343, 8.262644], [9.636111, 3.398923, 8.26279], [8.170153, -0.888591, 6.374076], [7.591823, 3.136053, 6.378836], [9.910805, 1.419116, 6.060196], [3.709576, 2.506942, 6.347827], [3.147016, 6.517356, 6.36216], [2.87636, 0.039155, 16.661875], [8.427981, 5.679169, 16.674127], [5.649624, -0.016268, 16.666678], [5.661881, 2.843064, 16.376215], [5.648882, 5.723984, 16.669518], [4.267465, 1.456023, 18.581864], [7.075358, -1.403809, 18.579612], [4.227337, 7.120348, 18.579436], [7.037768, 4.253149, 18.580246], [4.236484, -1.377278, 18.661609], [5.654018, 2.852968, 0.014532], [5.632112, 5.681134, 0.014532], [2.828081, 0.052594, 0.014532], [8.470865, 5.662231, 0.014532], [5.671293, 0.030594, 0.014532], [7.037768, 4.253149, 2.029998], [4.236484, -1.377278, 1.948635], [4.267465, 1.456023, 2.028381], [7.075358, -1.403809, 2.030632], [4.227337, 7.120348, 2.030808], [8.427981, 5.679169, 3.936117], [5.649624, -0.016268, 3.943566], [0.008041, 0.017377, 4.233978], [5.648882, 5.723984, 3.940726], [2.87636, 0.039155, 3.948369], [5.961175, 0.884546, 14.223568], [5.357053, 4.773372, 14.246973], [1.9294, 0.292677, 14.235509], [4.242357, -1.393145, 14.53478], [9.356858, 5.341851, 14.253818], [5.109097, 6.784768, 12.321266], [7.328043, 5.102971, 12.326051], [3.965975, 0.536798, 12.330555], [6.172814, -1.164581, 12.340389], [0.001443, 0.003758, 12.2496], [4.23091, -1.442564, 10.305122], [9.30545, 5.338958, 10.305122], [5.863667, 0.819738, 10.305122], [5.311663, 4.804659, 10.305122], [2.002726, 0.300889, 10.305122], [6.172814, -1.164581, 8.269855], [5.602493, 2.849083, 8.340237], [5.109097, 6.784768, 8.288978], [7.328043, 5.102971, 8.284194], [3.965975, 0.536798, 8.279689], [5.357053, 4.773372, 6.363271], [1.9294, 0.292677, 6.374735], [4.242357, -1.393145, 6.075464], [9.356858, 5.341851, 6.356427], [5.961175, 0.884546, 6.386676], [7.905802, 1.144385, 10.305122]]}, "relaxed_by_dft_angstrom": {"symbols": ["Al", "Al", "Al", "Al", "Al", "Al", "Al", "Al", "Al", "Al", "Al", "Al", "Al", "Al", "Al", "Al", "Al", "Al", "Al", "Al", "Al", "Al", "Al", "Al", "Al", "Al", "Al", "Al", "Al", "Al", "Al", "Al", "Al", "Al", "Al", "Al", "Al", "Al", "Al", "Al", "Al", "Al", "Al", "Al", "Al", "Al", "Al", "Al", "Al", "Al", "Al", "Al", "Al", "Al", "Al", "Al", "Al", "Al", "Al", "Al", "Al", "Al", "Al", "Al", "Al", "Al", "Al", "Al", "Al", "Al", "Al", "Al", "Al", "Al", "Al", "Al", "Al", "Al", "Al", "Al", "Al", "Al", "Al", "Al", "Al", "Al", "Al", "Al", "Al", "Al", "Al", "Al", "Al", "Al", "Al", "Al", "Al", "Al", "Al", "Al", "C"], "cell": [[8.470856, -2.823619, 0.0], [2.823619, 8.470856, 0.0], [0.0, 0.0, 20.58118]], "positions": [[8.519645, 2.857187, 16.668071], [2.784524, 2.853285, 16.68138], [2.824375, 5.628634, 16.679968], [8.47431, -2.800296, 16.377982], [8.470669, 0.073889, 16.667241], [9.909294, 4.279397, 18.582112], [4.255165, 4.241342, 18.583828], [7.053614, 1.466826, 18.579855], [1.389441, 1.429667, 18.580363], [9.884203, 1.441218, 18.66728], [8.475936, -2.791912, 0.014532], [8.453167, 0.031843, 0.014532], [8.475078, 2.872717, 0.014532], [2.826711, 2.832535, 0.014532], [2.849408, 5.678532, 0.014532], [1.389441, 1.429667, 2.029881], [9.884203, 1.441218, 1.942964], [9.909294, 4.279397, 2.028132], [4.255165, 4.241342, 2.026417], [7.053614, 1.466826, 2.03039], [2.784524, 2.853285, 3.928864], [2.824375, 5.628634, 3.930276], [5.658684, 2.845197, 4.237815], [8.470669, 0.073889, 3.943003], [8.519645, 2.857187, 3.942173], [3.140204, 6.522715, 14.240292], [8.168392, -0.884028, 14.241938], [7.589024, 3.137967, 14.233205], [9.896441, 1.425178, 14.567003], [3.710778, 2.512847, 14.252973], [7.969938, 1.143435, 12.383002], [1.72055, 2.266435, 12.361443], [9.633641, 3.396028, 12.352606], [3.356937, 4.510508, 12.334325], [5.60537, 2.848114, 12.266047], [9.955542, 1.427747, 10.305122], [3.658444, 2.523983, 10.305122], [3.120901, 6.506637, 10.305122], [8.187858, -0.899193, 10.305122], [7.606412, 3.176013, 10.305122], [3.356937, 4.510508, 8.275919], [8.476248, -2.820734, 8.366066], [7.969938, 1.143435, 8.227242], [1.72055, 2.266435, 8.248801], [9.633641, 3.396028, 8.257639], [8.168392, -0.884028, 6.368306], [7.589024, 3.137967, 6.377039], [9.896441, 1.425178, 6.043242], [3.710778, 2.512847, 6.357271], [3.140204, 6.522715, 6.369952], [2.872259, 0.032819, 16.668981], [8.426456, 5.678539, 16.671054], [5.648596, -0.014406, 16.670602], [5.658684, 2.845197, 16.372429], [5.646611, 5.719662, 16.669897], [4.269762, 1.457529, 18.581636], [7.076817, -1.405894, 18.580823], [4.225834, 7.117163, 18.581782], [7.03811, 4.251235, 18.581256], [4.239932, -1.379463, 18.664673], [5.653778, 2.852736, 0.014532], [5.635087, 5.676047, 0.014532], [2.827527, 0.050962, 0.014532], [8.478537, 5.660409, 0.014532], [5.674119, 0.033207, 0.014532], [7.03811, 4.251235, 2.028989], [4.239932, -1.379463, 1.945572], [4.269762, 1.457529, 2.028608], [7.076817, -1.405894, 2.029421], [4.225834, 7.117163, 2.028462], [8.426456, 5.678539, 3.939191], [5.648596, -0.014406, 3.939643], [0.003454, 0.023323, 4.232262], [5.646611, 5.719662, 3.940347], [2.872259, 0.032819, 3.941263], [5.962914, 0.882028, 14.225949], [5.349673, 4.771219, 14.241474], [1.93372, 0.301858, 14.238757], [4.240482, -1.395936, 14.536117], [9.357313, 5.338902, 14.248412], [5.111131, 6.790127, 12.323525], [7.322958, 5.106976, 12.324264], [3.968216, 0.532642, 12.324988], [6.169618, -1.173558, 12.351559], [0.005392, 0.002885, 12.244178], [4.241772, -1.43268, 10.305122], [9.304917, 5.341014, 10.305122], [5.889553, 0.821744, 10.305122], [5.318323, 4.815213, 10.305122], [2.008792, 0.307964, 10.305122], [6.169618, -1.173558, 8.258685], [5.60537, 2.848114, 8.344197], [5.111131, 6.790127, 8.286719], [7.322958, 5.106976, 8.28598], [3.968216, 0.532642, 8.285256], [5.349673, 4.771219, 6.368771], [1.93372, 0.301858, 6.371487], [4.240482, -1.395936, 6.074128], [9.357313, 5.338902, 6.361832], [5.962914, 0.882028, 6.384295], [7.923966, 1.134007, 10.305122]]}}, {"cell": "Σ5(100) twist boundary with one C", "site": "interstitial, 6 neighbours at 2.03–2.07 Å and the next at 3.54", "energy_from_the_grain_eV": -0.093, "k_mesh": [6, 6, 3], "energy_eV": -54286.41470816875, "stress_GPa": [[-0.3884, -0.0, -0.0], [-0.0, -0.3884, -0.0], [-0.0, -0.0, -0.3359]], "total_site_moment_bohr_magnetons": 0.0, "start_made_by": "relaxation in the learned potential PET-OMat", "start_angstrom": {"symbols": ["Al", "Al", "Al", "Al", "Al", "Al", "Al", "Al", "Al", "Al", "Al", "Al", "Al", "Al", "Al", "Al", "Al", "Al", "Al", "Al", "Al", "Al", "Al", "Al", "Al", "Al", "Al", "Al", "Al", "Al", "Al", "Al", "Al", "Al", "Al", "Al", "Al", "Al", "Al", "Al", "Al", "Al", "Al", "Al", "Al", "Al", "Al", "Al", "Al", "Al", "Al", "Al", "Al", "Al", "Al", "Al", "Al", "Al", "Al", "Al", "Al", "Al", "Al", "Al", "Al", "Al", "Al", "Al", "Al", "Al", "Al", "Al", "Al", "Al", "Al", "Al", "Al", "Al", "Al", "Al", "Al", "Al", "Al", "Al", "Al", "Al", "Al", "Al", "Al", "Al", "Al", "Al", "Al", "Al", "Al", "Al", "Al", "Al", "Al", "Al", "C"], "cell": [[8.470856, -2.823619, 0.0], [2.823619, 8.470856, 0.0], [0.0, 0.0, 20.58118]], "positions": [[8.509503, 2.851081, 16.654562], [2.790189, 2.826629, 16.654562], [2.838454, 5.626435, 16.654562], [8.473464, -2.808382, 16.366494], [8.461239, 0.051274, 16.654562], [9.919237, 4.300222, 18.549738], [4.287595, 4.216701, 18.549738], [7.012097, 1.461009, 18.549738], [1.380454, 1.377488, 18.549738], [9.885274, 1.427046, 18.560309], [8.473464, -2.808382, 0.014942], [8.414255, -0.020746, 0.014942], [8.437482, 2.898064, 0.014942], [2.86221, 2.779645, 0.014942], [2.885437, 5.698456, 0.014942], [1.380454, 1.377488, 2.061326], [9.885274, 1.427046, 2.050755], [9.919237, 4.300222, 2.061326], [4.287595, 4.216701, 2.061326], [7.012097, 1.461009, 2.061326], [2.790189, 2.826629, 3.956502], [2.838454, 5.626435, 3.956502], [5.649846, 2.838855, 4.24457], [8.461239, 0.051274, 3.956502], [8.509503, 2.851081, 3.956502], [3.133129, 6.548763, 14.222986], [8.166562, -0.871053, 14.222986], [7.587175, 3.145757, 14.222986], [9.885274, 1.427046, 14.527439], [3.712517, 2.531953, 14.222986], [7.934266, 1.154591, 12.317883], [1.686872, 2.299656, 12.317883], [9.612819, 3.378054, 12.317883], [3.365426, 4.523119, 12.317883], [5.649846, 2.838855, 12.237135], [9.885274, 1.427046, 10.305532], [3.662248, 2.540469, 10.305532], [3.124613, 6.498495, 10.305532], [8.175078, -0.820785, 10.305532], [7.637443, 3.137241, 10.305532], [3.365426, 4.523119, 8.293181], [8.473464, -2.808382, 8.373928], [7.934266, 1.154591, 8.293181], [1.686872, 2.299656, 8.293181], [9.612819, 3.378054, 8.293181], [8.166562, -0.871053, 6.388078], [7.587175, 3.145757, 6.388078], [9.885274, 1.427046, 6.083624], [3.712517, 2.531953, 6.388078], [3.133129, 6.548763, 6.388078], [2.878986, 0.011808, 16.657829], [8.420705, 5.665902, 16.657829], [5.646417, -0.037523, 16.657829], [5.649846, 2.838855, 16.366494], [5.653274, 5.715233, 16.657829], [4.247188, 1.433185, 18.575486], [7.067794, -1.405725, 18.575486], [4.231897, 7.083435, 18.575486], [7.052502, 4.244525, 18.575486], [4.238036, -1.396573, 18.661853], [5.649846, 2.838855, 0.014942], [5.649519, 5.643573, 0.014942], [2.807325, 0.015564, 0.014942], [8.492366, 5.662147, 0.014942], [5.650173, 0.034137, 0.014942], [7.052502, 4.244525, 2.035578], [4.238036, -1.396573, 1.949211], [4.247188, 1.433185, 2.035578], [7.067794, -1.405725, 2.035578], [4.231897, 7.083435, 2.035578], [8.420705, 5.665902, 3.953235], [5.646417, -0.037523, 3.953235], [0.002608, 0.015237, 4.24457], [5.653274, 5.715233, 3.953235], [2.878986, 0.011808, 3.953235], [5.963209, 0.895572, 14.231931], [5.336483, 4.782138, 14.231931], [1.945891, 0.328599, 14.231931], [4.238036, -1.396573, 14.515074], [9.353799, 5.349111, 14.231931], [5.11044, 6.805413, 12.320088], [7.330525, 5.123069, 12.320088], [3.969166, 0.554642, 12.320088], [6.18925, -1.127703, 12.320088], [0.002608, 0.015237, 12.237135], [4.238036, -1.396573, 10.305532], [9.309305, 5.364699, 10.305532], [5.94762, 0.851077, 10.305532], [5.352071, 4.826634, 10.305532], [1.990387, 0.313011, 10.305532], [6.18925, -1.127703, 8.290976], [5.649846, 2.838855, 8.373928], [5.11044, 6.805413, 8.290976], [7.330525, 5.123069, 8.290976], [3.969166, 0.554642, 8.290976], [5.336483, 4.782138, 6.379133], [1.945891, 0.328599, 6.379133], [4.238036, -1.396573, 6.09599], [9.353799, 5.349111, 6.379133], [5.963209, 0.895572, 6.379133], [9.885274, 1.427046, 0.014942]]}, "relaxed_by_dft_angstrom": {"symbols": ["Al", "Al", "Al", "Al", "Al", "Al", "Al", "Al", "Al", "Al", "Al", "Al", "Al", "Al", "Al", "Al", "Al", "Al", "Al", "Al", "Al", "Al", "Al", "Al", "Al", "Al", "Al", "Al", "Al", "Al", "Al", "Al", "Al", "Al", "Al", "Al", "Al", "Al", "Al", "Al", "Al", "Al", "Al", "Al", "Al", "Al", "Al", "Al", "Al", "Al", "Al", "Al", "Al", "Al", "Al", "Al", "Al", "Al", "Al", "Al", "Al", "Al", "Al", "Al", "Al", "Al", "Al", "Al", "Al", "Al", "Al", "Al", "Al", "Al", "Al", "Al", "Al", "Al", "Al", "Al", "Al", "Al", "Al", "Al", "Al", "Al", "Al", "Al", "Al", "Al", "Al", "Al", "Al", "Al", "Al", "Al", "Al", "Al", "Al", "Al", "C"], "cell": [[8.470856, -2.823619, 0.0], [2.823619, 8.470856, 0.0], [0.0, 0.0, 20.58118]], "positions": [[8.515039, 2.853519, 16.653067], [2.784652, 2.824191, 16.653067], [2.840891, 5.620899, 16.653067], [8.473464, -2.808382, 16.354715], [8.4588, 0.056811, 16.653067], [9.926025, 4.305401, 18.539242], [4.292773, 4.209913, 18.539242], [7.006918, 1.467797, 18.539242], [1.373666, 1.372309, 18.539242], [9.885274, 1.427046, 18.564745], [8.473464, -2.808382, 0.014942], [8.405154, -0.013977, 0.014942], [8.444251, 2.907165, 0.014942], [2.85544, 2.770545, 0.014942], [2.894537, 5.691687, 0.014942], [1.373666, 1.372309, 2.071822], [9.885274, 1.427046, 2.046319], [9.926025, 4.305401, 2.071822], [4.292773, 4.209913, 2.071822], [7.006918, 1.467797, 2.071822], [2.784652, 2.824191, 3.957997], [2.840891, 5.620899, 3.957997], [5.649846, 2.838855, 4.256349], [8.4588, 0.056811, 3.957997], [8.515039, 2.853519, 3.957997], [3.131921, 6.545421, 14.219361], [8.167771, -0.867711, 14.219361], [7.590517, 3.144548, 14.219361], [9.885274, 1.427046, 14.543489], [3.709174, 2.533162, 14.219361], [7.93736, 1.154828, 12.317484], [1.686635, 2.302751, 12.317484], [9.613056, 3.37496, 12.317484], [3.362332, 4.522882, 12.317484], [5.649846, 2.838855, 12.234601], [9.885274, 1.427046, 10.305532], [3.661979, 2.539785, 10.305532], [3.125298, 6.498225, 10.305532], [8.174394, -0.820515, 10.305532], [7.637713, 3.137925, 10.305532], [3.362332, 4.522882, 8.29358], [8.473464, -2.808382, 8.376463], [7.93736, 1.154828, 8.29358], [1.686635, 2.302751, 8.29358], [9.613056, 3.37496, 8.29358], [8.167771, -0.867711, 6.391703], [7.590517, 3.144548, 6.391703], [9.885274, 1.427046, 6.067575], [3.709174, 2.533162, 6.391703], [3.131921, 6.545421, 6.391703], [2.87469, 0.015777, 16.660687], [8.425001, 5.661933, 16.660687], [5.650386, -0.033227, 16.660687], [5.649846, 2.838855, 16.354715], [5.649305, 5.710937, 16.660687], [4.247454, 1.435529, 18.578061], [7.070138, -1.40599, 18.578061], [4.229553, 7.083701, 18.578061], [7.052238, 4.242181, 18.578061], [4.238036, -1.396573, 18.663724], [5.649846, 2.838855, 0.014942], [5.65258, 5.636245, 0.014942], [2.799998, 0.012502, 0.014942], [8.499693, 5.665208, 0.014942], [5.647111, 0.041465, 0.014942], [7.052238, 4.242181, 2.033003], [4.238036, -1.396573, 1.94734], [4.247454, 1.435529, 2.033003], [7.070138, -1.40599, 2.033003], [4.229553, 7.083701, 2.033003], [8.425001, 5.661933, 3.950376], [5.650386, -0.033227, 3.950376], [0.002608, 0.015237, 4.256349], [5.649305, 5.710937, 3.950376], [2.87469, 0.015777, 3.950376], [5.962371, 0.895707, 14.229539], [5.337321, 4.782003, 14.229539], [1.945756, 0.327761, 14.229539], [4.238036, -1.396573, 14.525219], [9.353935, 5.349949, 14.229539], [5.111849, 6.803863, 12.321418], [7.332075, 5.124477, 12.321418], [3.967616, 0.553233, 12.321418], [6.187842, -1.126153, 12.321418], [0.002608, 0.015237, 12.234601], [4.238036, -1.396573, 10.305532], [9.306684, 5.361534, 10.305532], [5.950785, 0.848456, 10.305532], [5.348906, 4.829254, 10.305532], [1.993007, 0.316176, 10.305532], [6.187842, -1.126153, 8.289646], [5.649846, 2.838855, 8.376463], [5.111849, 6.803863, 8.289646], [7.332075, 5.124477, 8.289646], [3.967616, 0.553233, 8.289646], [5.337321, 4.782003, 6.381525], [1.945756, 0.327761, 6.381525], [4.238036, -1.396573, 6.085845], [9.353935, 5.349949, 6.381525], [5.962371, 0.895707, 6.381525], [9.885274, 1.427046, 0.014942]]}}, {"cell": "Σ5(100) twist boundary with one C", "site": "in place of one Al, 2.0 Å from site 4, 5 neighbours at 2.02 Å and the next at 3.45", "energy_from_the_grain_eV": 0.209, "k_mesh": [6, 6, 3], "energy_eV": -53745.70879735995, "stress_GPa": [[-0.3729, -0.0, 0.0], [-0.0, -0.3729, 0.0], [0.0, 0.0, -0.1385]], "total_site_moment_bohr_magnetons": 0.0, "start_made_by": "relaxation in the learned potential PET-OMat", "start_angstrom": {"symbols": ["Al", "Al", "Al", "Al", "Al", "Al", "Al", "Al", "Al", "Al", "Al", "Al", "Al", "Al", "Al", "Al", "Al", "Al", "Al", "Al", "Al", "Al", "Al", "Al", "Al", "Al", "Al", "Al", "Al", "Al", "Al", "Al", "Al", "Al", "Al", "Al", "Al", "Al", "Al", "Al", "Al", "Al", "Al", "Al", "Al", "Al", "Al", "Al", "Al", "Al", "Al", "Al", "Al", "Al", "Al", "Al", "Al", "Al", "Al", "Al", "Al", "Al", "Al", "Al", "Al", "Al", "Al", "Al", "Al", "Al", "Al", "Al", "C", "Al", "Al", "Al", "Al", "Al", "Al", "Al", "Al", "Al", "Al", "Al", "Al", "Al", "Al", "Al", "Al", "Al", "Al", "Al", "Al", "Al", "Al", "Al", "Al", "Al", "Al", "Al"], "cell": [[8.470856, -2.823619, 0.0], [2.823619, 8.470856, 0.0], [0.0, 0.0, 20.58118]], "positions": [[8.519486, 2.834787, 16.648594], [2.78123, 2.844126, 16.648594], [2.82927, 5.619478, 16.641288], [8.473976, -2.807781, 16.332567], [8.471446, 0.059434, 16.641288], [9.910965, 4.261857, 18.551367], [4.253625, 4.227517, 18.554843], [7.047091, 1.451396, 18.554843], [1.38975, 1.417056, 18.551367], [9.885785, 1.427647, 18.64189], [8.473976, -2.807781, -0.031462], [8.449462, 0.021235, -0.01886], [8.474013, 2.859815, -0.002905], [2.826702, 2.819097, -0.002905], [2.851254, 5.657678, -0.01886], [1.386891, 1.412001, 2.00029], [9.885785, 1.427647, 1.915663], [9.913824, 4.266912, 2.00029], [4.256172, 4.216354, 2.014535], [7.044544, 1.462559, 2.014535], [2.767306, 2.814072, 3.94099], [2.815326, 5.596003, 3.882915], [5.650357, 2.839457, 4.234461], [8.485389, 0.08291, 3.882915], [8.533409, 2.864841, 3.94099], [3.131758, 6.547314, 14.208997], [8.168957, -0.8684, 14.208997], [7.593795, 3.151191, 14.222061], [9.885785, 1.427647, 14.518581], [3.706919, 2.527722, 14.222061], [7.94039, 1.163267, 12.312332], [1.687597, 2.292601, 12.30143], [9.613118, 3.386312, 12.30143], [3.360324, 4.515647, 12.312332], [5.650357, 2.839457, 12.239175], [9.885785, 1.427647, 10.297075], [3.667963, 2.54282, 10.297823], [3.125271, 6.483371, 10.285751], [8.175444, -0.804458, 10.285751], [7.632752, 3.136093, 10.297823], [3.393771, 4.562543, 8.269549], [8.473976, -2.807781, 8.451227], [7.906944, 1.116371, 8.269549], [1.70979, 2.358186, 8.294438], [9.590925, 3.320728, 8.294438], [8.10633, -0.838511, 6.295623], [7.596451, 3.075355, 6.37016], [9.885785, 1.427647, 6.064089], [3.704264, 2.603559, 6.37016], [3.194385, 6.517424, 6.295623], [2.870335, 0.018368, 16.641288], [8.43038, 5.660545, 16.641288], [5.645687, -0.029671, 16.648594], [5.650357, 2.839457, 16.344574], [5.655028, 5.708584, 16.648594], [4.262297, 1.442724, 18.554843], [7.072759, -1.421151, 18.551367], [4.227956, 7.100064, 18.551367], [7.038417, 4.236189, 18.554843], [4.238548, -1.395971, 18.64189], [5.650357, 2.839457, -0.017449], [5.629999, 5.663113, -0.002905], [2.832136, 0.040352, -0.01886], [8.468579, 5.638561, -0.01886], [5.670716, 0.0158, -0.002905], [7.027254, 4.233642, 2.014535], [4.238548, -1.395971, 1.915663], [4.27346, 1.445272, 2.014535], [7.077814, -1.42401, 2.00029], [4.222901, 7.102923, 2.00029], [8.406904, 5.674489, 3.882915], [5.675741, -0.043594, 3.94099], [0.00312, 0.015838, 6.398908], [5.624974, 5.722508, 3.94099], [2.89381, 0.004425, 3.882915], [5.962092, 0.896019, 14.222061], [5.338623, 4.782895, 14.222061], [1.9425, 0.320857, 14.208997], [4.238548, -1.395971, 14.518581], [9.358214, 5.358056, 14.208997], [5.103501, 6.802217, 12.30143], [7.326547, 5.12949, 12.312332], [3.974167, 0.549425, 12.312332], [6.197213, -1.123304, 12.30143], [0.00312, 0.015838, 12.201426], [4.238548, -1.395971, 10.297075], [9.294271, 5.364542, 10.285751], [5.946995, 0.857061, 10.297823], [5.35372, 4.821852, 10.297823], [2.006444, 0.314371, 10.285751], [6.131629, -1.101111, 8.294438], [5.650357, 2.839457, 8.371995], [5.169085, 6.780024, 8.294438], [7.373443, 5.096043, 8.269549], [3.927271, 0.582871, 8.269549], [5.414459, 4.78555, 6.37016], [1.97239, 0.383484, 6.295623], [4.238548, -1.395971, 6.064089], [9.328324, 5.295429, 6.295623], [5.886256, 0.893363, 6.37016]]}, "relaxed_by_dft_angstrom": {"symbols": ["Al", "Al", "Al", "Al", "Al", "Al", "Al", "Al", "Al", "Al", "Al", "Al", "Al", "Al", "Al", "Al", "Al", "Al", "Al", "Al", "Al", "Al", "Al", "Al", "Al", "Al", "Al", "Al", "Al", "Al", "Al", "Al", "Al", "Al", "Al", "Al", "Al", "Al", "Al", "Al", "Al", "Al", "Al", "Al", "Al", "Al", "Al", "Al", "Al", "Al", "Al", "Al", "Al", "Al", "Al", "Al", "Al", "Al", "Al", "Al", "Al", "Al", "Al", "Al", "Al", "Al", "Al", "Al", "Al", "Al", "Al", "Al", "C", "Al", "Al", "Al", "Al", "Al", "Al", "Al", "Al", "Al", "Al", "Al", "Al", "Al", "Al", "Al", "Al", "Al", "Al", "Al", "Al", "Al", "Al", "Al", "Al", "Al", "Al", "Al"], "cell": [[8.470856, -2.823619, 0.0], [2.823619, 8.470856, 0.0], [0.0, 0.0, 20.58118]], "positions": [[8.521209, 2.838874, 16.646528], [2.779506, 2.840039, 16.646528], [2.829758, 5.617589, 16.64259], [8.473976, -2.807781, 16.335619], [8.470957, 0.061324, 16.64259], [9.913922, 4.264206, 18.549806], [4.252049, 4.225316, 18.55326], [7.048666, 1.453597, 18.55326], [1.386793, 1.414708, 18.549806], [9.885785, 1.427647, 18.638397], [8.473976, -2.807781, -0.021697], [8.45127, 0.017276, -0.021129], [8.479414, 2.867641, -0.009586], [2.821301, 2.811272, -0.009586], [2.849445, 5.661637, -0.021129], [1.379574, 1.406446, 2.012464], [9.885785, 1.427647, 1.909119], [9.921141, 4.272467, 2.012464], [4.25779, 4.22315, 2.007475], [7.042925, 1.455763, 2.007475], [2.771981, 2.816553, 3.922184], [2.820595, 5.596547, 3.883018], [5.650357, 2.839457, 4.235132], [8.48012, 0.082367, 3.883018], [8.528734, 2.86236, 3.922184], [3.13847, 6.548552, 14.215302], [8.162245, -0.869639, 14.215302], [7.596734, 3.150585, 14.217011], [9.885785, 1.427647, 14.518547], [3.70398, 2.528329, 14.217011], [7.936838, 1.159539, 12.313305], [1.681705, 2.299391, 12.31263], [9.61901, 3.379522, 12.31263], [3.363877, 4.519375, 12.313305], [5.650357, 2.839457, 12.231243], [9.885785, 1.427647, 10.2978], [3.664771, 2.540037, 10.291205], [3.130611, 6.48636, 10.291107], [8.170104, -0.807446, 10.291107], [7.635944, 3.138876, 10.291205], [3.378773, 4.544798, 8.272634], [8.473976, -2.807781, 8.442991], [7.921942, 1.134115, 8.272634], [1.705308, 2.354894, 8.296646], [9.595407, 3.324019, 8.296646], [8.131799, -0.824294, 6.321822], [7.600055, 3.093104, 6.364648], [9.885785, 1.427647, 6.046995], [3.700659, 2.585809, 6.364648], [3.168916, 6.503207, 6.321822], [2.872225, 0.018857, 16.64259], [8.42849, 5.660056, 16.64259], [5.649775, -0.031395, 16.646528], [5.650357, 2.839457, 16.333105], [5.65094, 5.710308, 16.646528], [4.264498, 1.441148, 18.55326], [7.075106, -1.424108, 18.549806], [4.225608, 7.103021, 18.549806], [7.036217, 4.237765, 18.55326], [4.238548, -1.395971, 18.638397], [5.650357, 2.839457, -0.013336], [5.622173, 5.668513, -0.009586], [2.828177, 0.038544, -0.021129], [8.472538, 5.640369, -0.021129], [5.678542, 0.0104, -0.009586], [7.034051, 4.232024, 2.007475], [4.238548, -1.395971, 1.909119], [4.266664, 1.446889, 2.007475], [7.083368, -1.431327, 2.012464], [4.217347, 7.11024, 2.012464], [8.407447, 5.669219, 3.883018], [5.673261, -0.03892, 3.922184], [0.00312, 0.015838, 6.421791], [5.627454, 5.717833, 3.922184], [2.893267, 0.009694, 3.883018], [5.961485, 0.89308, 14.217011], [5.339229, 4.785834, 14.217011], [1.941262, 0.327569, 14.215302], [4.238548, -1.395971, 14.518547], [9.359453, 5.351344, 14.215302], [5.110292, 6.808109, 12.31263], [7.330275, 5.125937, 12.313305], [3.970439, 0.552976, 12.313305], [6.190423, -1.129196, 12.31263], [0.00312, 0.015838, 12.208026], [4.238548, -1.395971, 10.2978], [9.29726, 5.359203, 10.291107], [5.949777, 0.85387, 10.291205], [5.350938, 4.825043, 10.291205], [2.003454, 0.31971, 10.291107], [6.13492, -1.105593, 8.296646], [5.650357, 2.839457, 8.358634], [5.165795, 6.784506, 8.296646], [7.355699, 5.111041, 8.272634], [3.945016, 0.567872, 8.272634], [5.39671, 4.789155, 6.364648], [1.986607, 0.358015, 6.321822], [4.238548, -1.395971, 6.046995], [9.314108, 5.320898, 6.321822], [5.904005, 0.889759, 6.364648]]}}], "run_times": ["r²SCAN equation of state in the DFT code (1 atoms): 5 s on 16 vCPUs (AMD EPYC).", "vibrations with the learned potential PET-OMat (108 atoms): 67 s on 16 vCPUs (Intel Xeon).", "search for sites, and vibrations, with the learned potential PET-OMat, 4 runs (88 to 108 atoms): 198 to 375 s each on 16 vCPUs (AMD EPYC, Intel Xeon).", "r²SCAN relaxation, 19 runs (88 to 109 atoms): 35 to 1,104 s each on 16 vCPUs (AMD EPYC, Intel Xeon).", "search for the boundary's structure with the learned potential PET-OMat, 3 runs (88 to 100 atoms): 37 to 52 s each on 16 vCPUs (Intel Xeon)."]}